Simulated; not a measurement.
{"series": "N on the O site in a stack of amorphous HfO₂ on amorphous InGaZn₄O₇, by its depth at interface 2, amorphous InGaZn₄O₇ over amorphous HfO₂", "what_changes": "its depth, and with it the local bonds and strain, and the potential of any built-in field, which in a glass is an accident of this small cell", "about": "These values are gathered from the members' own records, and the series may have further members that aren't given here. A pair of members is compared in the methods that have both. The methods disagree on it if two put it in opposite orders, each by more than any stated margin, and it's otherwise too close to tell if one is within that margin. Signs are counted likewise. A percentage is null where the mean size is within the margin. Agreement between methods doesn't show that they're right.", "quantities": [{"quantity": "the level +5/+4, in eV over the valence edge of amorphous InGaZn₄O₇", "methods_and_checks": ["Plane-wave PAW DFT, with waves that fade out about a cutoff of 510 eV and end at 561, the one k-point (¼, ¼, ¼) and 0.01 eV of Gaussian smearing. The meta-GGA r²SCAN and the screened hybrid HSE06 each relaxed all the atoms, at a fixed lattice. Each cell is a periodic stack of 200 to 350 atoms or so, and a charge's images are corrected for in a model of layered dielectrics. Each charge has the lowest form that a search found near that site with the charge kept at the defect. Where a level lies outside the stack's gap, one of its charges is only metastable, and may lie several eV over a form that gives its carrier to the bands. A layer's band edges are calculated apart, in the same functional on a k-mesh, and lined up by the potential at its inner atoms. They are the bulk material's, and lack a thin layer's confinement, though a monolayer's are those of the lone sheet. A crystal's have r²SCAN's shift from spin–orbit coupling, which nothing else has, and a glass's lie in the tails of its bands. Against 10 measured levels of dangling bonds at Si and SiC under SiO₂, HSE06 was 0.58 eV off on average (28% of the gap). That failed our check, as it did no better between like cases than predicting no change. On Si its +1/0 levels were on average 0.31 eV too low (28%), and its 0/−1 levels 0.13 eV too high (12%). On SiC those of a C adatom over a second-layer C, which may not be the measured centre, were 2.01 eV too high (62%). Against 46 measured levels of main-group defects in bulk crystals, placed in the middle of such stacks' channels, HSE06 gave a value for 43, and was 0.13 eV off on average (7% of the gap). That missed our marks, but beat predicting no change between like cases. Against 24 measured levels of transition metals placed likewise, HSE06 was 0.18 eV off on average (13% of the gap). That passed our check. Against 9 measured levels in insulators, which are less surely assigned, HSE06 gave a value for 7, and was 0.54 eV off on average (8% of the insulator's calculated gap), mostly too low. That missed our marks, but beat predicting no change between like cases. Against 36 measured valence offsets at insulators, HSE06 was 0.73 eV off on average (36% of their size), mostly too low. That missed our marks, but beat predicting no change between like cases. HSE06's isotropic hyperfine couplings were a median of 22% from 9 measured ones. That missed our marks, but beat predicting no change between like cases."], "members": [{"member": "5.5 Å into the amorphous HfO₂ from interface 2, amorphous InGaZn₄O₇ over amorphous HfO₂ (at O72, which was bonded to four Hf)", "note": "In HSE06 these atoms have left their sites in the clean stack, by up to 2.3 Å: in charge +5, O135, Hf146, Hf181, O212 and O237; in charge +4, O135, Hf146 and O212; in charge +3 and +2, Hf146, Hf181 and O212; in charge +1, Hf181 and O212. The energies and levels of such a charge include that rearrangement. In charge +5 and +4 the atoms ended in different forms in HSE06 and r²SCAN, so part of their difference is one of structure. In HSE06's charge +5, +4, +3 and +2 the stack has rebonded well beyond the defect, and an atom over 5 Å away has moved by over 1 Å. Its energy and levels include that rearrangement. In a cell of twice the area, charge +1 relaxed to other bonds, which is part of its change there. In HSE06's charge +5, +4, +3 and +2 the atoms that have moved or rebonded reach nearly or right across the cell, so that form may need its own periodic images. ", "HSE06": 2.13, "HISS": 2.53, "TASK": 1.42, "r²SCAN": 1.19}, {"member": "2.8 Å into the amorphous HfO₂ from interface 2, amorphous InGaZn₄O₇ over amorphous HfO₂ (at O206, which was bonded to three Hf and one Zn)", "note": "In HSE06 these atoms have left their sites in the clean stack, by up to 2.7 Å: in charge +5, Hf177 and O227; in charge +4 and +3, O114, O227 and O260. The energies and levels of such a charge include that rearrangement. In charge +5 the atoms ended in different forms in HSE06 and r²SCAN, so part of their difference is one of structure. In HSE06's charge +5 and +1 the stack has rebonded well beyond the defect, and an atom over 5 Å away has moved by over 1 Å. Its energy and levels include that rearrangement. A cell of twice the area moves HSE06's energy of charge +1 by +0.16 eV, so the values aren't converged to better than that. In HSE06's charge +4, +3, 0 and −1 the atoms that have moved or rebonded reach nearly or right across the cell, so that form may need its own periodic images. ", "HSE06": 1.38, "HISS": 1.97, "TASK": -0.2, "r²SCAN": 0.45}, {"member": "1.7 Å into the amorphous HfO₂ from interface 2, amorphous InGaZn₄O₇ over amorphous HfO₂ (at O108, which was bonded to three Hf)", "note": "In HSE06 these atoms have left their sites in the clean stack, by up to 3.8 Å: in charge +5 and +4, N264, O237 and O253; in charge +3, O237; in charge +2, N264 and O133; in charge −1, Zn45. The energies and levels of such a charge include that rearrangement. In HSE06's charge +5, +4, +3 and +2 the stack has rebonded well beyond the defect, and an atom over 5 Å away has moved by over 1 Å. Its energy and levels include that rearrangement. In HSE06's charge +5, +4, +3 and +2 the atoms that have moved or rebonded reach nearly or right across the cell, so that form may need its own periodic images. ", "HSE06": 1.99, "HISS": 2.38, "TASK": 1.24, "r²SCAN": 1.13}, {"member": "0.7 Å into the amorphous HfO₂ from interface 2, amorphous InGaZn₄O₇ over amorphous HfO₂ (at O209, which was bonded to three Hf)", "note": "In HSE06's charge +4 every held start rebonded, so that the defect left the site at which it was made, or spread into the glass. A level to a charge that stayed includes that rearrangement, which needn't be undone when the carrier returns. In HSE06 these atoms have left their sites in the clean stack, by up to 2.2 Å: in charge +5 and +3, N264, Zn45 and O226. The energies and levels of such a charge include that rearrangement. In HSE06's charge +2 the stack has rebonded well beyond the defect, and an atom over 5 Å away has moved by over 1 Å. Its energy and levels include that rearrangement. In HSE06's charge +3, +2 and +1 the atoms that have moved or rebonded reach nearly or right across the cell, so that form may need its own periodic images. ", "HISS": 2.03, "TASK": 1.02, "r²SCAN": 0.81}, {"member": "0.2 Å into the amorphous InGaZn₄O₇ from interface 2, amorphous InGaZn₄O₇ over amorphous HfO₂ (at O188, which was bonded to two Hf and one Zn)", "note": "In charge +5, +4 and −1 the atoms ended in different forms in HSE06 and r²SCAN, so part of their difference is one of structure. In HSE06's charge +4 and +3 the stack has rebonded well beyond the defect, and an atom over 5 Å away has moved by over 1 Å. Its energy and levels include that rearrangement. A cell of twice the area moves HSE06's energy of charge +2 by -0.21 eV, so the values aren't converged to better than that. In a cell of twice the area, charge +4 and +3 relaxed to other bonds, which is part of its change there. In HSE06's charge +5 the atoms that have moved or rebonded reach nearly or right across the cell, so that form may need its own periodic images. ", "HSE06": 1.07, "HISS": 1.36, "TASK": 0.25, "r²SCAN": 0.24}, {"member": "0.8 Å into the amorphous InGaZn₄O₇ from interface 2, amorphous InGaZn₄O₇ over amorphous HfO₂ (at O257, which was bonded to two Zn, one Hf and one In)", "note": "In HSE06 these atoms have left their sites in the clean stack, by up to 3.3 Å: in charge +5 and +3, Zn45, Zn51, O197 and O237; in charge +4, Zn45, Zn51 and O237; in charge +2, Zn45 and O237; in charge +1, O108 and O237. The energies and levels of such a charge include that rearrangement. In charge +4 and +3 the atoms ended in different forms in HSE06 and r²SCAN, so part of their difference is one of structure. In HSE06's charge +5 the stack has rebonded well beyond the defect, and an atom over 5 Å away has moved by over 1 Å. Its energy and levels include that rearrangement. A cell of twice the area moves HSE06's energy of charge +4 by +0.36 eV, so the values aren't converged to better than that. In a cell of twice the area, charge +4 relaxed to other bonds, which is part of its change there. In HSE06's charge +3 the atoms that have moved or rebonded reach nearly or right across the cell, so that form may need its own periodic images. "}, {"member": "1.9 Å into the amorphous InGaZn₄O₇ from interface 2, amorphous InGaZn₄O₇ over amorphous HfO₂ (at O249, which was bonded to two Zn, one Ga and one In)", "note": "In HSE06 these atoms have left their sites in the clean stack, by up to 2.7 Å: in charge +5 and +4, Ga2 and O106; in charge +3, Ga2; in charge +2 and +1, O126; in charge 0 and −1, In17. The energies and levels of such a charge include that rearrangement. In HSE06's charge +5, +4, +3, 0 and −1 the stack has rebonded well beyond the defect, and an atom over 5 Å away has moved by over 1 Å. Its energy and levels include that rearrangement. In HSE06's charge +5, +4, +3, +2, +1, 0 and −1 the atoms that have moved or rebonded reach nearly or right across the cell, so that form may need its own periodic images. ", "HSE06": 1.35, "TASK": 0.56, "r²SCAN": 0.42}, {"member": "2.9 Å into the amorphous InGaZn₄O₇ from interface 2, amorphous InGaZn₄O₇ over amorphous HfO₂ (at O193, which was bonded to three Zn and one Ga)", "note": "In HSE06 these atoms have left their sites in the clean stack, by up to 2.5 Å: in charge +5 and +1, N264 and O197; in charge +4, +3 and +2, N264. The energies and levels of such a charge include that rearrangement. In charge +3 the atoms ended in different forms in HSE06 and r²SCAN, so part of their difference is one of structure. In HSE06's charge +5, +4, +3, +2 and +1 the stack has rebonded well beyond the defect, and an atom over 5 Å away has moved by over 1 Å. Its energy and levels include that rearrangement. In a cell of twice the area, charge +4 and +3 relaxed to other bonds, which is part of its change there. In HSE06's charge +2 and +1 the atoms that have moved or rebonded reach nearly or right across the cell, so that form may need its own periodic images. ", "HSE06": 0.9, "HISS": 1.23, "TASK": -0.01, "r²SCAN": 0.04}, {"member": "4.0 Å into the amorphous InGaZn₄O₇ from interface 2, amorphous InGaZn₄O₇ over amorphous HfO₂ (at O93, which was bonded to two Zn and one Ga)", "note": "In r²SCAN charge +5 lies 0.44 eV lower, by its relaxation alone, once the defect has moved to a site nearby, which isn't counted here. In HSE06 these atoms have left their sites in the clean stack, by up to 4.6 Å: in charge +5, N264, Zn43, O106, O143, O193 and O235; in charge +4 and +3, N264, Zn43, O143, O203 and O235. The energies and levels of such a charge include that rearrangement. In charge +4 and +3 the atoms ended in different forms in HSE06 and r²SCAN, so part of their difference is one of structure. In HSE06's charge +5, +4 and +3 the stack has rebonded well beyond the defect, and an atom over 5 Å away has moved by over 1 Å. Its energy and levels include that rearrangement. In HSE06's charge +5, +4, +3, +2 and −1 the atoms that have moved or rebonded reach nearly or right across the cell, so that form may need its own periodic images. In HSE06 the far atoms' potential fits the model of charge +3 poorly, so its correction is less sure. "}, {"member": "6.5 Å into the amorphous InGaZn₄O₇ from interface 2, amorphous InGaZn₄O₇ over amorphous HfO₂ (at O102, which was bonded to two Zn, one Ga and one In)", "note": "In HSE06 these two charges are never the lowest together. In HSE06 these atoms have left their sites in the clean stack, by up to 3.2 Å: in charge +5, N264, Zn49, O100, O117 and O137; in charge +4 and +3, Zn49, O100, O117 and O137; in charge +2 and +1, Zn49, O100 and O137. The energies and levels of such a charge include that rearrangement. In charge +4 the atoms ended in different forms in HSE06 and r²SCAN, so part of their difference is one of structure. In HSE06's charge +5, +4, +3, +2 and +1 the stack has rebonded well beyond the defect, and an atom over 5 Å away has moved by over 1 Å. Its energy and levels include that rearrangement. In HSE06's charge +5, +4, +3, +2 and +1 the atoms that have moved or rebonded reach nearly or right across the cell, so that form may need its own periodic images. In HSE06 the far atoms' potential fits the model of charge +5, +4 and +3 poorly, so its correction is less sure.", "HSE06": 2.02, "HISS": 2.58, "TASK": 0.48, "r²SCAN": 0.87}]}, {"quantity": "the level +4/+3, in eV over the valence edge of amorphous InGaZn₄O₇", "methods_and_checks": ["Plane-wave PAW DFT, with waves that fade out about a cutoff of 510 eV and end at 561, the one k-point (¼, ¼, ¼) and 0.01 eV of Gaussian smearing. The meta-GGA r²SCAN and the screened hybrid HSE06 each relaxed all the atoms, at a fixed lattice. Each cell is a periodic stack of 200 to 350 atoms or so, and a charge's images are corrected for in a model of layered dielectrics. Each charge has the lowest form that a search found near that site with the charge kept at the defect. Where a level lies outside the stack's gap, one of its charges is only metastable, and may lie several eV over a form that gives its carrier to the bands. A layer's band edges are calculated apart, in the same functional on a k-mesh, and lined up by the potential at its inner atoms. They are the bulk material's, and lack a thin layer's confinement, though a monolayer's are those of the lone sheet. A crystal's have r²SCAN's shift from spin–orbit coupling, which nothing else has, and a glass's lie in the tails of its bands. Against 10 measured levels of dangling bonds at Si and SiC under SiO₂, HSE06 was 0.58 eV off on average (28% of the gap). That failed our check, as it did no better between like cases than predicting no change. On Si its +1/0 levels were on average 0.31 eV too low (28%), and its 0/−1 levels 0.13 eV too high (12%). On SiC those of a C adatom over a second-layer C, which may not be the measured centre, were 2.01 eV too high (62%). Against 46 measured levels of main-group defects in bulk crystals, placed in the middle of such stacks' channels, HSE06 gave a value for 43, and was 0.13 eV off on average (7% of the gap). That missed our marks, but beat predicting no change between like cases. Against 24 measured levels of transition metals placed likewise, HSE06 was 0.18 eV off on average (13% of the gap). That passed our check. Against 9 measured levels in insulators, which are less surely assigned, HSE06 gave a value for 7, and was 0.54 eV off on average (8% of the insulator's calculated gap), mostly too low. That missed our marks, but beat predicting no change between like cases. Against 36 measured valence offsets at insulators, HSE06 was 0.73 eV off on average (36% of their size), mostly too low. That missed our marks, but beat predicting no change between like cases. HSE06's isotropic hyperfine couplings were a median of 22% from 9 measured ones. That missed our marks, but beat predicting no change between like cases."], "members": [{"member": "5.5 Å into the amorphous HfO₂ from interface 2, amorphous InGaZn₄O₇ over amorphous HfO₂ (at O72, which was bonded to four Hf)", "note": "In HSE06 these two charges are never the lowest together. In HSE06 these atoms have left their sites in the clean stack, by up to 2.3 Å: in charge +5, O135, Hf146, Hf181, O212 and O237; in charge +4, O135, Hf146 and O212; in charge +3 and +2, Hf146, Hf181 and O212; in charge +1, Hf181 and O212. The energies and levels of such a charge include that rearrangement. In charge +5 and +4 the atoms ended in different forms in HSE06 and r²SCAN, so part of their difference is one of structure. In HSE06's charge +5, +4, +3 and +2 the stack has rebonded well beyond the defect, and an atom over 5 Å away has moved by over 1 Å. Its energy and levels include that rearrangement. In a cell of twice the area, charge +1 relaxed to other bonds, which is part of its change there. In HSE06's charge +5, +4, +3 and +2 the atoms that have moved or rebonded reach nearly or right across the cell, so that form may need its own periodic images. ", "HSE06": 2.4, "HISS": 2.9, "TASK": 1.04, "r²SCAN": 1.21}, {"member": "2.8 Å into the amorphous HfO₂ from interface 2, amorphous InGaZn₄O₇ over amorphous HfO₂ (at O206, which was bonded to three Hf and one Zn)", "note": "In HSE06 these atoms have left their sites in the clean stack, by up to 2.7 Å: in charge +5, Hf177 and O227; in charge +4 and +3, O114, O227 and O260. The energies and levels of such a charge include that rearrangement. In charge +5 the atoms ended in different forms in HSE06 and r²SCAN, so part of their difference is one of structure. In HSE06's charge +5 and +1 the stack has rebonded well beyond the defect, and an atom over 5 Å away has moved by over 1 Å. Its energy and levels include that rearrangement. A cell of twice the area moves HSE06's energy of charge +1 by +0.16 eV, so the values aren't converged to better than that. In HSE06's charge +4, +3, 0 and −1 the atoms that have moved or rebonded reach nearly or right across the cell, so that form may need its own periodic images. ", "HSE06": 1.94, "HISS": 2.45, "TASK": 1.37, "r²SCAN": 1.09}, {"member": "1.7 Å into the amorphous HfO₂ from interface 2, amorphous InGaZn₄O₇ over amorphous HfO₂ (at O108, which was bonded to three Hf)", "note": "In HSE06 these two charges are never the lowest together. In HSE06 these atoms have left their sites in the clean stack, by up to 3.8 Å: in charge +5 and +4, N264, O237 and O253; in charge +3, O237; in charge +2, N264 and O133; in charge −1, Zn45. The energies and levels of such a charge include that rearrangement. In HSE06's charge +5, +4, +3 and +2 the stack has rebonded well beyond the defect, and an atom over 5 Å away has moved by over 1 Å. Its energy and levels include that rearrangement. In HSE06's charge +5, +4, +3 and +2 the atoms that have moved or rebonded reach nearly or right across the cell, so that form may need its own periodic images. ", "HSE06": 3.05, "HISS": 3.67, "TASK": 2.37, "r²SCAN": 2.07}, {"member": "0.7 Å into the amorphous HfO₂ from interface 2, amorphous InGaZn₄O₇ over amorphous HfO₂ (at O209, which was bonded to three Hf)", "note": "In HSE06 these two charges are never the lowest together. In HSE06's charge +4 every held start rebonded, so that the defect left the site at which it was made, or spread into the glass. A level to a charge that stayed includes that rearrangement, which needn't be undone when the carrier returns. In HSE06 these atoms have left their sites in the clean stack, by up to 2.2 Å: in charge +5 and +3, N264, Zn45 and O226. The energies and levels of such a charge include that rearrangement. In HSE06's charge +2 the stack has rebonded well beyond the defect, and an atom over 5 Å away has moved by over 1 Å. Its energy and levels include that rearrangement. In HSE06's charge +3, +2 and +1 the atoms that have moved or rebonded reach nearly or right across the cell, so that form may need its own periodic images. ", "HSE06": 2.42, "HISS": 2.95, "TASK": 1.21, "r²SCAN": 1.39}, {"member": "0.2 Å into the amorphous InGaZn₄O₇ from interface 2, amorphous InGaZn₄O₇ over amorphous HfO₂ (at O188, which was bonded to two Hf and one Zn)", "note": "In charge +5, +4 and −1 the atoms ended in different forms in HSE06 and r²SCAN, so part of their difference is one of structure. In HSE06's charge +4 and +3 the stack has rebonded well beyond the defect, and an atom over 5 Å away has moved by over 1 Å. Its energy and levels include that rearrangement. A cell of twice the area moves HSE06's energy of charge +2 by -0.21 eV, so the values aren't converged to better than that. In a cell of twice the area, charge +4 and +3 relaxed to other bonds, which is part of its change there. In HSE06's charge +5 the atoms that have moved or rebonded reach nearly or right across the cell, so that form may need its own periodic images. ", "HSE06": 1.96, "HISS": 2.47, "TASK": 1.11, "r²SCAN": 0.96}, {"member": "0.8 Å into the amorphous InGaZn₄O₇ from interface 2, amorphous InGaZn₄O₇ over amorphous HfO₂ (at O257, which was bonded to two Zn, one Hf and one In)", "note": "In HSE06 these two charges are never the lowest together. In HSE06 these atoms have left their sites in the clean stack, by up to 3.3 Å: in charge +5 and +3, Zn45, Zn51, O197 and O237; in charge +4, Zn45, Zn51 and O237; in charge +2, Zn45 and O237; in charge +1, O108 and O237. The energies and levels of such a charge include that rearrangement. In charge +4 and +3 the atoms ended in different forms in HSE06 and r²SCAN, so part of their difference is one of structure. In HSE06's charge +5 the stack has rebonded well beyond the defect, and an atom over 5 Å away has moved by over 1 Å. Its energy and levels include that rearrangement. A cell of twice the area moves HSE06's energy of charge +4 by +0.36 eV, so the values aren't converged to better than that. In a cell of twice the area, charge +4 relaxed to other bonds, which is part of its change there. In HSE06's charge +3 the atoms that have moved or rebonded reach nearly or right across the cell, so that form may need its own periodic images. ", "HSE06": 2.52, "HISS": 3.22, "TASK": 1.48, "r²SCAN": 1.2}, {"member": "1.9 Å into the amorphous InGaZn₄O₇ from interface 2, amorphous InGaZn₄O₇ over amorphous HfO₂ (at O249, which was bonded to two Zn, one Ga and one In)", "note": "In HSE06 these two charges are never the lowest together. In HSE06 these atoms have left their sites in the clean stack, by up to 2.7 Å: in charge +5 and +4, Ga2 and O106; in charge +3, Ga2; in charge +2 and +1, O126; in charge 0 and −1, In17. The energies and levels of such a charge include that rearrangement. In HSE06's charge +5, +4, +3, 0 and −1 the stack has rebonded well beyond the defect, and an atom over 5 Å away has moved by over 1 Å. Its energy and levels include that rearrangement. In HSE06's charge +5, +4, +3, +2, +1, 0 and −1 the atoms that have moved or rebonded reach nearly or right across the cell, so that form may need its own periodic images. ", "HSE06": 2.54, "HISS": 3.27, "TASK": 1.64, "r²SCAN": 1.48}, {"member": "2.9 Å into the amorphous InGaZn₄O₇ from interface 2, amorphous InGaZn₄O₇ over amorphous HfO₂ (at O193, which was bonded to three Zn and one Ga)", "note": "In HSE06 these atoms have left their sites in the clean stack, by up to 2.5 Å: in charge +5 and +1, N264 and O197; in charge +4, +3 and +2, N264. The energies and levels of such a charge include that rearrangement. In charge +3 the atoms ended in different forms in HSE06 and r²SCAN, so part of their difference is one of structure. In HSE06's charge +5, +4, +3, +2 and +1 the stack has rebonded well beyond the defect, and an atom over 5 Å away has moved by over 1 Å. Its energy and levels include that rearrangement. In a cell of twice the area, charge +4 and +3 relaxed to other bonds, which is part of its change there. In HSE06's charge +2 and +1 the atoms that have moved or rebonded reach nearly or right across the cell, so that form may need its own periodic images. ", "HSE06": 1.91, "HISS": 2.41, "TASK": 1.17, "r²SCAN": 1.04}, {"member": "4.0 Å into the amorphous InGaZn₄O₇ from interface 2, amorphous InGaZn₄O₇ over amorphous HfO₂ (at O93, which was bonded to two Zn and one Ga)", "note": "In HSE06 these two charges are never the lowest together. In r²SCAN charge +5 lies 0.44 eV lower, by its relaxation alone, once the defect has moved to a site nearby, which isn't counted here. In HSE06 these atoms have left their sites in the clean stack, by up to 4.6 Å: in charge +5, N264, Zn43, O106, O143, O193 and O235; in charge +4 and +3, N264, Zn43, O143, O203 and O235. The energies and levels of such a charge include that rearrangement. In charge +4 and +3 the atoms ended in different forms in HSE06 and r²SCAN, so part of their difference is one of structure. In HSE06's charge +5, +4 and +3 the stack has rebonded well beyond the defect, and an atom over 5 Å away has moved by over 1 Å. Its energy and levels include that rearrangement. In HSE06's charge +5, +4, +3, +2 and −1 the atoms that have moved or rebonded reach nearly or right across the cell, so that form may need its own periodic images. In HSE06 the far atoms' potential fits the model of charge +3 poorly, so its correction is less sure. ", "HSE06": 2.1, "HISS": 2.62, "TASK": 1.38, "r²SCAN": 1.04}, {"member": "6.5 Å into the amorphous InGaZn₄O₇ from interface 2, amorphous InGaZn₄O₇ over amorphous HfO₂ (at O102, which was bonded to two Zn, one Ga and one In)", "note": "In HSE06 these two charges are never the lowest together. In HSE06 these atoms have left their sites in the clean stack, by up to 3.2 Å: in charge +5, N264, Zn49, O100, O117 and O137; in charge +4 and +3, Zn49, O100, O117 and O137; in charge +2 and +1, Zn49, O100 and O137. The energies and levels of such a charge include that rearrangement. In charge +4 the atoms ended in different forms in HSE06 and r²SCAN, so part of their difference is one of structure. In HSE06's charge +5, +4, +3, +2 and +1 the stack has rebonded well beyond the defect, and an atom over 5 Å away has moved by over 1 Å. Its energy and levels include that rearrangement. In HSE06's charge +5, +4, +3, +2 and +1 the atoms that have moved or rebonded reach nearly or right across the cell, so that form may need its own periodic images. In HSE06 the far atoms' potential fits the model of charge +5, +4 and +3 poorly, so its correction is less sure.", "HSE06": 1.5, "HISS": 2.03, "TASK": 0.3, "r²SCAN": 0.57}], "agreement": {"margin": 0.05, "HISS against HSE06": {"on_each_member's_sign": {"agree": 10, "disagree": 0}, "on_each_pair's_order": {"agree": 40, "disagree": 0, "too_close_to_tell": 5}, "mean_difference": 0.565, "mean_absolute_difference_as_percent_of_the_mean_size": 25.3, "mean_absolute_difference_in_changes_between_members_as_percent_of_their_mean_size": 17.8}, "TASK against HSE06": {"on_each_member's_sign": {"agree": 10, "disagree": 0}, "on_each_pair's_order": {"agree": 32, "disagree": 6, "too_close_to_tell": 7}, "mean_difference": -0.927, "mean_absolute_difference_as_percent_of_the_mean_size": 41.5, "mean_absolute_difference_in_changes_between_members_as_percent_of_their_mean_size": 61.8}, "r²SCAN against HSE06": {"on_each_member's_sign": {"agree": 10, "disagree": 0}, "on_each_pair's_order": {"agree": 36, "disagree": 1, "too_close_to_tell": 8}, "mean_difference": -1.03, "mean_absolute_difference_as_percent_of_the_mean_size": 46.1, "mean_absolute_difference_in_changes_between_members_as_percent_of_their_mean_size": 32.2}}}, {"quantity": "the level +4/+2, in eV over the valence edge of amorphous InGaZn₄O₇", "methods_and_checks": ["Plane-wave PAW DFT, with waves that fade out about a cutoff of 510 eV and end at 561, the one k-point (¼, ¼, ¼) and 0.01 eV of Gaussian smearing. The meta-GGA r²SCAN and the screened hybrid HSE06 each relaxed all the atoms, at a fixed lattice. Each cell is a periodic stack of 200 to 350 atoms or so, and a charge's images are corrected for in a model of layered dielectrics. Each charge has the lowest form that a search found near that site with the charge kept at the defect. Where a level lies outside the stack's gap, one of its charges is only metastable, and may lie several eV over a form that gives its carrier to the bands. A layer's band edges are calculated apart, in the same functional on a k-mesh, and lined up by the potential at its inner atoms. They are the bulk material's, and lack a thin layer's confinement, though a monolayer's are those of the lone sheet. A crystal's have r²SCAN's shift from spin–orbit coupling, which nothing else has, and a glass's lie in the tails of its bands. Against 10 measured levels of dangling bonds at Si and SiC under SiO₂, HSE06 was 0.58 eV off on average (28% of the gap). That failed our check, as it did no better between like cases than predicting no change. On Si its +1/0 levels were on average 0.31 eV too low (28%), and its 0/−1 levels 0.13 eV too high (12%). On SiC those of a C adatom over a second-layer C, which may not be the measured centre, were 2.01 eV too high (62%). Against 46 measured levels of main-group defects in bulk crystals, placed in the middle of such stacks' channels, HSE06 gave a value for 43, and was 0.13 eV off on average (7% of the gap). That missed our marks, but beat predicting no change between like cases. Against 24 measured levels of transition metals placed likewise, HSE06 was 0.18 eV off on average (13% of the gap). That passed our check. Against 9 measured levels in insulators, which are less surely assigned, HSE06 gave a value for 7, and was 0.54 eV off on average (8% of the insulator's calculated gap), mostly too low. That missed our marks, but beat predicting no change between like cases. Against 36 measured valence offsets at insulators, HSE06 was 0.73 eV off on average (36% of their size), mostly too low. That missed our marks, but beat predicting no change between like cases. HSE06's isotropic hyperfine couplings were a median of 22% from 9 measured ones. That missed our marks, but beat predicting no change between like cases."], "members": [{"member": "5.5 Å into the amorphous HfO₂ from interface 2, amorphous InGaZn₄O₇ over amorphous HfO₂ (at O72, which was bonded to four Hf)", "note": "In HSE06 these atoms have left their sites in the clean stack, by up to 2.3 Å: in charge +5, O135, Hf146, Hf181, O212 and O237; in charge +4, O135, Hf146 and O212; in charge +3 and +2, Hf146, Hf181 and O212; in charge +1, Hf181 and O212. The energies and levels of such a charge include that rearrangement. In charge +5 and +4 the atoms ended in different forms in HSE06 and r²SCAN, so part of their difference is one of structure. In HSE06's charge +5, +4, +3 and +2 the stack has rebonded well beyond the defect, and an atom over 5 Å away has moved by over 1 Å. Its energy and levels include that rearrangement. In a cell of twice the area, charge +1 relaxed to other bonds, which is part of its change there. In HSE06's charge +5, +4, +3 and +2 the atoms that have moved or rebonded reach nearly or right across the cell, so that form may need its own periodic images. ", "HSE06": 2.27, "HISS": 2.79, "TASK": 1.38, "r²SCAN": 1.24}, {"member": "0.8 Å into the amorphous InGaZn₄O₇ from interface 2, amorphous InGaZn₄O₇ over amorphous HfO₂ (at O257, which was bonded to two Zn, one Hf and one In)", "note": "In HSE06 these atoms have left their sites in the clean stack, by up to 3.3 Å: in charge +5 and +3, Zn45, Zn51, O197 and O237; in charge +4, Zn45, Zn51 and O237; in charge +2, Zn45 and O237; in charge +1, O108 and O237. The energies and levels of such a charge include that rearrangement. In charge +4 and +3 the atoms ended in different forms in HSE06 and r²SCAN, so part of their difference is one of structure. In HSE06's charge +5 the stack has rebonded well beyond the defect, and an atom over 5 Å away has moved by over 1 Å. Its energy and levels include that rearrangement. A cell of twice the area moves HSE06's energy of charge +4 by +0.36 eV, so the values aren't converged to better than that. In a cell of twice the area, charge +4 relaxed to other bonds, which is part of its change there. In HSE06's charge +3 the atoms that have moved or rebonded reach nearly or right across the cell, so that form may need its own periodic images. ", "HSE06": 2.2, "HISS": 2.7, "TASK": 1.21, "r²SCAN": 1.06}, {"member": "4.0 Å into the amorphous InGaZn₄O₇ from interface 2, amorphous InGaZn₄O₇ over amorphous HfO₂ (at O93, which was bonded to two Zn and one Ga)", "note": "In r²SCAN charge +5 lies 0.44 eV lower, by its relaxation alone, once the defect has moved to a site nearby, which isn't counted here. In HSE06 these atoms have left their sites in the clean stack, by up to 4.6 Å: in charge +5, N264, Zn43, O106, O143, O193 and O235; in charge +4 and +3, N264, Zn43, O143, O203 and O235. The energies and levels of such a charge include that rearrangement. In charge +4 and +3 the atoms ended in different forms in HSE06 and r²SCAN, so part of their difference is one of structure. In HSE06's charge +5, +4 and +3 the stack has rebonded well beyond the defect, and an atom over 5 Å away has moved by over 1 Å. Its energy and levels include that rearrangement. In HSE06's charge +5, +4, +3, +2 and −1 the atoms that have moved or rebonded reach nearly or right across the cell, so that form may need its own periodic images. In HSE06 the far atoms' potential fits the model of charge +3 poorly, so its correction is less sure. ", "HSE06": 1.65, "HISS": 2.25, "TASK": 0.4, "r²SCAN": 0.63}], "agreement": {"margin": 0.05, "HISS against HSE06": {"on_each_member's_sign": {"agree": 3, "disagree": 0}, "on_each_pair's_order": {"agree": 3, "disagree": 0}, "mean_difference": 0.54, "mean_absolute_difference_as_percent_of_the_mean_size": 26.5, "mean_absolute_difference_in_changes_between_members_as_percent_of_their_mean_size": 16.1}, "TASK against HSE06": {"on_each_member's_sign": {"agree": 3, "disagree": 0}, "on_each_pair's_order": {"agree": 3, "disagree": 0}, "mean_difference": -1.04, "mean_absolute_difference_as_percent_of_the_mean_size": 51.1, "mean_absolute_difference_in_changes_between_members_as_percent_of_their_mean_size": 58.1}, "r²SCAN against HSE06": {"on_each_member's_sign": {"agree": 3, "disagree": 0}, "on_each_pair's_order": {"agree": 3, "disagree": 0}, "mean_difference": -1.06, "mean_absolute_difference_as_percent_of_the_mean_size": 52.1, "mean_absolute_difference_in_changes_between_members_as_percent_of_their_mean_size": 19.4}}}, {"quantity": "the level +3/+2, in eV over the valence edge of amorphous InGaZn₄O₇", "methods_and_checks": ["Plane-wave PAW DFT, with waves that fade out about a cutoff of 510 eV and end at 561, the one k-point (¼, ¼, ¼) and 0.01 eV of Gaussian smearing. The meta-GGA r²SCAN and the screened hybrid HSE06 each relaxed all the atoms, at a fixed lattice. Each cell is a periodic stack of 200 to 350 atoms or so, and a charge's images are corrected for in a model of layered dielectrics. Each charge has the lowest form that a search found near that site with the charge kept at the defect. Where a level lies outside the stack's gap, one of its charges is only metastable, and may lie several eV over a form that gives its carrier to the bands. A layer's band edges are calculated apart, in the same functional on a k-mesh, and lined up by the potential at its inner atoms. They are the bulk material's, and lack a thin layer's confinement, though a monolayer's are those of the lone sheet. A crystal's have r²SCAN's shift from spin–orbit coupling, which nothing else has, and a glass's lie in the tails of its bands. Against 10 measured levels of dangling bonds at Si and SiC under SiO₂, HSE06 was 0.58 eV off on average (28% of the gap). That failed our check, as it did no better between like cases than predicting no change. On Si its +1/0 levels were on average 0.31 eV too low (28%), and its 0/−1 levels 0.13 eV too high (12%). On SiC those of a C adatom over a second-layer C, which may not be the measured centre, were 2.01 eV too high (62%). Against 46 measured levels of main-group defects in bulk crystals, placed in the middle of such stacks' channels, HSE06 gave a value for 43, and was 0.13 eV off on average (7% of the gap). That missed our marks, but beat predicting no change between like cases. Against 24 measured levels of transition metals placed likewise, HSE06 was 0.18 eV off on average (13% of the gap). That passed our check. Against 9 measured levels in insulators, which are less surely assigned, HSE06 gave a value for 7, and was 0.54 eV off on average (8% of the insulator's calculated gap), mostly too low. That missed our marks, but beat predicting no change between like cases. Against 36 measured valence offsets at insulators, HSE06 was 0.73 eV off on average (36% of their size), mostly too low. That missed our marks, but beat predicting no change between like cases. HSE06's isotropic hyperfine couplings were a median of 22% from 9 measured ones. That missed our marks, but beat predicting no change between like cases."], "members": [{"member": "5.5 Å into the amorphous HfO₂ from interface 2, amorphous InGaZn₄O₇ over amorphous HfO₂ (at O72, which was bonded to four Hf)", "note": "In HSE06 these two charges are never the lowest together. In HSE06 these atoms have left their sites in the clean stack, by up to 2.3 Å: in charge +5, O135, Hf146, Hf181, O212 and O237; in charge +4, O135, Hf146 and O212; in charge +3 and +2, Hf146, Hf181 and O212; in charge +1, Hf181 and O212. The energies and levels of such a charge include that rearrangement. In charge +5 and +4 the atoms ended in different forms in HSE06 and r²SCAN, so part of their difference is one of structure. In HSE06's charge +5, +4, +3 and +2 the stack has rebonded well beyond the defect, and an atom over 5 Å away has moved by over 1 Å. Its energy and levels include that rearrangement. In a cell of twice the area, charge +1 relaxed to other bonds, which is part of its change there. In HSE06's charge +5, +4, +3 and +2 the atoms that have moved or rebonded reach nearly or right across the cell, so that form may need its own periodic images. ", "HSE06": 2.14, "HISS": 2.68, "TASK": 1.71, "r²SCAN": 1.27}, {"member": "2.8 Å into the amorphous HfO₂ from interface 2, amorphous InGaZn₄O₇ over amorphous HfO₂ (at O206, which was bonded to three Hf and one Zn)", "note": "In HSE06 these two charges are never the lowest together. In HSE06 these atoms have left their sites in the clean stack, by up to 2.7 Å: in charge +5, Hf177 and O227; in charge +4 and +3, O114, O227 and O260. The energies and levels of such a charge include that rearrangement. In charge +5 the atoms ended in different forms in HSE06 and r²SCAN, so part of their difference is one of structure. In HSE06's charge +5 and +1 the stack has rebonded well beyond the defect, and an atom over 5 Å away has moved by over 1 Å. Its energy and levels include that rearrangement. A cell of twice the area moves HSE06's energy of charge +1 by +0.16 eV, so the values aren't converged to better than that. In HSE06's charge +4, +3, 0 and −1 the atoms that have moved or rebonded reach nearly or right across the cell, so that form may need its own periodic images. ", "HSE06": 2.01, "HISS": 2.45, "TASK": 1.33, "r²SCAN": 1.03}, {"member": "1.7 Å into the amorphous HfO₂ from interface 2, amorphous InGaZn₄O₇ over amorphous HfO₂ (at O108, which was bonded to three Hf)", "note": "In HSE06 these two charges are never the lowest together. In HSE06 these atoms have left their sites in the clean stack, by up to 3.8 Å: in charge +5 and +4, N264, O237 and O253; in charge +3, O237; in charge +2, N264 and O133; in charge −1, Zn45. The energies and levels of such a charge include that rearrangement. In HSE06's charge +5, +4, +3 and +2 the stack has rebonded well beyond the defect, and an atom over 5 Å away has moved by over 1 Å. Its energy and levels include that rearrangement. In HSE06's charge +5, +4, +3 and +2 the atoms that have moved or rebonded reach nearly or right across the cell, so that form may need its own periodic images. ", "HSE06": 1.9, "HISS": 2.46, "TASK": 0.63, "r²SCAN": 0.83}, {"member": "0.7 Å into the amorphous HfO₂ from interface 2, amorphous InGaZn₄O₇ over amorphous HfO₂ (at O209, which was bonded to three Hf)", "note": "In HSE06 these two charges are never the lowest together. In HSE06's charge +4 every held start rebonded, so that the defect left the site at which it was made, or spread into the glass. A level to a charge that stayed includes that rearrangement, which needn't be undone when the carrier returns. In HSE06 these atoms have left their sites in the clean stack, by up to 2.2 Å: in charge +5 and +3, N264, Zn45 and O226. The energies and levels of such a charge include that rearrangement. In HSE06's charge +2 the stack has rebonded well beyond the defect, and an atom over 5 Å away has moved by over 1 Å. Its energy and levels include that rearrangement. In HSE06's charge +3, +2 and +1 the atoms that have moved or rebonded reach nearly or right across the cell, so that form may need its own periodic images. ", "HSE06": 1.87, "HISS": 2.24, "TASK": 1.51, "r²SCAN": 1.09}, {"member": "0.2 Å into the amorphous InGaZn₄O₇ from interface 2, amorphous InGaZn₄O₇ over amorphous HfO₂ (at O188, which was bonded to two Hf and one Zn)", "note": "In HSE06 these two charges are never the lowest together. In charge +5, +4 and −1 the atoms ended in different forms in HSE06 and r²SCAN, so part of their difference is one of structure. In HSE06's charge +4 and +3 the stack has rebonded well beyond the defect, and an atom over 5 Å away has moved by over 1 Å. Its energy and levels include that rearrangement. A cell of twice the area moves HSE06's energy of charge +2 by -0.21 eV, so the values aren't converged to better than that. In a cell of twice the area, charge +4 and +3 relaxed to other bonds, which is part of its change there. In HSE06's charge +5 the atoms that have moved or rebonded reach nearly or right across the cell, so that form may need its own periodic images. ", "HSE06": 2.59, "HISS": 3.17, "TASK": 1.46, "r²SCAN": 1.47}, {"member": "0.8 Å into the amorphous InGaZn₄O₇ from interface 2, amorphous InGaZn₄O₇ over amorphous HfO₂ (at O257, which was bonded to two Zn, one Hf and one In)", "note": "In HSE06 these two charges are never the lowest together. In HSE06 these atoms have left their sites in the clean stack, by up to 3.3 Å: in charge +5 and +3, Zn45, Zn51, O197 and O237; in charge +4, Zn45, Zn51 and O237; in charge +2, Zn45 and O237; in charge +1, O108 and O237. The energies and levels of such a charge include that rearrangement. In charge +4 and +3 the atoms ended in different forms in HSE06 and r²SCAN, so part of their difference is one of structure. In HSE06's charge +5 the stack has rebonded well beyond the defect, and an atom over 5 Å away has moved by over 1 Å. Its energy and levels include that rearrangement. A cell of twice the area moves HSE06's energy of charge +4 by +0.36 eV, so the values aren't converged to better than that. In a cell of twice the area, charge +4 relaxed to other bonds, which is part of its change there. In HSE06's charge +3 the atoms that have moved or rebonded reach nearly or right across the cell, so that form may need its own periodic images. ", "HSE06": 1.89, "HISS": 2.17, "TASK": 0.94, "r²SCAN": 0.92}, {"member": "1.9 Å into the amorphous InGaZn₄O₇ from interface 2, amorphous InGaZn₄O₇ over amorphous HfO₂ (at O249, which was bonded to two Zn, one Ga and one In)", "note": "In HSE06 these two charges are never the lowest together. In HSE06 these atoms have left their sites in the clean stack, by up to 2.7 Å: in charge +5 and +4, Ga2 and O106; in charge +3, Ga2; in charge +2 and +1, O126; in charge 0 and −1, In17. The energies and levels of such a charge include that rearrangement. In HSE06's charge +5, +4, +3, 0 and −1 the stack has rebonded well beyond the defect, and an atom over 5 Å away has moved by over 1 Å. Its energy and levels include that rearrangement. In HSE06's charge +5, +4, +3, +2, +1, 0 and −1 the atoms that have moved or rebonded reach nearly or right across the cell, so that form may need its own periodic images. ", "HSE06": 3.11, "HISS": 3.62, "TASK": 1.78, "r²SCAN": 2.02}, {"member": "2.9 Å into the amorphous InGaZn₄O₇ from interface 2, amorphous InGaZn₄O₇ over amorphous HfO₂ (at O193, which was bonded to three Zn and one Ga)", "note": "In HSE06 these two charges are never the lowest together. In HSE06 these atoms have left their sites in the clean stack, by up to 2.5 Å: in charge +5 and +1, N264 and O197; in charge +4, +3 and +2, N264. The energies and levels of such a charge include that rearrangement. In charge +3 the atoms ended in different forms in HSE06 and r²SCAN, so part of their difference is one of structure. In HSE06's charge +5, +4, +3, +2 and +1 the stack has rebonded well beyond the defect, and an atom over 5 Å away has moved by over 1 Å. Its energy and levels include that rearrangement. In a cell of twice the area, charge +4 and +3 relaxed to other bonds, which is part of its change there. In HSE06's charge +2 and +1 the atoms that have moved or rebonded reach nearly or right across the cell, so that form may need its own periodic images. ", "HSE06": 2.3, "HISS": 2.82, "TASK": 1.01, "r²SCAN": 1.21}, {"member": "4.0 Å into the amorphous InGaZn₄O₇ from interface 2, amorphous InGaZn₄O₇ over amorphous HfO₂ (at O93, which was bonded to two Zn and one Ga)", "note": "In HSE06 these two charges are never the lowest together. In r²SCAN charge +5 lies 0.44 eV lower, by its relaxation alone, once the defect has moved to a site nearby, which isn't counted here. In HSE06 these atoms have left their sites in the clean stack, by up to 4.6 Å: in charge +5, N264, Zn43, O106, O143, O193 and O235; in charge +4 and +3, N264, Zn43, O143, O203 and O235. The energies and levels of such a charge include that rearrangement. In charge +4 and +3 the atoms ended in different forms in HSE06 and r²SCAN, so part of their difference is one of structure. In HSE06's charge +5, +4 and +3 the stack has rebonded well beyond the defect, and an atom over 5 Å away has moved by over 1 Å. Its energy and levels include that rearrangement. In HSE06's charge +5, +4, +3, +2 and −1 the atoms that have moved or rebonded reach nearly or right across the cell, so that form may need its own periodic images. In HSE06 the far atoms' potential fits the model of charge +3 poorly, so its correction is less sure. ", "HSE06": 1.2, "HISS": 1.87, "TASK": -0.57}, {"member": "6.5 Å into the amorphous InGaZn₄O₇ from interface 2, amorphous InGaZn₄O₇ over amorphous HfO₂ (at O102, which was bonded to two Zn, one Ga and one In)", "note": "In HSE06 these two charges are never the lowest together. In HSE06 these atoms have left their sites in the clean stack, by up to 3.2 Å: in charge +5, N264, Zn49, O100, O117 and O137; in charge +4 and +3, Zn49, O100, O117 and O137; in charge +2 and +1, Zn49, O100 and O137. The energies and levels of such a charge include that rearrangement. In charge +4 the atoms ended in different forms in HSE06 and r²SCAN, so part of their difference is one of structure. In HSE06's charge +5, +4, +3, +2 and +1 the stack has rebonded well beyond the defect, and an atom over 5 Å away has moved by over 1 Å. Its energy and levels include that rearrangement. In HSE06's charge +5, +4, +3, +2 and +1 the atoms that have moved or rebonded reach nearly or right across the cell, so that form may need its own periodic images. In HSE06 the far atoms' potential fits the model of charge +5, +4 and +3 poorly, so its correction is less sure.", "HISS": 1.6, "TASK": 1.48, "r²SCAN": 0.59}]}, {"quantity": "the level +2/+1, in eV over the valence edge of amorphous InGaZn₄O₇", "methods_and_checks": ["Plane-wave PAW DFT, with waves that fade out about a cutoff of 510 eV and end at 561, the one k-point (¼, ¼, ¼) and 0.01 eV of Gaussian smearing. The meta-GGA r²SCAN and the screened hybrid HSE06 each relaxed all the atoms, at a fixed lattice. Each cell is a periodic stack of 200 to 350 atoms or so, and a charge's images are corrected for in a model of layered dielectrics. Each charge has the lowest form that a search found near that site with the charge kept at the defect. Where a level lies outside the stack's gap, one of its charges is only metastable, and may lie several eV over a form that gives its carrier to the bands. A layer's band edges are calculated apart, in the same functional on a k-mesh, and lined up by the potential at its inner atoms. They are the bulk material's, and lack a thin layer's confinement, though a monolayer's are those of the lone sheet. A crystal's have r²SCAN's shift from spin–orbit coupling, which nothing else has, and a glass's lie in the tails of its bands. Against 10 measured levels of dangling bonds at Si and SiC under SiO₂, HSE06 was 0.58 eV off on average (28% of the gap). That failed our check, as it did no better between like cases than predicting no change. On Si its +1/0 levels were on average 0.31 eV too low (28%), and its 0/−1 levels 0.13 eV too high (12%). On SiC those of a C adatom over a second-layer C, which may not be the measured centre, were 2.01 eV too high (62%). Against 46 measured levels of main-group defects in bulk crystals, placed in the middle of such stacks' channels, HSE06 gave a value for 43, and was 0.13 eV off on average (7% of the gap). That missed our marks, but beat predicting no change between like cases. Against 24 measured levels of transition metals placed likewise, HSE06 was 0.18 eV off on average (13% of the gap). That passed our check. Against 9 measured levels in insulators, which are less surely assigned, HSE06 gave a value for 7, and was 0.54 eV off on average (8% of the insulator's calculated gap), mostly too low. That missed our marks, but beat predicting no change between like cases. Against 36 measured valence offsets at insulators, HSE06 was 0.73 eV off on average (36% of their size), mostly too low. That missed our marks, but beat predicting no change between like cases. HSE06's isotropic hyperfine couplings were a median of 22% from 9 measured ones. That missed our marks, but beat predicting no change between like cases."], "members": [{"member": "5.5 Å into the amorphous HfO₂ from interface 2, amorphous InGaZn₄O₇ over amorphous HfO₂ (at O72, which was bonded to four Hf)", "note": "In HSE06 these two charges are never the lowest together. In HSE06 these atoms have left their sites in the clean stack, by up to 2.3 Å: in charge +5, O135, Hf146, Hf181, O212 and O237; in charge +4, O135, Hf146 and O212; in charge +3 and +2, Hf146, Hf181 and O212; in charge +1, Hf181 and O212. The energies and levels of such a charge include that rearrangement. In charge +5 and +4 the atoms ended in different forms in HSE06 and r²SCAN, so part of their difference is one of structure. In HSE06's charge +5, +4, +3 and +2 the stack has rebonded well beyond the defect, and an atom over 5 Å away has moved by over 1 Å. Its energy and levels include that rearrangement. In a cell of twice the area, charge +1 relaxed to other bonds, which is part of its change there. In HSE06's charge +5, +4, +3 and +2 the atoms that have moved or rebonded reach nearly or right across the cell, so that form may need its own periodic images. ", "HSE06": 2.56, "HISS": 3.07, "TASK": 1.86, "r²SCAN": 1.64}, {"member": "2.8 Å into the amorphous HfO₂ from interface 2, amorphous InGaZn₄O₇ over amorphous HfO₂ (at O206, which was bonded to three Hf and one Zn)", "note": "In HSE06 these two charges are never the lowest together. In HSE06 these atoms have left their sites in the clean stack, by up to 2.7 Å: in charge +5, Hf177 and O227; in charge +4 and +3, O114, O227 and O260. The energies and levels of such a charge include that rearrangement. In charge +5 the atoms ended in different forms in HSE06 and r²SCAN, so part of their difference is one of structure. In HSE06's charge +5 and +1 the stack has rebonded well beyond the defect, and an atom over 5 Å away has moved by over 1 Å. Its energy and levels include that rearrangement. A cell of twice the area moves HSE06's energy of charge +1 by +0.16 eV, so the values aren't converged to better than that. In HSE06's charge +4, +3, 0 and −1 the atoms that have moved or rebonded reach nearly or right across the cell, so that form may need its own periodic images. ", "HSE06": 1.95, "HISS": 2.58, "TASK": 1.02, "r²SCAN": 0.99}, {"member": "1.7 Å into the amorphous HfO₂ from interface 2, amorphous InGaZn₄O₇ over amorphous HfO₂ (at O108, which was bonded to three Hf)", "note": "In HSE06 these two charges are never the lowest together. In HSE06 these atoms have left their sites in the clean stack, by up to 3.8 Å: in charge +5 and +4, N264, O237 and O253; in charge +3, O237; in charge +2, N264 and O133; in charge −1, Zn45. The energies and levels of such a charge include that rearrangement. In HSE06's charge +5, +4, +3 and +2 the stack has rebonded well beyond the defect, and an atom over 5 Å away has moved by over 1 Å. Its energy and levels include that rearrangement. In HSE06's charge +5, +4, +3 and +2 the atoms that have moved or rebonded reach nearly or right across the cell, so that form may need its own periodic images. ", "HSE06": 1.71, "HISS": 2.12, "TASK": 1.12, "r²SCAN": 0.89}, {"member": "0.7 Å into the amorphous HfO₂ from interface 2, amorphous InGaZn₄O₇ over amorphous HfO₂ (at O209, which was bonded to three Hf)", "note": "In HSE06 these two charges are never the lowest together. In HSE06's charge +4 every held start rebonded, so that the defect left the site at which it was made, or spread into the glass. A level to a charge that stayed includes that rearrangement, which needn't be undone when the carrier returns. In HSE06 these atoms have left their sites in the clean stack, by up to 2.2 Å: in charge +5 and +3, N264, Zn45 and O226. The energies and levels of such a charge include that rearrangement. In HSE06's charge +2 the stack has rebonded well beyond the defect, and an atom over 5 Å away has moved by over 1 Å. Its energy and levels include that rearrangement. In HSE06's charge +3, +2 and +1 the atoms that have moved or rebonded reach nearly or right across the cell, so that form may need its own periodic images. ", "HSE06": 2.03, "HISS": 2.82, "TASK": 0.87, "r²SCAN": 1.01}, {"member": "0.2 Å into the amorphous InGaZn₄O₇ from interface 2, amorphous InGaZn₄O₇ over amorphous HfO₂ (at O188, which was bonded to two Hf and one Zn)", "note": "In HSE06 these two charges are never the lowest together. In charge +5, +4 and −1 the atoms ended in different forms in HSE06 and r²SCAN, so part of their difference is one of structure. In HSE06's charge +4 and +3 the stack has rebonded well beyond the defect, and an atom over 5 Å away has moved by over 1 Å. Its energy and levels include that rearrangement. A cell of twice the area moves HSE06's energy of charge +2 by -0.21 eV, so the values aren't converged to better than that. In a cell of twice the area, charge +4 and +3 relaxed to other bonds, which is part of its change there. In HSE06's charge +5 the atoms that have moved or rebonded reach nearly or right across the cell, so that form may need its own periodic images. ", "HSE06": 1.96, "HISS": 2.47, "TASK": 1.07, "r²SCAN": 1.07}, {"member": "0.8 Å into the amorphous InGaZn₄O₇ from interface 2, amorphous InGaZn₄O₇ over amorphous HfO₂ (at O257, which was bonded to two Zn, one Hf and one In)", "note": "In HSE06 these two charges are never the lowest together. In HSE06 these atoms have left their sites in the clean stack, by up to 3.3 Å: in charge +5 and +3, Zn45, Zn51, O197 and O237; in charge +4, Zn45, Zn51 and O237; in charge +2, Zn45 and O237; in charge +1, O108 and O237. The energies and levels of such a charge include that rearrangement. In charge +4 and +3 the atoms ended in different forms in HSE06 and r²SCAN, so part of their difference is one of structure. In HSE06's charge +5 the stack has rebonded well beyond the defect, and an atom over 5 Å away has moved by over 1 Å. Its energy and levels include that rearrangement. A cell of twice the area moves HSE06's energy of charge +4 by +0.36 eV, so the values aren't converged to better than that. In a cell of twice the area, charge +4 relaxed to other bonds, which is part of its change there. In HSE06's charge +3 the atoms that have moved or rebonded reach nearly or right across the cell, so that form may need its own periodic images. ", "HSE06": 2.24, "HISS": 2.85, "TASK": 1.44, "r²SCAN": 1.31}, {"member": "1.9 Å into the amorphous InGaZn₄O₇ from interface 2, amorphous InGaZn₄O₇ over amorphous HfO₂ (at O249, which was bonded to two Zn, one Ga and one In)", "note": "In HSE06 these two charges are never the lowest together. In HSE06 these atoms have left their sites in the clean stack, by up to 2.7 Å: in charge +5 and +4, Ga2 and O106; in charge +3, Ga2; in charge +2 and +1, O126; in charge 0 and −1, In17. The energies and levels of such a charge include that rearrangement. In HSE06's charge +5, +4, +3, 0 and −1 the stack has rebonded well beyond the defect, and an atom over 5 Å away has moved by over 1 Å. Its energy and levels include that rearrangement. In HSE06's charge +5, +4, +3, +2, +1, 0 and −1 the atoms that have moved or rebonded reach nearly or right across the cell, so that form may need its own periodic images. ", "HSE06": 1.38, "HISS": 1.92, "TASK": 0.54, "r²SCAN": 0.49}, {"member": "2.9 Å into the amorphous InGaZn₄O₇ from interface 2, amorphous InGaZn₄O₇ over amorphous HfO₂ (at O193, which was bonded to three Zn and one Ga)", "note": "In HSE06 these two charges are never the lowest together. In HSE06 these atoms have left their sites in the clean stack, by up to 2.5 Å: in charge +5 and +1, N264 and O197; in charge +4, +3 and +2, N264. The energies and levels of such a charge include that rearrangement. In charge +3 the atoms ended in different forms in HSE06 and r²SCAN, so part of their difference is one of structure. In HSE06's charge +5, +4, +3, +2 and +1 the stack has rebonded well beyond the defect, and an atom over 5 Å away has moved by over 1 Å. Its energy and levels include that rearrangement. In a cell of twice the area, charge +4 and +3 relaxed to other bonds, which is part of its change there. In HSE06's charge +2 and +1 the atoms that have moved or rebonded reach nearly or right across the cell, so that form may need its own periodic images. ", "HSE06": 2.04, "HISS": 2.71, "TASK": 1.15, "r²SCAN": 1.07}, {"member": "4.0 Å into the amorphous InGaZn₄O₇ from interface 2, amorphous InGaZn₄O₇ over amorphous HfO₂ (at O93, which was bonded to two Zn and one Ga)", "note": "In HSE06 these two charges are never the lowest together. In r²SCAN charge +5 lies 0.44 eV lower, by its relaxation alone, once the defect has moved to a site nearby, which isn't counted here. In HSE06 these atoms have left their sites in the clean stack, by up to 4.6 Å: in charge +5, N264, Zn43, O106, O143, O193 and O235; in charge +4 and +3, N264, Zn43, O143, O203 and O235. The energies and levels of such a charge include that rearrangement. In charge +4 and +3 the atoms ended in different forms in HSE06 and r²SCAN, so part of their difference is one of structure. In HSE06's charge +5, +4 and +3 the stack has rebonded well beyond the defect, and an atom over 5 Å away has moved by over 1 Å. Its energy and levels include that rearrangement. In HSE06's charge +5, +4, +3, +2 and −1 the atoms that have moved or rebonded reach nearly or right across the cell, so that form may need its own periodic images. In HSE06 the far atoms' potential fits the model of charge +3 poorly, so its correction is less sure. ", "HSE06": 2.13, "HISS": 2.78, "TASK": 1.12, "r²SCAN": 1.17}, {"member": "6.5 Å into the amorphous InGaZn₄O₇ from interface 2, amorphous InGaZn₄O₇ over amorphous HfO₂ (at O102, which was bonded to two Zn, one Ga and one In)", "note": "In HSE06 these two charges are never the lowest together. In HSE06 these atoms have left their sites in the clean stack, by up to 3.2 Å: in charge +5, N264, Zn49, O100, O117 and O137; in charge +4 and +3, Zn49, O100, O117 and O137; in charge +2 and +1, Zn49, O100 and O137. The energies and levels of such a charge include that rearrangement. In charge +4 the atoms ended in different forms in HSE06 and r²SCAN, so part of their difference is one of structure. In HSE06's charge +5, +4, +3, +2 and +1 the stack has rebonded well beyond the defect, and an atom over 5 Å away has moved by over 1 Å. Its energy and levels include that rearrangement. In HSE06's charge +5, +4, +3, +2 and +1 the atoms that have moved or rebonded reach nearly or right across the cell, so that form may need its own periodic images. In HSE06 the far atoms' potential fits the model of charge +5, +4 and +3 poorly, so its correction is less sure.", "HSE06": 1.99, "HISS": 2.54, "TASK": 1.18, "r²SCAN": 1.13}], "agreement": {"margin": 0.05, "HISS against HSE06": {"on_each_member's_sign": {"agree": 10, "disagree": 0}, "on_each_pair's_order": {"agree": 37, "disagree": 0, "too_close_to_tell": 8}, "mean_difference": 0.587, "mean_absolute_difference_as_percent_of_the_mean_size": 29.4, "mean_absolute_difference_in_changes_between_members_as_percent_of_their_mean_size": 35.9}, "TASK against HSE06": {"on_each_member's_sign": {"agree": 10, "disagree": 0}, "on_each_pair's_order": {"agree": 29, "disagree": 5, "too_close_to_tell": 11}, "mean_difference": -0.862, "mean_absolute_difference_as_percent_of_the_mean_size": 43.1, "mean_absolute_difference_in_changes_between_members_as_percent_of_their_mean_size": 53.1}, "r²SCAN against HSE06": {"on_each_member's_sign": {"agree": 10, "disagree": 0}, "on_each_pair's_order": {"agree": 35, "disagree": 1, "too_close_to_tell": 9}, "mean_difference": -0.922, "mean_absolute_difference_as_percent_of_the_mean_size": 46.1, "mean_absolute_difference_in_changes_between_members_as_percent_of_their_mean_size": 20.2}}}, {"quantity": "the level +2/−1, in eV over the valence edge of amorphous InGaZn₄O₇", "methods_and_checks": ["Plane-wave PAW DFT, with waves that fade out about a cutoff of 510 eV and end at 561, the one k-point (¼, ¼, ¼) and 0.01 eV of Gaussian smearing. The meta-GGA r²SCAN and the screened hybrid HSE06 each relaxed all the atoms, at a fixed lattice. Each cell is a periodic stack of 200 to 350 atoms or so, and a charge's images are corrected for in a model of layered dielectrics. Each charge has the lowest form that a search found near that site with the charge kept at the defect. Where a level lies outside the stack's gap, one of its charges is only metastable, and may lie several eV over a form that gives its carrier to the bands. A layer's band edges are calculated apart, in the same functional on a k-mesh, and lined up by the potential at its inner atoms. They are the bulk material's, and lack a thin layer's confinement, though a monolayer's are those of the lone sheet. A crystal's have r²SCAN's shift from spin–orbit coupling, which nothing else has, and a glass's lie in the tails of its bands. Against 10 measured levels of dangling bonds at Si and SiC under SiO₂, HSE06 was 0.58 eV off on average (28% of the gap). That failed our check, as it did no better between like cases than predicting no change. On Si its +1/0 levels were on average 0.31 eV too low (28%), and its 0/−1 levels 0.13 eV too high (12%). On SiC those of a C adatom over a second-layer C, which may not be the measured centre, were 2.01 eV too high (62%). Against 46 measured levels of main-group defects in bulk crystals, placed in the middle of such stacks' channels, HSE06 gave a value for 43, and was 0.13 eV off on average (7% of the gap). That missed our marks, but beat predicting no change between like cases. Against 24 measured levels of transition metals placed likewise, HSE06 was 0.18 eV off on average (13% of the gap). That passed our check. Against 9 measured levels in insulators, which are less surely assigned, HSE06 gave a value for 7, and was 0.54 eV off on average (8% of the insulator's calculated gap), mostly too low. That missed our marks, but beat predicting no change between like cases. Against 36 measured valence offsets at insulators, HSE06 was 0.73 eV off on average (36% of their size), mostly too low. That missed our marks, but beat predicting no change between like cases. HSE06's isotropic hyperfine couplings were a median of 22% from 9 measured ones. That missed our marks, but beat predicting no change between like cases."], "members": [{"member": "5.5 Å into the amorphous HfO₂ from interface 2, amorphous InGaZn₄O₇ over amorphous HfO₂ (at O72, which was bonded to four Hf)", "note": "In HSE06 these atoms have left their sites in the clean stack, by up to 2.3 Å: in charge +5, O135, Hf146, Hf181, O212 and O237; in charge +4, O135, Hf146 and O212; in charge +3 and +2, Hf146, Hf181 and O212; in charge +1, Hf181 and O212. The energies and levels of such a charge include that rearrangement. In charge +5 and +4 the atoms ended in different forms in HSE06 and r²SCAN, so part of their difference is one of structure. In HSE06's charge +5, +4, +3 and +2 the stack has rebonded well beyond the defect, and an atom over 5 Å away has moved by over 1 Å. Its energy and levels include that rearrangement. In a cell of twice the area, charge +1 relaxed to other bonds, which is part of its change there. In HSE06's charge +5, +4, +3 and +2 the atoms that have moved or rebonded reach nearly or right across the cell, so that form may need its own periodic images. ", "HSE06": 2.29, "HISS": 2.79, "TASK": 1.27, "r²SCAN": 1.34}, {"member": "0.8 Å into the amorphous InGaZn₄O₇ from interface 2, amorphous InGaZn₄O₇ over amorphous HfO₂ (at O257, which was bonded to two Zn, one Hf and one In)", "note": "In HSE06 these atoms have left their sites in the clean stack, by up to 3.3 Å: in charge +5 and +3, Zn45, Zn51, O197 and O237; in charge +4, Zn45, Zn51 and O237; in charge +2, Zn45 and O237; in charge +1, O108 and O237. The energies and levels of such a charge include that rearrangement. In charge +4 and +3 the atoms ended in different forms in HSE06 and r²SCAN, so part of their difference is one of structure. In HSE06's charge +5 the stack has rebonded well beyond the defect, and an atom over 5 Å away has moved by over 1 Å. Its energy and levels include that rearrangement. A cell of twice the area moves HSE06's energy of charge +4 by +0.36 eV, so the values aren't converged to better than that. In a cell of twice the area, charge +4 relaxed to other bonds, which is part of its change there. In HSE06's charge +3 the atoms that have moved or rebonded reach nearly or right across the cell, so that form may need its own periodic images. ", "HSE06": 2.05, "HISS": 2.57, "TASK": 1.08}, {"member": "6.5 Å into the amorphous InGaZn₄O₇ from interface 2, amorphous InGaZn₄O₇ over amorphous HfO₂ (at O102, which was bonded to two Zn, one Ga and one In)", "note": "In HSE06 these atoms have left their sites in the clean stack, by up to 3.2 Å: in charge +5, N264, Zn49, O100, O117 and O137; in charge +4 and +3, Zn49, O100, O117 and O137; in charge +2 and +1, Zn49, O100 and O137. The energies and levels of such a charge include that rearrangement. In charge +4 the atoms ended in different forms in HSE06 and r²SCAN, so part of their difference is one of structure. In HSE06's charge +5, +4, +3, +2 and +1 the stack has rebonded well beyond the defect, and an atom over 5 Å away has moved by over 1 Å. Its energy and levels include that rearrangement. In HSE06's charge +5, +4, +3, +2 and +1 the atoms that have moved or rebonded reach nearly or right across the cell, so that form may need its own periodic images. In HSE06 the far atoms' potential fits the model of charge +5, +4 and +3 poorly, so its correction is less sure.", "HSE06": 1.67, "HISS": 2.31, "TASK": 0.59, "r²SCAN": 0.68}]}, {"quantity": "the level +1/0, in eV over the valence edge of amorphous InGaZn₄O₇", "methods_and_checks": ["Plane-wave PAW DFT, with waves that fade out about a cutoff of 510 eV and end at 561, the one k-point (¼, ¼, ¼) and 0.01 eV of Gaussian smearing. The meta-GGA r²SCAN and the screened hybrid HSE06 each relaxed all the atoms, at a fixed lattice. Each cell is a periodic stack of 200 to 350 atoms or so, and a charge's images are corrected for in a model of layered dielectrics. Each charge has the lowest form that a search found near that site with the charge kept at the defect. Where a level lies outside the stack's gap, one of its charges is only metastable, and may lie several eV over a form that gives its carrier to the bands. A layer's band edges are calculated apart, in the same functional on a k-mesh, and lined up by the potential at its inner atoms. They are the bulk material's, and lack a thin layer's confinement, though a monolayer's are those of the lone sheet. A crystal's have r²SCAN's shift from spin–orbit coupling, which nothing else has, and a glass's lie in the tails of its bands. Against 10 measured levels of dangling bonds at Si and SiC under SiO₂, HSE06 was 0.58 eV off on average (28% of the gap). That failed our check, as it did no better between like cases than predicting no change. On Si its +1/0 levels were on average 0.31 eV too low (28%), and its 0/−1 levels 0.13 eV too high (12%). On SiC those of a C adatom over a second-layer C, which may not be the measured centre, were 2.01 eV too high (62%). Against 46 measured levels of main-group defects in bulk crystals, placed in the middle of such stacks' channels, HSE06 gave a value for 43, and was 0.13 eV off on average (7% of the gap). That missed our marks, but beat predicting no change between like cases. Against 24 measured levels of transition metals placed likewise, HSE06 was 0.18 eV off on average (13% of the gap). That passed our check. Against 9 measured levels in insulators, which are less surely assigned, HSE06 gave a value for 7, and was 0.54 eV off on average (8% of the insulator's calculated gap), mostly too low. That missed our marks, but beat predicting no change between like cases. Against 36 measured valence offsets at insulators, HSE06 was 0.73 eV off on average (36% of their size), mostly too low. That missed our marks, but beat predicting no change between like cases. HSE06's isotropic hyperfine couplings were a median of 22% from 9 measured ones. That missed our marks, but beat predicting no change between like cases."], "members": [{"member": "5.5 Å into the amorphous HfO₂ from interface 2, amorphous InGaZn₄O₇ over amorphous HfO₂ (at O72, which was bonded to four Hf)", "note": "In HSE06 these two charges are never the lowest together. In HSE06 these atoms have left their sites in the clean stack, by up to 2.3 Å: in charge +5, O135, Hf146, Hf181, O212 and O237; in charge +4, O135, Hf146 and O212; in charge +3 and +2, Hf146, Hf181 and O212; in charge +1, Hf181 and O212. The energies and levels of such a charge include that rearrangement. In charge +5 and +4 the atoms ended in different forms in HSE06 and r²SCAN, so part of their difference is one of structure. In HSE06's charge +5, +4, +3 and +2 the stack has rebonded well beyond the defect, and an atom over 5 Å away has moved by over 1 Å. Its energy and levels include that rearrangement. In a cell of twice the area, charge +1 relaxed to other bonds, which is part of its change there. In HSE06's charge +5, +4, +3 and +2 the atoms that have moved or rebonded reach nearly or right across the cell, so that form may need its own periodic images. ", "HSE06": 2.71, "HISS": 3.15, "TASK": 1.22, "r²SCAN": 1.58}, {"member": "2.8 Å into the amorphous HfO₂ from interface 2, amorphous InGaZn₄O₇ over amorphous HfO₂ (at O206, which was bonded to three Hf and one Zn)", "note": "In HSE06 these two charges are never the lowest together. In HSE06 these atoms have left their sites in the clean stack, by up to 2.7 Å: in charge +5, Hf177 and O227; in charge +4 and +3, O114, O227 and O260. The energies and levels of such a charge include that rearrangement. In charge +5 the atoms ended in different forms in HSE06 and r²SCAN, so part of their difference is one of structure. In HSE06's charge +5 and +1 the stack has rebonded well beyond the defect, and an atom over 5 Å away has moved by over 1 Å. Its energy and levels include that rearrangement. A cell of twice the area moves HSE06's energy of charge +1 by +0.16 eV, so the values aren't converged to better than that. In HSE06's charge +4, +3, 0 and −1 the atoms that have moved or rebonded reach nearly or right across the cell, so that form may need its own periodic images. ", "HSE06": 2.48, "HISS": 2.97, "TASK": 1.49, "r²SCAN": 1.34}, {"member": "1.7 Å into the amorphous HfO₂ from interface 2, amorphous InGaZn₄O₇ over amorphous HfO₂ (at O108, which was bonded to three Hf)", "note": "In HSE06 these two charges are never the lowest together. In HSE06 these atoms have left their sites in the clean stack, by up to 3.8 Å: in charge +5 and +4, N264, O237 and O253; in charge +3, O237; in charge +2, N264 and O133; in charge −1, Zn45. The energies and levels of such a charge include that rearrangement. In HSE06's charge +5, +4, +3 and +2 the stack has rebonded well beyond the defect, and an atom over 5 Å away has moved by over 1 Å. Its energy and levels include that rearrangement. In HSE06's charge +5, +4, +3 and +2 the atoms that have moved or rebonded reach nearly or right across the cell, so that form may need its own periodic images. ", "HSE06": 2.56, "HISS": 2.93, "TASK": 1.53, "r²SCAN": 1.48}, {"member": "0.7 Å into the amorphous HfO₂ from interface 2, amorphous InGaZn₄O₇ over amorphous HfO₂ (at O209, which was bonded to three Hf)", "note": "In HSE06 these two charges are never the lowest together. In HSE06's charge +4 every held start rebonded, so that the defect left the site at which it was made, or spread into the glass. A level to a charge that stayed includes that rearrangement, which needn't be undone when the carrier returns. In HSE06 these atoms have left their sites in the clean stack, by up to 2.2 Å: in charge +5 and +3, N264, Zn45 and O226. The energies and levels of such a charge include that rearrangement. In HSE06's charge +2 the stack has rebonded well beyond the defect, and an atom over 5 Å away has moved by over 1 Å. Its energy and levels include that rearrangement. In HSE06's charge +3, +2 and +1 the atoms that have moved or rebonded reach nearly or right across the cell, so that form may need its own periodic images. ", "HSE06": 2.47, "HISS": 2.63, "TASK": 1.49, "r²SCAN": 1.46}, {"member": "0.2 Å into the amorphous InGaZn₄O₇ from interface 2, amorphous InGaZn₄O₇ over amorphous HfO₂ (at O188, which was bonded to two Hf and one Zn)", "note": "In charge +5, +4 and −1 the atoms ended in different forms in HSE06 and r²SCAN, so part of their difference is one of structure. In HSE06's charge +4 and +3 the stack has rebonded well beyond the defect, and an atom over 5 Å away has moved by over 1 Å. Its energy and levels include that rearrangement. A cell of twice the area moves HSE06's energy of charge +2 by -0.21 eV, so the values aren't converged to better than that. In a cell of twice the area, charge +4 and +3 relaxed to other bonds, which is part of its change there. In HSE06's charge +5 the atoms that have moved or rebonded reach nearly or right across the cell, so that form may need its own periodic images. ", "HSE06": 2.49, "HISS": 2.87, "r²SCAN": 1.41}, {"member": "0.8 Å into the amorphous InGaZn₄O₇ from interface 2, amorphous InGaZn₄O₇ over amorphous HfO₂ (at O257, which was bonded to two Zn, one Hf and one In)", "note": "In HSE06 these two charges are never the lowest together. In HSE06 these atoms have left their sites in the clean stack, by up to 3.3 Å: in charge +5 and +3, Zn45, Zn51, O197 and O237; in charge +4, Zn45, Zn51 and O237; in charge +2, Zn45 and O237; in charge +1, O108 and O237. The energies and levels of such a charge include that rearrangement. In charge +4 and +3 the atoms ended in different forms in HSE06 and r²SCAN, so part of their difference is one of structure. In HSE06's charge +5 the stack has rebonded well beyond the defect, and an atom over 5 Å away has moved by over 1 Å. Its energy and levels include that rearrangement. A cell of twice the area moves HSE06's energy of charge +4 by +0.36 eV, so the values aren't converged to better than that. In a cell of twice the area, charge +4 relaxed to other bonds, which is part of its change there. In HSE06's charge +3 the atoms that have moved or rebonded reach nearly or right across the cell, so that form may need its own periodic images. ", "HSE06": 2.35, "HISS": 2.76, "r²SCAN": 1.17}, {"member": "1.9 Å into the amorphous InGaZn₄O₇ from interface 2, amorphous InGaZn₄O₇ over amorphous HfO₂ (at O249, which was bonded to two Zn, one Ga and one In)", "note": "In HSE06 these two charges are never the lowest together. In HSE06 these atoms have left their sites in the clean stack, by up to 2.7 Å: in charge +5 and +4, Ga2 and O106; in charge +3, Ga2; in charge +2 and +1, O126; in charge 0 and −1, In17. The energies and levels of such a charge include that rearrangement. In HSE06's charge +5, +4, +3, 0 and −1 the stack has rebonded well beyond the defect, and an atom over 5 Å away has moved by over 1 Å. Its energy and levels include that rearrangement. In HSE06's charge +5, +4, +3, +2, +1, 0 and −1 the atoms that have moved or rebonded reach nearly or right across the cell, so that form may need its own periodic images. ", "HSE06": 1.01, "TASK": -0.77, "r²SCAN": -0.13}, {"member": "2.9 Å into the amorphous InGaZn₄O₇ from interface 2, amorphous InGaZn₄O₇ over amorphous HfO₂ (at O193, which was bonded to three Zn and one Ga)", "note": "In HSE06 these two charges are never the lowest together. In HSE06 these atoms have left their sites in the clean stack, by up to 2.5 Å: in charge +5 and +1, N264 and O197; in charge +4, +3 and +2, N264. The energies and levels of such a charge include that rearrangement. In charge +3 the atoms ended in different forms in HSE06 and r²SCAN, so part of their difference is one of structure. In HSE06's charge +5, +4, +3, +2 and +1 the stack has rebonded well beyond the defect, and an atom over 5 Å away has moved by over 1 Å. Its energy and levels include that rearrangement. In a cell of twice the area, charge +4 and +3 relaxed to other bonds, which is part of its change there. In HSE06's charge +2 and +1 the atoms that have moved or rebonded reach nearly or right across the cell, so that form may need its own periodic images. ", "HSE06": 2.32, "HISS": 2.65, "TASK": 1.41, "r²SCAN": 1.25}, {"member": "4.0 Å into the amorphous InGaZn₄O₇ from interface 2, amorphous InGaZn₄O₇ over amorphous HfO₂ (at O93, which was bonded to two Zn and one Ga)", "note": "In HSE06 these two charges are never the lowest together. In r²SCAN charge +5 lies 0.44 eV lower, by its relaxation alone, once the defect has moved to a site nearby, which isn't counted here. In HSE06 these atoms have left their sites in the clean stack, by up to 4.6 Å: in charge +5, N264, Zn43, O106, O143, O193 and O235; in charge +4 and +3, N264, Zn43, O143, O203 and O235. The energies and levels of such a charge include that rearrangement. In charge +4 and +3 the atoms ended in different forms in HSE06 and r²SCAN, so part of their difference is one of structure. In HSE06's charge +5, +4 and +3 the stack has rebonded well beyond the defect, and an atom over 5 Å away has moved by over 1 Å. Its energy and levels include that rearrangement. In HSE06's charge +5, +4, +3, +2 and −1 the atoms that have moved or rebonded reach nearly or right across the cell, so that form may need its own periodic images. In HSE06 the far atoms' potential fits the model of charge +3 poorly, so its correction is less sure. ", "HSE06": 1.86, "HISS": 2.2, "TASK": 0.67, "r²SCAN": 0.76}, {"member": "6.5 Å into the amorphous InGaZn₄O₇ from interface 2, amorphous InGaZn₄O₇ over amorphous HfO₂ (at O102, which was bonded to two Zn, one Ga and one In)", "note": "In HSE06 these two charges are never the lowest together. In HSE06 these atoms have left their sites in the clean stack, by up to 3.2 Å: in charge +5, N264, Zn49, O100, O117 and O137; in charge +4 and +3, Zn49, O100, O117 and O137; in charge +2 and +1, Zn49, O100 and O137. The energies and levels of such a charge include that rearrangement. In charge +4 the atoms ended in different forms in HSE06 and r²SCAN, so part of their difference is one of structure. In HSE06's charge +5, +4, +3, +2 and +1 the stack has rebonded well beyond the defect, and an atom over 5 Å away has moved by over 1 Å. Its energy and levels include that rearrangement. In HSE06's charge +5, +4, +3, +2 and +1 the atoms that have moved or rebonded reach nearly or right across the cell, so that form may need its own periodic images. In HSE06 the far atoms' potential fits the model of charge +5, +4 and +3 poorly, so its correction is less sure.", "HSE06": 1.62, "HISS": 2.32, "TASK": -0.1, "r²SCAN": 0.2}]}, {"quantity": "the level 0/−1, in eV over the valence edge of amorphous InGaZn₄O₇", "methods_and_checks": ["Plane-wave PAW DFT, with waves that fade out about a cutoff of 510 eV and end at 561, the one k-point (¼, ¼, ¼) and 0.01 eV of Gaussian smearing. The meta-GGA r²SCAN and the screened hybrid HSE06 each relaxed all the atoms, at a fixed lattice. Each cell is a periodic stack of 200 to 350 atoms or so, and a charge's images are corrected for in a model of layered dielectrics. Each charge has the lowest form that a search found near that site with the charge kept at the defect. Where a level lies outside the stack's gap, one of its charges is only metastable, and may lie several eV over a form that gives its carrier to the bands. A layer's band edges are calculated apart, in the same functional on a k-mesh, and lined up by the potential at its inner atoms. They are the bulk material's, and lack a thin layer's confinement, though a monolayer's are those of the lone sheet. A crystal's have r²SCAN's shift from spin–orbit coupling, which nothing else has, and a glass's lie in the tails of its bands. Against 10 measured levels of dangling bonds at Si and SiC under SiO₂, HSE06 was 0.58 eV off on average (28% of the gap). That failed our check, as it did no better between like cases than predicting no change. On Si its +1/0 levels were on average 0.31 eV too low (28%), and its 0/−1 levels 0.13 eV too high (12%). On SiC those of a C adatom over a second-layer C, which may not be the measured centre, were 2.01 eV too high (62%). Against 46 measured levels of main-group defects in bulk crystals, placed in the middle of such stacks' channels, HSE06 gave a value for 43, and was 0.13 eV off on average (7% of the gap). That missed our marks, but beat predicting no change between like cases. Against 24 measured levels of transition metals placed likewise, HSE06 was 0.18 eV off on average (13% of the gap). That passed our check. Against 9 measured levels in insulators, which are less surely assigned, HSE06 gave a value for 7, and was 0.54 eV off on average (8% of the insulator's calculated gap), mostly too low. That missed our marks, but beat predicting no change between like cases. Against 36 measured valence offsets at insulators, HSE06 was 0.73 eV off on average (36% of their size), mostly too low. That missed our marks, but beat predicting no change between like cases. HSE06's isotropic hyperfine couplings were a median of 22% from 9 measured ones. That missed our marks, but beat predicting no change between like cases."], "members": [{"member": "5.5 Å into the amorphous HfO₂ from interface 2, amorphous InGaZn₄O₇ over amorphous HfO₂ (at O72, which was bonded to four Hf)", "note": "In HSE06 these two charges are never the lowest together. In HSE06 these atoms have left their sites in the clean stack, by up to 2.3 Å: in charge +5, O135, Hf146, Hf181, O212 and O237; in charge +4, O135, Hf146 and O212; in charge +3 and +2, Hf146, Hf181 and O212; in charge +1, Hf181 and O212. The energies and levels of such a charge include that rearrangement. In charge +5 and +4 the atoms ended in different forms in HSE06 and r²SCAN, so part of their difference is one of structure. In HSE06's charge +5, +4, +3 and +2 the stack has rebonded well beyond the defect, and an atom over 5 Å away has moved by over 1 Å. Its energy and levels include that rearrangement. In a cell of twice the area, charge +1 relaxed to other bonds, which is part of its change there. In HSE06's charge +5, +4, +3 and +2 the atoms that have moved or rebonded reach nearly or right across the cell, so that form may need its own periodic images. ", "HSE06": 1.59, "HISS": 2.14, "TASK": 0.74, "r²SCAN": 0.8}, {"member": "2.8 Å into the amorphous HfO₂ from interface 2, amorphous InGaZn₄O₇ over amorphous HfO₂ (at O206, which was bonded to three Hf and one Zn)", "note": "In HSE06 these two charges are never the lowest together. In HSE06 these atoms have left their sites in the clean stack, by up to 2.7 Å: in charge +5, Hf177 and O227; in charge +4 and +3, O114, O227 and O260. The energies and levels of such a charge include that rearrangement. In charge +5 the atoms ended in different forms in HSE06 and r²SCAN, so part of their difference is one of structure. In HSE06's charge +5 and +1 the stack has rebonded well beyond the defect, and an atom over 5 Å away has moved by over 1 Å. Its energy and levels include that rearrangement. A cell of twice the area moves HSE06's energy of charge +1 by +0.16 eV, so the values aren't converged to better than that. In HSE06's charge +4, +3, 0 and −1 the atoms that have moved or rebonded reach nearly or right across the cell, so that form may need its own periodic images. ", "HSE06": 1.79, "HISS": 2.27, "TASK": 0.8, "r²SCAN": 1.01}, {"member": "1.7 Å into the amorphous HfO₂ from interface 2, amorphous InGaZn₄O₇ over amorphous HfO₂ (at O108, which was bonded to three Hf)", "note": "In HSE06 these two charges are never the lowest together. In HSE06 these atoms have left their sites in the clean stack, by up to 3.8 Å: in charge +5 and +4, N264, O237 and O253; in charge +3, O237; in charge +2, N264 and O133; in charge −1, Zn45. The energies and levels of such a charge include that rearrangement. In HSE06's charge +5, +4, +3 and +2 the stack has rebonded well beyond the defect, and an atom over 5 Å away has moved by over 1 Å. Its energy and levels include that rearrangement. In HSE06's charge +5, +4, +3 and +2 the atoms that have moved or rebonded reach nearly or right across the cell, so that form may need its own periodic images. ", "HSE06": 1.88, "HISS": 2.44, "TASK": 0.96, "r²SCAN": 1.08}, {"member": "0.7 Å into the amorphous HfO₂ from interface 2, amorphous InGaZn₄O₇ over amorphous HfO₂ (at O209, which was bonded to three Hf)", "note": "In HSE06 these two charges are never the lowest together. In HSE06's charge +4 every held start rebonded, so that the defect left the site at which it was made, or spread into the glass. A level to a charge that stayed includes that rearrangement, which needn't be undone when the carrier returns. In HSE06 these atoms have left their sites in the clean stack, by up to 2.2 Å: in charge +5 and +3, N264, Zn45 and O226. The energies and levels of such a charge include that rearrangement. In HSE06's charge +2 the stack has rebonded well beyond the defect, and an atom over 5 Å away has moved by over 1 Å. Its energy and levels include that rearrangement. In HSE06's charge +3, +2 and +1 the atoms that have moved or rebonded reach nearly or right across the cell, so that form may need its own periodic images. ", "HSE06": 2.12, "HISS": 2.8, "TASK": 1.08}, {"member": "0.2 Å into the amorphous InGaZn₄O₇ from interface 2, amorphous InGaZn₄O₇ over amorphous HfO₂ (at O188, which was bonded to two Hf and one Zn)", "note": "In charge +5, +4 and −1 the atoms ended in different forms in HSE06 and r²SCAN, so part of their difference is one of structure. In HSE06's charge +4 and +3 the stack has rebonded well beyond the defect, and an atom over 5 Å away has moved by over 1 Å. Its energy and levels include that rearrangement. A cell of twice the area moves HSE06's energy of charge +2 by -0.21 eV, so the values aren't converged to better than that. In a cell of twice the area, charge +4 and +3 relaxed to other bonds, which is part of its change there. In HSE06's charge +5 the atoms that have moved or rebonded reach nearly or right across the cell, so that form may need its own periodic images. ", "HSE06": 2.66, "HISS": 3.31, "TASK": 1.76, "r²SCAN": 1.81}, {"member": "0.8 Å into the amorphous InGaZn₄O₇ from interface 2, amorphous InGaZn₄O₇ over amorphous HfO₂ (at O257, which was bonded to two Zn, one Hf and one In)", "note": "In HSE06 these two charges are never the lowest together. In HSE06 these atoms have left their sites in the clean stack, by up to 3.3 Å: in charge +5 and +3, Zn45, Zn51, O197 and O237; in charge +4, Zn45, Zn51 and O237; in charge +2, Zn45 and O237; in charge +1, O108 and O237. The energies and levels of such a charge include that rearrangement. In charge +4 and +3 the atoms ended in different forms in HSE06 and r²SCAN, so part of their difference is one of structure. In HSE06's charge +5 the stack has rebonded well beyond the defect, and an atom over 5 Å away has moved by over 1 Å. Its energy and levels include that rearrangement. A cell of twice the area moves HSE06's energy of charge +4 by +0.36 eV, so the values aren't converged to better than that. In a cell of twice the area, charge +4 relaxed to other bonds, which is part of its change there. In HSE06's charge +3 the atoms that have moved or rebonded reach nearly or right across the cell, so that form may need its own periodic images. ", "HSE06": 1.55, "HISS": 2.1, "TASK": 0.85, "r²SCAN": 0.8}, {"member": "1.9 Å into the amorphous InGaZn₄O₇ from interface 2, amorphous InGaZn₄O₇ over amorphous HfO₂ (at O249, which was bonded to two Zn, one Ga and one In)", "note": "In HSE06 these two charges are never the lowest together. In HSE06 these atoms have left their sites in the clean stack, by up to 2.7 Å: in charge +5 and +4, Ga2 and O106; in charge +3, Ga2; in charge +2 and +1, O126; in charge 0 and −1, In17. The energies and levels of such a charge include that rearrangement. In HSE06's charge +5, +4, +3, 0 and −1 the stack has rebonded well beyond the defect, and an atom over 5 Å away has moved by over 1 Å. Its energy and levels include that rearrangement. In HSE06's charge +5, +4, +3, +2, +1, 0 and −1 the atoms that have moved or rebonded reach nearly or right across the cell, so that form may need its own periodic images. ", "HSE06": 1.44, "HISS": 2.08, "TASK": 0.72, "r²SCAN": 0.64}, {"member": "2.9 Å into the amorphous InGaZn₄O₇ from interface 2, amorphous InGaZn₄O₇ over amorphous HfO₂ (at O193, which was bonded to three Zn and one Ga)", "note": "In HSE06 these two charges are never the lowest together. In HSE06 these atoms have left their sites in the clean stack, by up to 2.5 Å: in charge +5 and +1, N264 and O197; in charge +4, +3 and +2, N264. The energies and levels of such a charge include that rearrangement. In charge +3 the atoms ended in different forms in HSE06 and r²SCAN, so part of their difference is one of structure. In HSE06's charge +5, +4, +3, +2 and +1 the stack has rebonded well beyond the defect, and an atom over 5 Å away has moved by over 1 Å. Its energy and levels include that rearrangement. In a cell of twice the area, charge +4 and +3 relaxed to other bonds, which is part of its change there. In HSE06's charge +2 and +1 the atoms that have moved or rebonded reach nearly or right across the cell, so that form may need its own periodic images. ", "HSE06": 1.79, "HISS": 2.3, "TASK": 1.2, "r²SCAN": 1.03}, {"member": "4.0 Å into the amorphous InGaZn₄O₇ from interface 2, amorphous InGaZn₄O₇ over amorphous HfO₂ (at O93, which was bonded to two Zn and one Ga)", "note": "In r²SCAN charge +5 lies 0.44 eV lower, by its relaxation alone, once the defect has moved to a site nearby, which isn't counted here. In HSE06 these atoms have left their sites in the clean stack, by up to 4.6 Å: in charge +5, N264, Zn43, O106, O143, O193 and O235; in charge +4 and +3, N264, Zn43, O143, O203 and O235. The energies and levels of such a charge include that rearrangement. In charge +4 and +3 the atoms ended in different forms in HSE06 and r²SCAN, so part of their difference is one of structure. In HSE06's charge +5, +4 and +3 the stack has rebonded well beyond the defect, and an atom over 5 Å away has moved by over 1 Å. Its energy and levels include that rearrangement. In HSE06's charge +5, +4, +3, +2 and −1 the atoms that have moved or rebonded reach nearly or right across the cell, so that form may need its own periodic images. In HSE06 the far atoms' potential fits the model of charge +3 poorly, so its correction is less sure. ", "HSE06": 2.13, "HISS": 2.73, "TASK": 1.45, "r²SCAN": 1.31}, {"member": "6.5 Å into the amorphous InGaZn₄O₇ from interface 2, amorphous InGaZn₄O₇ over amorphous HfO₂ (at O102, which was bonded to two Zn, one Ga and one In)", "note": "In HSE06 these two charges are never the lowest together. In HSE06 these atoms have left their sites in the clean stack, by up to 3.2 Å: in charge +5, N264, Zn49, O100, O117 and O137; in charge +4 and +3, Zn49, O100, O117 and O137; in charge +2 and +1, Zn49, O100 and O137. The energies and levels of such a charge include that rearrangement. In charge +4 the atoms ended in different forms in HSE06 and r²SCAN, so part of their difference is one of structure. In HSE06's charge +5, +4, +3, +2 and +1 the stack has rebonded well beyond the defect, and an atom over 5 Å away has moved by over 1 Å. Its energy and levels include that rearrangement. In HSE06's charge +5, +4, +3, +2 and +1 the atoms that have moved or rebonded reach nearly or right across the cell, so that form may need its own periodic images. In HSE06 the far atoms' potential fits the model of charge +5, +4 and +3 poorly, so its correction is less sure.", "HSE06": 1.42, "HISS": 2.06, "TASK": 0.69, "r²SCAN": 0.73}]}, {"quantity": "the formation energy of charge +5, in eV, with atoms exchanged with their elements and the Fermi level at the valence edge of amorphous InGaZn₄O₇", "methods_and_checks": ["Plane-wave PAW DFT, with waves that fade out about a cutoff of 510 eV and end at 561, the one k-point (¼, ¼, ¼) and 0.01 eV of Gaussian smearing. The meta-GGA r²SCAN and the screened hybrid HSE06 each relaxed all the atoms, at a fixed lattice. Each cell is a periodic stack of 200 to 350 atoms or so, and a charge's images are corrected for in a model of layered dielectrics. Each charge has the lowest form that a search found near that site with the charge kept at the defect. Where a level lies outside the stack's gap, one of its charges is only metastable, and may lie several eV over a form that gives its carrier to the bands. A layer's band edges are calculated apart, in the same functional on a k-mesh, and lined up by the potential at its inner atoms. They are the bulk material's, and lack a thin layer's confinement, though a monolayer's are those of the lone sheet. A crystal's have r²SCAN's shift from spin–orbit coupling, which nothing else has, and a glass's lie in the tails of its bands. Against 10 measured levels of dangling bonds at Si and SiC under SiO₂, HSE06 was 0.58 eV off on average (28% of the gap). That failed our check, as it did no better between like cases than predicting no change. On Si its +1/0 levels were on average 0.31 eV too low (28%), and its 0/−1 levels 0.13 eV too high (12%). On SiC those of a C adatom over a second-layer C, which may not be the measured centre, were 2.01 eV too high (62%). Against 46 measured levels of main-group defects in bulk crystals, placed in the middle of such stacks' channels, HSE06 gave a value for 43, and was 0.13 eV off on average (7% of the gap). That missed our marks, but beat predicting no change between like cases. Against 24 measured levels of transition metals placed likewise, HSE06 was 0.18 eV off on average (13% of the gap). That passed our check. Against 9 measured levels in insulators, which are less surely assigned, HSE06 gave a value for 7, and was 0.54 eV off on average (8% of the insulator's calculated gap), mostly too low. That missed our marks, but beat predicting no change between like cases. Against 36 measured valence offsets at insulators, HSE06 was 0.73 eV off on average (36% of their size), mostly too low. That missed our marks, but beat predicting no change between like cases. HSE06's isotropic hyperfine couplings were a median of 22% from 9 measured ones. That missed our marks, but beat predicting no change between like cases."], "members": [{"member": "5.5 Å into the amorphous HfO₂ from interface 2, amorphous InGaZn₄O₇ over amorphous HfO₂ (at O72, which was bonded to four Hf)", "note": "In HSE06 these atoms have left their sites in the clean stack, by up to 2.3 Å: in charge +5, O135, Hf146, Hf181, O212 and O237; in charge +4, O135, Hf146 and O212; in charge +3 and +2, Hf146, Hf181 and O212; in charge +1, Hf181 and O212. The energies and levels of such a charge include that rearrangement. In charge +5 and +4 the atoms ended in different forms in HSE06 and r²SCAN, so part of their difference is one of structure. In HSE06's charge +5, +4, +3 and +2 the stack has rebonded well beyond the defect, and an atom over 5 Å away has moved by over 1 Å. Its energy and levels include that rearrangement. In a cell of twice the area, charge +1 relaxed to other bonds, which is part of its change there. In HSE06's charge +5, +4, +3 and +2 the atoms that have moved or rebonded reach nearly or right across the cell, so that form may need its own periodic images. ", "HSE06": -6.29, "HISS": -8.51, "r²SCAN": -1.34}, {"member": "2.8 Å into the amorphous HfO₂ from interface 2, amorphous InGaZn₄O₇ over amorphous HfO₂ (at O206, which was bonded to three Hf and one Zn)", "note": "In HSE06 these atoms have left their sites in the clean stack, by up to 2.7 Å: in charge +5, Hf177 and O227; in charge +4 and +3, O114, O227 and O260. The energies and levels of such a charge include that rearrangement. In charge +5 the atoms ended in different forms in HSE06 and r²SCAN, so part of their difference is one of structure. In HSE06's charge +5 and +1 the stack has rebonded well beyond the defect, and an atom over 5 Å away has moved by over 1 Å. Its energy and levels include that rearrangement. A cell of twice the area moves HSE06's energy of charge +1 by +0.16 eV, so the values aren't converged to better than that. In HSE06's charge +4, +3, 0 and −1 the atoms that have moved or rebonded reach nearly or right across the cell, so that form may need its own periodic images. ", "HSE06": -4.64, "HISS": -7.02, "r²SCAN": 0.1}, {"member": "1.7 Å into the amorphous HfO₂ from interface 2, amorphous InGaZn₄O₇ over amorphous HfO₂ (at O108, which was bonded to three Hf)", "note": "In HSE06 these atoms have left their sites in the clean stack, by up to 3.8 Å: in charge +5 and +4, N264, O237 and O253; in charge +3, O237; in charge +2, N264 and O133; in charge −1, Zn45. The energies and levels of such a charge include that rearrangement. In HSE06's charge +5, +4, +3 and +2 the stack has rebonded well beyond the defect, and an atom over 5 Å away has moved by over 1 Å. Its energy and levels include that rearrangement. In HSE06's charge +5, +4, +3 and +2 the atoms that have moved or rebonded reach nearly or right across the cell, so that form may need its own periodic images. ", "HSE06": -5.93, "HISS": -8.16, "r²SCAN": -1.2}, {"member": "0.7 Å into the amorphous HfO₂ from interface 2, amorphous InGaZn₄O₇ over amorphous HfO₂ (at O209, which was bonded to three Hf)", "note": "In HSE06's charge +4 every held start rebonded, so that the defect left the site at which it was made, or spread into the glass. A level to a charge that stayed includes that rearrangement, which needn't be undone when the carrier returns. In HSE06 these atoms have left their sites in the clean stack, by up to 2.2 Å: in charge +5 and +3, N264, Zn45 and O226. The energies and levels of such a charge include that rearrangement. In HSE06's charge +2 the stack has rebonded well beyond the defect, and an atom over 5 Å away has moved by over 1 Å. Its energy and levels include that rearrangement. In HSE06's charge +3, +2 and +1 the atoms that have moved or rebonded reach nearly or right across the cell, so that form may need its own periodic images. ", "HSE06": -5.13, "HISS": -7.22}, {"member": "0.2 Å into the amorphous InGaZn₄O₇ from interface 2, amorphous InGaZn₄O₇ over amorphous HfO₂ (at O188, which was bonded to two Hf and one Zn)", "note": "In charge +5, +4 and −1 the atoms ended in different forms in HSE06 and r²SCAN, so part of their difference is one of structure. In HSE06's charge +4 and +3 the stack has rebonded well beyond the defect, and an atom over 5 Å away has moved by over 1 Å. Its energy and levels include that rearrangement. A cell of twice the area moves HSE06's energy of charge +2 by -0.21 eV, so the values aren't converged to better than that. In a cell of twice the area, charge +4 and +3 relaxed to other bonds, which is part of its change there. In HSE06's charge +5 the atoms that have moved or rebonded reach nearly or right across the cell, so that form may need its own periodic images. ", "HSE06": -4.83, "HISS": -6.96, "r²SCAN": -0.01}, {"member": "0.8 Å into the amorphous InGaZn₄O₇ from interface 2, amorphous InGaZn₄O₇ over amorphous HfO₂ (at O257, which was bonded to two Zn, one Hf and one In)", "note": "In HSE06 these atoms have left their sites in the clean stack, by up to 3.3 Å: in charge +5 and +3, Zn45, Zn51, O197 and O237; in charge +4, Zn45, Zn51 and O237; in charge +2, Zn45 and O237; in charge +1, O108 and O237. The energies and levels of such a charge include that rearrangement. In charge +4 and +3 the atoms ended in different forms in HSE06 and r²SCAN, so part of their difference is one of structure. In HSE06's charge +5 the stack has rebonded well beyond the defect, and an atom over 5 Å away has moved by over 1 Å. Its energy and levels include that rearrangement. A cell of twice the area moves HSE06's energy of charge +4 by +0.36 eV, so the values aren't converged to better than that. In a cell of twice the area, charge +4 relaxed to other bonds, which is part of its change there. In HSE06's charge +3 the atoms that have moved or rebonded reach nearly or right across the cell, so that form may need its own periodic images. ", "r²SCAN": -0.3}, {"member": "1.9 Å into the amorphous InGaZn₄O₇ from interface 2, amorphous InGaZn₄O₇ over amorphous HfO₂ (at O249, which was bonded to two Zn, one Ga and one In)", "note": "In HSE06 these atoms have left their sites in the clean stack, by up to 2.7 Å: in charge +5 and +4, Ga2 and O106; in charge +3, Ga2; in charge +2 and +1, O126; in charge 0 and −1, In17. The energies and levels of such a charge include that rearrangement. In HSE06's charge +5, +4, +3, 0 and −1 the stack has rebonded well beyond the defect, and an atom over 5 Å away has moved by over 1 Å. Its energy and levels include that rearrangement. In HSE06's charge +5, +4, +3, +2, +1, 0 and −1 the atoms that have moved or rebonded reach nearly or right across the cell, so that form may need its own periodic images. ", "HSE06": -5.06, "HISS": -7.4, "r²SCAN": -0.11}, {"member": "2.9 Å into the amorphous InGaZn₄O₇ from interface 2, amorphous InGaZn₄O₇ over amorphous HfO₂ (at O193, which was bonded to three Zn and one Ga)", "note": "In HSE06 these atoms have left their sites in the clean stack, by up to 2.5 Å: in charge +5 and +1, N264 and O197; in charge +4, +3 and +2, N264. The energies and levels of such a charge include that rearrangement. In charge +3 the atoms ended in different forms in HSE06 and r²SCAN, so part of their difference is one of structure. In HSE06's charge +5, +4, +3, +2 and +1 the stack has rebonded well beyond the defect, and an atom over 5 Å away has moved by over 1 Å. Its energy and levels include that rearrangement. In a cell of twice the area, charge +4 and +3 relaxed to other bonds, which is part of its change there. In HSE06's charge +2 and +1 the atoms that have moved or rebonded reach nearly or right across the cell, so that form may need its own periodic images. ", "HSE06": -4.66, "HISS": -6.85, "r²SCAN": 0.06}, {"member": "4.0 Å into the amorphous InGaZn₄O₇ from interface 2, amorphous InGaZn₄O₇ over amorphous HfO₂ (at O93, which was bonded to two Zn and one Ga)", "note": "In r²SCAN charge +5 lies 0.44 eV lower, by its relaxation alone, once the defect has moved to a site nearby, which isn't counted here. In HSE06 these atoms have left their sites in the clean stack, by up to 4.6 Å: in charge +5, N264, Zn43, O106, O143, O193 and O235; in charge +4 and +3, N264, Zn43, O143, O203 and O235. The energies and levels of such a charge include that rearrangement. In charge +4 and +3 the atoms ended in different forms in HSE06 and r²SCAN, so part of their difference is one of structure. In HSE06's charge +5, +4 and +3 the stack has rebonded well beyond the defect, and an atom over 5 Å away has moved by over 1 Å. Its energy and levels include that rearrangement. In HSE06's charge +5, +4, +3, +2 and −1 the atoms that have moved or rebonded reach nearly or right across the cell, so that form may need its own periodic images. In HSE06 the far atoms' potential fits the model of charge +3 poorly, so its correction is less sure. ", "HISS": -6.25}, {"member": "6.5 Å into the amorphous InGaZn₄O₇ from interface 2, amorphous InGaZn₄O₇ over amorphous HfO₂ (at O102, which was bonded to two Zn, one Ga and one In)", "note": "In HSE06 these atoms have left their sites in the clean stack, by up to 3.2 Å: in charge +5, N264, Zn49, O100, O117 and O137; in charge +4 and +3, Zn49, O100, O117 and O137; in charge +2 and +1, Zn49, O100 and O137. The energies and levels of such a charge include that rearrangement. In charge +4 the atoms ended in different forms in HSE06 and r²SCAN, so part of their difference is one of structure. In HSE06's charge +5, +4, +3, +2 and +1 the stack has rebonded well beyond the defect, and an atom over 5 Å away has moved by over 1 Å. Its energy and levels include that rearrangement. In HSE06's charge +5, +4, +3, +2 and +1 the atoms that have moved or rebonded reach nearly or right across the cell, so that form may need its own periodic images. In HSE06 the far atoms' potential fits the model of charge +5, +4 and +3 poorly, so its correction is less sure.", "HSE06": -3.61, "HISS": -6.2, "r²SCAN": 1.27}]}, {"quantity": "the formation energy of charge +4, in eV, with atoms exchanged with their elements and the Fermi level at the valence edge of amorphous InGaZn₄O₇", "methods_and_checks": ["Plane-wave PAW DFT, with waves that fade out about a cutoff of 510 eV and end at 561, the one k-point (¼, ¼, ¼) and 0.01 eV of Gaussian smearing. The meta-GGA r²SCAN and the screened hybrid HSE06 each relaxed all the atoms, at a fixed lattice. Each cell is a periodic stack of 200 to 350 atoms or so, and a charge's images are corrected for in a model of layered dielectrics. Each charge has the lowest form that a search found near that site with the charge kept at the defect. Where a level lies outside the stack's gap, one of its charges is only metastable, and may lie several eV over a form that gives its carrier to the bands. A layer's band edges are calculated apart, in the same functional on a k-mesh, and lined up by the potential at its inner atoms. They are the bulk material's, and lack a thin layer's confinement, though a monolayer's are those of the lone sheet. A crystal's have r²SCAN's shift from spin–orbit coupling, which nothing else has, and a glass's lie in the tails of its bands. Against 10 measured levels of dangling bonds at Si and SiC under SiO₂, HSE06 was 0.58 eV off on average (28% of the gap). That failed our check, as it did no better between like cases than predicting no change. On Si its +1/0 levels were on average 0.31 eV too low (28%), and its 0/−1 levels 0.13 eV too high (12%). On SiC those of a C adatom over a second-layer C, which may not be the measured centre, were 2.01 eV too high (62%). Against 46 measured levels of main-group defects in bulk crystals, placed in the middle of such stacks' channels, HSE06 gave a value for 43, and was 0.13 eV off on average (7% of the gap). That missed our marks, but beat predicting no change between like cases. Against 24 measured levels of transition metals placed likewise, HSE06 was 0.18 eV off on average (13% of the gap). That passed our check. Against 9 measured levels in insulators, which are less surely assigned, HSE06 gave a value for 7, and was 0.54 eV off on average (8% of the insulator's calculated gap), mostly too low. That missed our marks, but beat predicting no change between like cases. Against 36 measured valence offsets at insulators, HSE06 was 0.73 eV off on average (36% of their size), mostly too low. That missed our marks, but beat predicting no change between like cases. HSE06's isotropic hyperfine couplings were a median of 22% from 9 measured ones. That missed our marks, but beat predicting no change between like cases."], "members": [{"member": "5.5 Å into the amorphous HfO₂ from interface 2, amorphous InGaZn₄O₇ over amorphous HfO₂ (at O72, which was bonded to four Hf)", "note": "In HSE06 these atoms have left their sites in the clean stack, by up to 2.3 Å: in charge +5, O135, Hf146, Hf181, O212 and O237; in charge +4, O135, Hf146 and O212; in charge +3 and +2, Hf146, Hf181 and O212; in charge +1, Hf181 and O212. The energies and levels of such a charge include that rearrangement. In charge +5 and +4 the atoms ended in different forms in HSE06 and r²SCAN, so part of their difference is one of structure. In HSE06's charge +5, +4, +3 and +2 the stack has rebonded well beyond the defect, and an atom over 5 Å away has moved by over 1 Å. Its energy and levels include that rearrangement. In a cell of twice the area, charge +1 relaxed to other bonds, which is part of its change there. In HSE06's charge +5, +4, +3 and +2 the atoms that have moved or rebonded reach nearly or right across the cell, so that form may need its own periodic images. ", "HSE06": -4.16, "HISS": -5.98, "r²SCAN": -0.15}, {"member": "2.8 Å into the amorphous HfO₂ from interface 2, amorphous InGaZn₄O₇ over amorphous HfO₂ (at O206, which was bonded to three Hf and one Zn)", "note": "In HSE06 these atoms have left their sites in the clean stack, by up to 2.7 Å: in charge +5, Hf177 and O227; in charge +4 and +3, O114, O227 and O260. The energies and levels of such a charge include that rearrangement. In charge +5 the atoms ended in different forms in HSE06 and r²SCAN, so part of their difference is one of structure. In HSE06's charge +5 and +1 the stack has rebonded well beyond the defect, and an atom over 5 Å away has moved by over 1 Å. Its energy and levels include that rearrangement. A cell of twice the area moves HSE06's energy of charge +1 by +0.16 eV, so the values aren't converged to better than that. In HSE06's charge +4, +3, 0 and −1 the atoms that have moved or rebonded reach nearly or right across the cell, so that form may need its own periodic images. ", "HSE06": -3.26, "HISS": -5.05, "r²SCAN": 0.55}, {"member": "1.7 Å into the amorphous HfO₂ from interface 2, amorphous InGaZn₄O₇ over amorphous HfO₂ (at O108, which was bonded to three Hf)", "note": "In HSE06 these atoms have left their sites in the clean stack, by up to 3.8 Å: in charge +5 and +4, N264, O237 and O253; in charge +3, O237; in charge +2, N264 and O133; in charge −1, Zn45. The energies and levels of such a charge include that rearrangement. In HSE06's charge +5, +4, +3 and +2 the stack has rebonded well beyond the defect, and an atom over 5 Å away has moved by over 1 Å. Its energy and levels include that rearrangement. In HSE06's charge +5, +4, +3 and +2 the atoms that have moved or rebonded reach nearly or right across the cell, so that form may need its own periodic images. ", "HSE06": -3.94, "HISS": -5.78, "r²SCAN": -0.06}, {"member": "0.7 Å into the amorphous HfO₂ from interface 2, amorphous InGaZn₄O₇ over amorphous HfO₂ (at O209, which was bonded to three Hf)", "note": "In HSE06's charge +4 every held start rebonded, so that the defect left the site at which it was made, or spread into the glass. A level to a charge that stayed includes that rearrangement, which needn't be undone when the carrier returns. In HSE06 these atoms have left their sites in the clean stack, by up to 2.2 Å: in charge +5 and +3, N264, Zn45 and O226. The energies and levels of such a charge include that rearrangement. In HSE06's charge +2 the stack has rebonded well beyond the defect, and an atom over 5 Å away has moved by over 1 Å. Its energy and levels include that rearrangement. In HSE06's charge +3, +2 and +1 the atoms that have moved or rebonded reach nearly or right across the cell, so that form may need its own periodic images. ", "HSE06": -3.46, "HISS": -5.19, "r²SCAN": 0.29}, {"member": "0.2 Å into the amorphous InGaZn₄O₇ from interface 2, amorphous InGaZn₄O₇ over amorphous HfO₂ (at O188, which was bonded to two Hf and one Zn)", "note": "In charge +5, +4 and −1 the atoms ended in different forms in HSE06 and r²SCAN, so part of their difference is one of structure. In HSE06's charge +4 and +3 the stack has rebonded well beyond the defect, and an atom over 5 Å away has moved by over 1 Å. Its energy and levels include that rearrangement. A cell of twice the area moves HSE06's energy of charge +2 by -0.21 eV, so the values aren't converged to better than that. In a cell of twice the area, charge +4 and +3 relaxed to other bonds, which is part of its change there. In HSE06's charge +5 the atoms that have moved or rebonded reach nearly or right across the cell, so that form may need its own periodic images. ", "HSE06": -3.76, "HISS": -5.6}, {"member": "0.8 Å into the amorphous InGaZn₄O₇ from interface 2, amorphous InGaZn₄O₇ over amorphous HfO₂ (at O257, which was bonded to two Zn, one Hf and one In)", "note": "In HSE06 these atoms have left their sites in the clean stack, by up to 3.3 Å: in charge +5 and +3, Zn45, Zn51, O197 and O237; in charge +4, Zn45, Zn51 and O237; in charge +2, Zn45 and O237; in charge +1, O108 and O237. The energies and levels of such a charge include that rearrangement. In charge +4 and +3 the atoms ended in different forms in HSE06 and r²SCAN, so part of their difference is one of structure. In HSE06's charge +5 the stack has rebonded well beyond the defect, and an atom over 5 Å away has moved by over 1 Å. Its energy and levels include that rearrangement. A cell of twice the area moves HSE06's energy of charge +4 by +0.36 eV, so the values aren't converged to better than that. In a cell of twice the area, charge +4 relaxed to other bonds, which is part of its change there. In HSE06's charge +3 the atoms that have moved or rebonded reach nearly or right across the cell, so that form may need its own periodic images. ", "HSE06": -4.18, "HISS": -6.1, "r²SCAN": 0.07}, {"member": "1.9 Å into the amorphous InGaZn₄O₇ from interface 2, amorphous InGaZn₄O₇ over amorphous HfO₂ (at O249, which was bonded to two Zn, one Ga and one In)", "note": "In HSE06 these atoms have left their sites in the clean stack, by up to 2.7 Å: in charge +5 and +4, Ga2 and O106; in charge +3, Ga2; in charge +2 and +1, O126; in charge 0 and −1, In17. The energies and levels of such a charge include that rearrangement. In HSE06's charge +5, +4, +3, 0 and −1 the stack has rebonded well beyond the defect, and an atom over 5 Å away has moved by over 1 Å. Its energy and levels include that rearrangement. In HSE06's charge +5, +4, +3, +2, +1, 0 and −1 the atoms that have moved or rebonded reach nearly or right across the cell, so that form may need its own periodic images. ", "HSE06": -3.71, "HISS": -5.71}, {"member": "2.9 Å into the amorphous InGaZn₄O₇ from interface 2, amorphous InGaZn₄O₇ over amorphous HfO₂ (at O193, which was bonded to three Zn and one Ga)", "note": "In HSE06 these atoms have left their sites in the clean stack, by up to 2.5 Å: in charge +5 and +1, N264 and O197; in charge +4, +3 and +2, N264. The energies and levels of such a charge include that rearrangement. In charge +3 the atoms ended in different forms in HSE06 and r²SCAN, so part of their difference is one of structure. In HSE06's charge +5, +4, +3, +2 and +1 the stack has rebonded well beyond the defect, and an atom over 5 Å away has moved by over 1 Å. Its energy and levels include that rearrangement. In a cell of twice the area, charge +4 and +3 relaxed to other bonds, which is part of its change there. In HSE06's charge +2 and +1 the atoms that have moved or rebonded reach nearly or right across the cell, so that form may need its own periodic images. ", "HSE06": -3.76, "HISS": -5.62, "r²SCAN": 0.09}, {"member": "4.0 Å into the amorphous InGaZn₄O₇ from interface 2, amorphous InGaZn₄O₇ over amorphous HfO₂ (at O93, which was bonded to two Zn and one Ga)", "note": "In r²SCAN charge +5 lies 0.44 eV lower, by its relaxation alone, once the defect has moved to a site nearby, which isn't counted here. In HSE06 these atoms have left their sites in the clean stack, by up to 4.6 Å: in charge +5, N264, Zn43, O106, O143, O193 and O235; in charge +4 and +3, N264, Zn43, O143, O203 and O235. The energies and levels of such a charge include that rearrangement. In charge +4 and +3 the atoms ended in different forms in HSE06 and r²SCAN, so part of their difference is one of structure. In HSE06's charge +5, +4 and +3 the stack has rebonded well beyond the defect, and an atom over 5 Å away has moved by over 1 Å. Its energy and levels include that rearrangement. In HSE06's charge +5, +4, +3, +2 and −1 the atoms that have moved or rebonded reach nearly or right across the cell, so that form may need its own periodic images. In HSE06 the far atoms' potential fits the model of charge +3 poorly, so its correction is less sure. ", "HSE06": -2.73, "HISS": -4.85, "r²SCAN": 1.28}, {"member": "6.5 Å into the amorphous InGaZn₄O₇ from interface 2, amorphous InGaZn₄O₇ over amorphous HfO₂ (at O102, which was bonded to two Zn, one Ga and one In)", "note": "In HSE06 these atoms have left their sites in the clean stack, by up to 3.2 Å: in charge +5, N264, Zn49, O100, O117 and O137; in charge +4 and +3, Zn49, O100, O117 and O137; in charge +2 and +1, Zn49, O100 and O137. The energies and levels of such a charge include that rearrangement. In charge +4 the atoms ended in different forms in HSE06 and r²SCAN, so part of their difference is one of structure. In HSE06's charge +5, +4, +3, +2 and +1 the stack has rebonded well beyond the defect, and an atom over 5 Å away has moved by over 1 Å. Its energy and levels include that rearrangement. In HSE06's charge +5, +4, +3, +2 and +1 the atoms that have moved or rebonded reach nearly or right across the cell, so that form may need its own periodic images. In HSE06 the far atoms' potential fits the model of charge +5, +4 and +3 poorly, so its correction is less sure.", "HSE06": -1.59, "HISS": -3.62, "r²SCAN": 2.14}]}, {"quantity": "the formation energy of charge +3, in eV, with atoms exchanged with their elements and the Fermi level at the valence edge of amorphous InGaZn₄O₇", "methods_and_checks": ["Plane-wave PAW DFT, with waves that fade out about a cutoff of 510 eV and end at 561, the one k-point (¼, ¼, ¼) and 0.01 eV of Gaussian smearing. The meta-GGA r²SCAN and the screened hybrid HSE06 each relaxed all the atoms, at a fixed lattice. Each cell is a periodic stack of 200 to 350 atoms or so, and a charge's images are corrected for in a model of layered dielectrics. Each charge has the lowest form that a search found near that site with the charge kept at the defect. Where a level lies outside the stack's gap, one of its charges is only metastable, and may lie several eV over a form that gives its carrier to the bands. A layer's band edges are calculated apart, in the same functional on a k-mesh, and lined up by the potential at its inner atoms. They are the bulk material's, and lack a thin layer's confinement, though a monolayer's are those of the lone sheet. A crystal's have r²SCAN's shift from spin–orbit coupling, which nothing else has, and a glass's lie in the tails of its bands. Against 10 measured levels of dangling bonds at Si and SiC under SiO₂, HSE06 was 0.58 eV off on average (28% of the gap). That failed our check, as it did no better between like cases than predicting no change. On Si its +1/0 levels were on average 0.31 eV too low (28%), and its 0/−1 levels 0.13 eV too high (12%). On SiC those of a C adatom over a second-layer C, which may not be the measured centre, were 2.01 eV too high (62%). Against 46 measured levels of main-group defects in bulk crystals, placed in the middle of such stacks' channels, HSE06 gave a value for 43, and was 0.13 eV off on average (7% of the gap). That missed our marks, but beat predicting no change between like cases. Against 24 measured levels of transition metals placed likewise, HSE06 was 0.18 eV off on average (13% of the gap). That passed our check. Against 9 measured levels in insulators, which are less surely assigned, HSE06 gave a value for 7, and was 0.54 eV off on average (8% of the insulator's calculated gap), mostly too low. That missed our marks, but beat predicting no change between like cases. Against 36 measured valence offsets at insulators, HSE06 was 0.73 eV off on average (36% of their size), mostly too low. That missed our marks, but beat predicting no change between like cases. HSE06's isotropic hyperfine couplings were a median of 22% from 9 measured ones. That missed our marks, but beat predicting no change between like cases."], "members": [{"member": "5.5 Å into the amorphous HfO₂ from interface 2, amorphous InGaZn₄O₇ over amorphous HfO₂ (at O72, which was bonded to four Hf)", "note": "In HSE06 these atoms have left their sites in the clean stack, by up to 2.3 Å: in charge +5, O135, Hf146, Hf181, O212 and O237; in charge +4, O135, Hf146 and O212; in charge +3 and +2, Hf146, Hf181 and O212; in charge +1, Hf181 and O212. The energies and levels of such a charge include that rearrangement. In charge +5 and +4 the atoms ended in different forms in HSE06 and r²SCAN, so part of their difference is one of structure. In HSE06's charge +5, +4, +3 and +2 the stack has rebonded well beyond the defect, and an atom over 5 Å away has moved by over 1 Å. Its energy and levels include that rearrangement. In a cell of twice the area, charge +1 relaxed to other bonds, which is part of its change there. In HSE06's charge +5, +4, +3 and +2 the atoms that have moved or rebonded reach nearly or right across the cell, so that form may need its own periodic images. ", "HSE06": -1.76, "HISS": -3.08, "r²SCAN": 1.06}, {"member": "2.8 Å into the amorphous HfO₂ from interface 2, amorphous InGaZn₄O₇ over amorphous HfO₂ (at O206, which was bonded to three Hf and one Zn)", "note": "In HSE06 these atoms have left their sites in the clean stack, by up to 2.7 Å: in charge +5, Hf177 and O227; in charge +4 and +3, O114, O227 and O260. The energies and levels of such a charge include that rearrangement. In charge +5 the atoms ended in different forms in HSE06 and r²SCAN, so part of their difference is one of structure. In HSE06's charge +5 and +1 the stack has rebonded well beyond the defect, and an atom over 5 Å away has moved by over 1 Å. Its energy and levels include that rearrangement. A cell of twice the area moves HSE06's energy of charge +1 by +0.16 eV, so the values aren't converged to better than that. In HSE06's charge +4, +3, 0 and −1 the atoms that have moved or rebonded reach nearly or right across the cell, so that form may need its own periodic images. ", "HSE06": -1.31, "HISS": -2.6, "r²SCAN": 1.64}, {"member": "1.7 Å into the amorphous HfO₂ from interface 2, amorphous InGaZn₄O₇ over amorphous HfO₂ (at O108, which was bonded to three Hf)", "note": "In HSE06 these atoms have left their sites in the clean stack, by up to 3.8 Å: in charge +5 and +4, N264, O237 and O253; in charge +3, O237; in charge +2, N264 and O133; in charge −1, Zn45. The energies and levels of such a charge include that rearrangement. In HSE06's charge +5, +4, +3 and +2 the stack has rebonded well beyond the defect, and an atom over 5 Å away has moved by over 1 Å. Its energy and levels include that rearrangement. In HSE06's charge +5, +4, +3 and +2 the atoms that have moved or rebonded reach nearly or right across the cell, so that form may need its own periodic images. ", "HSE06": -0.89, "HISS": -2.11, "r²SCAN": 2.01}, {"member": "0.7 Å into the amorphous HfO₂ from interface 2, amorphous InGaZn₄O₇ over amorphous HfO₂ (at O209, which was bonded to three Hf)", "note": "In HSE06's charge +4 every held start rebonded, so that the defect left the site at which it was made, or spread into the glass. A level to a charge that stayed includes that rearrangement, which needn't be undone when the carrier returns. In HSE06 these atoms have left their sites in the clean stack, by up to 2.2 Å: in charge +5 and +3, N264, Zn45 and O226. The energies and levels of such a charge include that rearrangement. In HSE06's charge +2 the stack has rebonded well beyond the defect, and an atom over 5 Å away has moved by over 1 Å. Its energy and levels include that rearrangement. In HSE06's charge +3, +2 and +1 the atoms that have moved or rebonded reach nearly or right across the cell, so that form may need its own periodic images. ", "HSE06": -1.04, "HISS": -2.24}, {"member": "0.2 Å into the amorphous InGaZn₄O₇ from interface 2, amorphous InGaZn₄O₇ over amorphous HfO₂ (at O188, which was bonded to two Hf and one Zn)", "note": "In charge +5, +4 and −1 the atoms ended in different forms in HSE06 and r²SCAN, so part of their difference is one of structure. In HSE06's charge +4 and +3 the stack has rebonded well beyond the defect, and an atom over 5 Å away has moved by over 1 Å. Its energy and levels include that rearrangement. A cell of twice the area moves HSE06's energy of charge +2 by -0.21 eV, so the values aren't converged to better than that. In a cell of twice the area, charge +4 and +3 relaxed to other bonds, which is part of its change there. In HSE06's charge +5 the atoms that have moved or rebonded reach nearly or right across the cell, so that form may need its own periodic images. ", "HSE06": -1.81, "HISS": -3.13, "r²SCAN": 1.18}, {"member": "0.8 Å into the amorphous InGaZn₄O₇ from interface 2, amorphous InGaZn₄O₇ over amorphous HfO₂ (at O257, which was bonded to two Zn, one Hf and one In)", "note": "In HSE06 these atoms have left their sites in the clean stack, by up to 3.3 Å: in charge +5 and +3, Zn45, Zn51, O197 and O237; in charge +4, Zn45, Zn51 and O237; in charge +2, Zn45 and O237; in charge +1, O108 and O237. The energies and levels of such a charge include that rearrangement. In charge +4 and +3 the atoms ended in different forms in HSE06 and r²SCAN, so part of their difference is one of structure. In HSE06's charge +5 the stack has rebonded well beyond the defect, and an atom over 5 Å away has moved by over 1 Å. Its energy and levels include that rearrangement. A cell of twice the area moves HSE06's energy of charge +4 by +0.36 eV, so the values aren't converged to better than that. In a cell of twice the area, charge +4 relaxed to other bonds, which is part of its change there. In HSE06's charge +3 the atoms that have moved or rebonded reach nearly or right across the cell, so that form may need its own periodic images. ", "HSE06": -1.66, "HISS": -2.88, "r²SCAN": 1.28}, {"member": "1.9 Å into the amorphous InGaZn₄O₇ from interface 2, amorphous InGaZn₄O₇ over amorphous HfO₂ (at O249, which was bonded to two Zn, one Ga and one In)", "note": "In HSE06 these atoms have left their sites in the clean stack, by up to 2.7 Å: in charge +5 and +4, Ga2 and O106; in charge +3, Ga2; in charge +2 and +1, O126; in charge 0 and −1, In17. The energies and levels of such a charge include that rearrangement. In HSE06's charge +5, +4, +3, 0 and −1 the stack has rebonded well beyond the defect, and an atom over 5 Å away has moved by over 1 Å. Its energy and levels include that rearrangement. In HSE06's charge +5, +4, +3, +2, +1, 0 and −1 the atoms that have moved or rebonded reach nearly or right across the cell, so that form may need its own periodic images. ", "HSE06": -1.17, "HISS": -2.44, "r²SCAN": 1.78}, {"member": "2.9 Å into the amorphous InGaZn₄O₇ from interface 2, amorphous InGaZn₄O₇ over amorphous HfO₂ (at O193, which was bonded to three Zn and one Ga)", "note": "In HSE06 these atoms have left their sites in the clean stack, by up to 2.5 Å: in charge +5 and +1, N264 and O197; in charge +4, +3 and +2, N264. The energies and levels of such a charge include that rearrangement. In charge +3 the atoms ended in different forms in HSE06 and r²SCAN, so part of their difference is one of structure. In HSE06's charge +5, +4, +3, +2 and +1 the stack has rebonded well beyond the defect, and an atom over 5 Å away has moved by over 1 Å. Its energy and levels include that rearrangement. In a cell of twice the area, charge +4 and +3 relaxed to other bonds, which is part of its change there. In HSE06's charge +2 and +1 the atoms that have moved or rebonded reach nearly or right across the cell, so that form may need its own periodic images. ", "HSE06": -1.85, "HISS": -3.21, "r²SCAN": 1.14}, {"member": "4.0 Å into the amorphous InGaZn₄O₇ from interface 2, amorphous InGaZn₄O₇ over amorphous HfO₂ (at O93, which was bonded to two Zn and one Ga)", "note": "In r²SCAN charge +5 lies 0.44 eV lower, by its relaxation alone, once the defect has moved to a site nearby, which isn't counted here. In HSE06 these atoms have left their sites in the clean stack, by up to 4.6 Å: in charge +5, N264, Zn43, O106, O143, O193 and O235; in charge +4 and +3, N264, Zn43, O143, O203 and O235. The energies and levels of such a charge include that rearrangement. In charge +4 and +3 the atoms ended in different forms in HSE06 and r²SCAN, so part of their difference is one of structure. In HSE06's charge +5, +4 and +3 the stack has rebonded well beyond the defect, and an atom over 5 Å away has moved by over 1 Å. Its energy and levels include that rearrangement. In HSE06's charge +5, +4, +3, +2 and −1 the atoms that have moved or rebonded reach nearly or right across the cell, so that form may need its own periodic images. In HSE06 the far atoms' potential fits the model of charge +3 poorly, so its correction is less sure. ", "HSE06": -0.63, "HISS": -2.23, "r²SCAN": 2.32}, {"member": "6.5 Å into the amorphous InGaZn₄O₇ from interface 2, amorphous InGaZn₄O₇ over amorphous HfO₂ (at O102, which was bonded to two Zn, one Ga and one In)", "note": "In HSE06 these atoms have left their sites in the clean stack, by up to 3.2 Å: in charge +5, N264, Zn49, O100, O117 and O137; in charge +4 and +3, Zn49, O100, O117 and O137; in charge +2 and +1, Zn49, O100 and O137. The energies and levels of such a charge include that rearrangement. In charge +4 the atoms ended in different forms in HSE06 and r²SCAN, so part of their difference is one of structure. In HSE06's charge +5, +4, +3, +2 and +1 the stack has rebonded well beyond the defect, and an atom over 5 Å away has moved by over 1 Å. Its energy and levels include that rearrangement. In HSE06's charge +5, +4, +3, +2 and +1 the atoms that have moved or rebonded reach nearly or right across the cell, so that form may need its own periodic images. In HSE06 the far atoms' potential fits the model of charge +5, +4 and +3 poorly, so its correction is less sure.", "HSE06": -0.09, "HISS": -1.59, "r²SCAN": 2.71}]}, {"quantity": "the formation energy of charge +2, in eV, with atoms exchanged with their elements and the Fermi level at the valence edge of amorphous InGaZn₄O₇", "methods_and_checks": ["Plane-wave PAW DFT, with waves that fade out about a cutoff of 510 eV and end at 561, the one k-point (¼, ¼, ¼) and 0.01 eV of Gaussian smearing. The meta-GGA r²SCAN and the screened hybrid HSE06 each relaxed all the atoms, at a fixed lattice. Each cell is a periodic stack of 200 to 350 atoms or so, and a charge's images are corrected for in a model of layered dielectrics. Each charge has the lowest form that a search found near that site with the charge kept at the defect. Where a level lies outside the stack's gap, one of its charges is only metastable, and may lie several eV over a form that gives its carrier to the bands. A layer's band edges are calculated apart, in the same functional on a k-mesh, and lined up by the potential at its inner atoms. They are the bulk material's, and lack a thin layer's confinement, though a monolayer's are those of the lone sheet. A crystal's have r²SCAN's shift from spin–orbit coupling, which nothing else has, and a glass's lie in the tails of its bands. Against 10 measured levels of dangling bonds at Si and SiC under SiO₂, HSE06 was 0.58 eV off on average (28% of the gap). That failed our check, as it did no better between like cases than predicting no change. On Si its +1/0 levels were on average 0.31 eV too low (28%), and its 0/−1 levels 0.13 eV too high (12%). On SiC those of a C adatom over a second-layer C, which may not be the measured centre, were 2.01 eV too high (62%). Against 46 measured levels of main-group defects in bulk crystals, placed in the middle of such stacks' channels, HSE06 gave a value for 43, and was 0.13 eV off on average (7% of the gap). That missed our marks, but beat predicting no change between like cases. Against 24 measured levels of transition metals placed likewise, HSE06 was 0.18 eV off on average (13% of the gap). That passed our check. Against 9 measured levels in insulators, which are less surely assigned, HSE06 gave a value for 7, and was 0.54 eV off on average (8% of the insulator's calculated gap), mostly too low. That missed our marks, but beat predicting no change between like cases. Against 36 measured valence offsets at insulators, HSE06 was 0.73 eV off on average (36% of their size), mostly too low. That missed our marks, but beat predicting no change between like cases. HSE06's isotropic hyperfine couplings were a median of 22% from 9 measured ones. That missed our marks, but beat predicting no change between like cases."], "members": [{"member": "5.5 Å into the amorphous HfO₂ from interface 2, amorphous InGaZn₄O₇ over amorphous HfO₂ (at O72, which was bonded to four Hf)", "note": "In HSE06 these atoms have left their sites in the clean stack, by up to 2.3 Å: in charge +5, O135, Hf146, Hf181, O212 and O237; in charge +4, O135, Hf146 and O212; in charge +3 and +2, Hf146, Hf181 and O212; in charge +1, Hf181 and O212. The energies and levels of such a charge include that rearrangement. In charge +5 and +4 the atoms ended in different forms in HSE06 and r²SCAN, so part of their difference is one of structure. In HSE06's charge +5, +4, +3 and +2 the stack has rebonded well beyond the defect, and an atom over 5 Å away has moved by over 1 Å. Its energy and levels include that rearrangement. In a cell of twice the area, charge +1 relaxed to other bonds, which is part of its change there. In HSE06's charge +5, +4, +3 and +2 the atoms that have moved or rebonded reach nearly or right across the cell, so that form may need its own periodic images. ", "HISS": -0.4, "r²SCAN": 2.33}, {"member": "2.8 Å into the amorphous HfO₂ from interface 2, amorphous InGaZn₄O₇ over amorphous HfO₂ (at O206, which was bonded to three Hf and one Zn)", "note": "In HSE06 these atoms have left their sites in the clean stack, by up to 2.7 Å: in charge +5, Hf177 and O227; in charge +4 and +3, O114, O227 and O260. The energies and levels of such a charge include that rearrangement. In charge +5 the atoms ended in different forms in HSE06 and r²SCAN, so part of their difference is one of structure. In HSE06's charge +5 and +1 the stack has rebonded well beyond the defect, and an atom over 5 Å away has moved by over 1 Å. Its energy and levels include that rearrangement. A cell of twice the area moves HSE06's energy of charge +1 by +0.16 eV, so the values aren't converged to better than that. In HSE06's charge +4, +3, 0 and −1 the atoms that have moved or rebonded reach nearly or right across the cell, so that form may need its own periodic images. ", "HSE06": 0.69, "HISS": -0.15, "r²SCAN": 2.67}, {"member": "1.7 Å into the amorphous HfO₂ from interface 2, amorphous InGaZn₄O₇ over amorphous HfO₂ (at O108, which was bonded to three Hf)", "note": "In HSE06 these atoms have left their sites in the clean stack, by up to 3.8 Å: in charge +5 and +4, N264, O237 and O253; in charge +3, O237; in charge +2, N264 and O133; in charge −1, Zn45. The energies and levels of such a charge include that rearrangement. In HSE06's charge +5, +4, +3 and +2 the stack has rebonded well beyond the defect, and an atom over 5 Å away has moved by over 1 Å. Its energy and levels include that rearrangement. In HSE06's charge +5, +4, +3 and +2 the atoms that have moved or rebonded reach nearly or right across the cell, so that form may need its own periodic images. ", "HSE06": 1.01, "HISS": 0.36, "r²SCAN": 2.84}, {"member": "0.7 Å into the amorphous HfO₂ from interface 2, amorphous InGaZn₄O₇ over amorphous HfO₂ (at O209, which was bonded to three Hf)", "note": "In HSE06's charge +4 every held start rebonded, so that the defect left the site at which it was made, or spread into the glass. A level to a charge that stayed includes that rearrangement, which needn't be undone when the carrier returns. In HSE06 these atoms have left their sites in the clean stack, by up to 2.2 Å: in charge +5 and +3, N264, Zn45 and O226. The energies and levels of such a charge include that rearrangement. In HSE06's charge +2 the stack has rebonded well beyond the defect, and an atom over 5 Å away has moved by over 1 Å. Its energy and levels include that rearrangement. In HSE06's charge +3, +2 and +1 the atoms that have moved or rebonded reach nearly or right across the cell, so that form may need its own periodic images. ", "HSE06": 0.83, "HISS": -0.01, "r²SCAN": 2.77}, {"member": "0.2 Å into the amorphous InGaZn₄O₇ from interface 2, amorphous InGaZn₄O₇ over amorphous HfO₂ (at O188, which was bonded to two Hf and one Zn)", "note": "In charge +5, +4 and −1 the atoms ended in different forms in HSE06 and r²SCAN, so part of their difference is one of structure. In HSE06's charge +4 and +3 the stack has rebonded well beyond the defect, and an atom over 5 Å away has moved by over 1 Å. Its energy and levels include that rearrangement. A cell of twice the area moves HSE06's energy of charge +2 by -0.21 eV, so the values aren't converged to better than that. In a cell of twice the area, charge +4 and +3 relaxed to other bonds, which is part of its change there. In HSE06's charge +5 the atoms that have moved or rebonded reach nearly or right across the cell, so that form may need its own periodic images. ", "HSE06": 0.78, "HISS": 0.04, "r²SCAN": 2.65}, {"member": "0.8 Å into the amorphous InGaZn₄O₇ from interface 2, amorphous InGaZn₄O₇ over amorphous HfO₂ (at O257, which was bonded to two Zn, one Hf and one In)", "note": "In HSE06 these atoms have left their sites in the clean stack, by up to 3.3 Å: in charge +5 and +3, Zn45, Zn51, O197 and O237; in charge +4, Zn45, Zn51 and O237; in charge +2, Zn45 and O237; in charge +1, O108 and O237. The energies and levels of such a charge include that rearrangement. In charge +4 and +3 the atoms ended in different forms in HSE06 and r²SCAN, so part of their difference is one of structure. In HSE06's charge +5 the stack has rebonded well beyond the defect, and an atom over 5 Å away has moved by over 1 Å. Its energy and levels include that rearrangement. A cell of twice the area moves HSE06's energy of charge +4 by +0.36 eV, so the values aren't converged to better than that. In a cell of twice the area, charge +4 relaxed to other bonds, which is part of its change there. In HSE06's charge +3 the atoms that have moved or rebonded reach nearly or right across the cell, so that form may need its own periodic images. ", "HISS": -0.71, "r²SCAN": 2.2}, {"member": "1.9 Å into the amorphous InGaZn₄O₇ from interface 2, amorphous InGaZn₄O₇ over amorphous HfO₂ (at O249, which was bonded to two Zn, one Ga and one In)", "note": "In HSE06 these atoms have left their sites in the clean stack, by up to 2.7 Å: in charge +5 and +4, Ga2 and O106; in charge +3, Ga2; in charge +2 and +1, O126; in charge 0 and −1, In17. The energies and levels of such a charge include that rearrangement. In HSE06's charge +5, +4, +3, 0 and −1 the stack has rebonded well beyond the defect, and an atom over 5 Å away has moved by over 1 Å. Its energy and levels include that rearrangement. In HSE06's charge +5, +4, +3, +2, +1, 0 and −1 the atoms that have moved or rebonded reach nearly or right across the cell, so that form may need its own periodic images. ", "HSE06": 1.94, "HISS": 1.18, "r²SCAN": 3.81}, {"member": "2.9 Å into the amorphous InGaZn₄O₇ from interface 2, amorphous InGaZn₄O₇ over amorphous HfO₂ (at O193, which was bonded to three Zn and one Ga)", "note": "In HSE06 these atoms have left their sites in the clean stack, by up to 2.5 Å: in charge +5 and +1, N264 and O197; in charge +4, +3 and +2, N264. The energies and levels of such a charge include that rearrangement. In charge +3 the atoms ended in different forms in HSE06 and r²SCAN, so part of their difference is one of structure. In HSE06's charge +5, +4, +3, +2 and +1 the stack has rebonded well beyond the defect, and an atom over 5 Å away has moved by over 1 Å. Its energy and levels include that rearrangement. In a cell of twice the area, charge +4 and +3 relaxed to other bonds, which is part of its change there. In HSE06's charge +2 and +1 the atoms that have moved or rebonded reach nearly or right across the cell, so that form may need its own periodic images. ", "HSE06": 0.45, "HISS": -0.39, "r²SCAN": 2.35}, {"member": "4.0 Å into the amorphous InGaZn₄O₇ from interface 2, amorphous InGaZn₄O₇ over amorphous HfO₂ (at O93, which was bonded to two Zn and one Ga)", "note": "In r²SCAN charge +5 lies 0.44 eV lower, by its relaxation alone, once the defect has moved to a site nearby, which isn't counted here. In HSE06 these atoms have left their sites in the clean stack, by up to 4.6 Å: in charge +5, N264, Zn43, O106, O143, O193 and O235; in charge +4 and +3, N264, Zn43, O143, O203 and O235. The energies and levels of such a charge include that rearrangement. In charge +4 and +3 the atoms ended in different forms in HSE06 and r²SCAN, so part of their difference is one of structure. In HSE06's charge +5, +4 and +3 the stack has rebonded well beyond the defect, and an atom over 5 Å away has moved by over 1 Å. Its energy and levels include that rearrangement. In HSE06's charge +5, +4, +3, +2 and −1 the atoms that have moved or rebonded reach nearly or right across the cell, so that form may need its own periodic images. In HSE06 the far atoms' potential fits the model of charge +3 poorly, so its correction is less sure. ", "HSE06": 0.57, "HISS": -0.35, "r²SCAN": 2.55}, {"member": "6.5 Å into the amorphous InGaZn₄O₇ from interface 2, amorphous InGaZn₄O₇ over amorphous HfO₂ (at O102, which was bonded to two Zn, one Ga and one In)", "note": "In HSE06 these atoms have left their sites in the clean stack, by up to 3.2 Å: in charge +5, N264, Zn49, O100, O117 and O137; in charge +4 and +3, Zn49, O100, O117 and O137; in charge +2 and +1, Zn49, O100 and O137. The energies and levels of such a charge include that rearrangement. In charge +4 the atoms ended in different forms in HSE06 and r²SCAN, so part of their difference is one of structure. In HSE06's charge +5, +4, +3, +2 and +1 the stack has rebonded well beyond the defect, and an atom over 5 Å away has moved by over 1 Å. Its energy and levels include that rearrangement. In HSE06's charge +5, +4, +3, +2 and +1 the atoms that have moved or rebonded reach nearly or right across the cell, so that form may need its own periodic images. In HSE06 the far atoms' potential fits the model of charge +5, +4 and +3 poorly, so its correction is less sure.", "HSE06": 1.2, "HISS": 0.01, "r²SCAN": 3.3}]}, {"quantity": "the formation energy of charge +1, in eV, with atoms exchanged with their elements and the Fermi level at the valence edge of amorphous InGaZn₄O₇", "methods_and_checks": ["Plane-wave PAW DFT, with waves that fade out about a cutoff of 510 eV and end at 561, the one k-point (¼, ¼, ¼) and 0.01 eV of Gaussian smearing. The meta-GGA r²SCAN and the screened hybrid HSE06 each relaxed all the atoms, at a fixed lattice. Each cell is a periodic stack of 200 to 350 atoms or so, and a charge's images are corrected for in a model of layered dielectrics. Each charge has the lowest form that a search found near that site with the charge kept at the defect. Where a level lies outside the stack's gap, one of its charges is only metastable, and may lie several eV over a form that gives its carrier to the bands. A layer's band edges are calculated apart, in the same functional on a k-mesh, and lined up by the potential at its inner atoms. They are the bulk material's, and lack a thin layer's confinement, though a monolayer's are those of the lone sheet. A crystal's have r²SCAN's shift from spin–orbit coupling, which nothing else has, and a glass's lie in the tails of its bands. Against 10 measured levels of dangling bonds at Si and SiC under SiO₂, HSE06 was 0.58 eV off on average (28% of the gap). That failed our check, as it did no better between like cases than predicting no change. On Si its +1/0 levels were on average 0.31 eV too low (28%), and its 0/−1 levels 0.13 eV too high (12%). On SiC those of a C adatom over a second-layer C, which may not be the measured centre, were 2.01 eV too high (62%). Against 46 measured levels of main-group defects in bulk crystals, placed in the middle of such stacks' channels, HSE06 gave a value for 43, and was 0.13 eV off on average (7% of the gap). That missed our marks, but beat predicting no change between like cases. Against 24 measured levels of transition metals placed likewise, HSE06 was 0.18 eV off on average (13% of the gap). That passed our check. Against 9 measured levels in insulators, which are less surely assigned, HSE06 gave a value for 7, and was 0.54 eV off on average (8% of the insulator's calculated gap), mostly too low. That missed our marks, but beat predicting no change between like cases. Against 36 measured valence offsets at insulators, HSE06 was 0.73 eV off on average (36% of their size), mostly too low. That missed our marks, but beat predicting no change between like cases. HSE06's isotropic hyperfine couplings were a median of 22% from 9 measured ones. That missed our marks, but beat predicting no change between like cases."], "members": [{"member": "5.5 Å into the amorphous HfO₂ from interface 2, amorphous InGaZn₄O₇ over amorphous HfO₂ (at O72, which was bonded to four Hf)", "note": "In HSE06 these atoms have left their sites in the clean stack, by up to 2.3 Å: in charge +5, O135, Hf146, Hf181, O212 and O237; in charge +4, O135, Hf146 and O212; in charge +3 and +2, Hf146, Hf181 and O212; in charge +1, Hf181 and O212. The energies and levels of such a charge include that rearrangement. In charge +5 and +4 the atoms ended in different forms in HSE06 and r²SCAN, so part of their difference is one of structure. In HSE06's charge +5, +4, +3 and +2 the stack has rebonded well beyond the defect, and an atom over 5 Å away has moved by over 1 Å. Its energy and levels include that rearrangement. In a cell of twice the area, charge +1 relaxed to other bonds, which is part of its change there. In HSE06's charge +5, +4, +3 and +2 the atoms that have moved or rebonded reach nearly or right across the cell, so that form may need its own periodic images. ", "HSE06": 2.95, "HISS": 2.67, "r²SCAN": 3.97}, {"member": "2.8 Å into the amorphous HfO₂ from interface 2, amorphous InGaZn₄O₇ over amorphous HfO₂ (at O206, which was bonded to three Hf and one Zn)", "note": "In HSE06 these atoms have left their sites in the clean stack, by up to 2.7 Å: in charge +5, Hf177 and O227; in charge +4 and +3, O114, O227 and O260. The energies and levels of such a charge include that rearrangement. In charge +5 the atoms ended in different forms in HSE06 and r²SCAN, so part of their difference is one of structure. In HSE06's charge +5 and +1 the stack has rebonded well beyond the defect, and an atom over 5 Å away has moved by over 1 Å. Its energy and levels include that rearrangement. A cell of twice the area moves HSE06's energy of charge +1 by +0.16 eV, so the values aren't converged to better than that. In HSE06's charge +4, +3, 0 and −1 the atoms that have moved or rebonded reach nearly or right across the cell, so that form may need its own periodic images. ", "HSE06": 2.64, "HISS": 2.43, "r²SCAN": 3.66}, {"member": "1.7 Å into the amorphous HfO₂ from interface 2, amorphous InGaZn₄O₇ over amorphous HfO₂ (at O108, which was bonded to three Hf)", "note": "In HSE06 these atoms have left their sites in the clean stack, by up to 3.8 Å: in charge +5 and +4, N264, O237 and O253; in charge +3, O237; in charge +2, N264 and O133; in charge −1, Zn45. The energies and levels of such a charge include that rearrangement. In HSE06's charge +5, +4, +3 and +2 the stack has rebonded well beyond the defect, and an atom over 5 Å away has moved by over 1 Å. Its energy and levels include that rearrangement. In HSE06's charge +5, +4, +3 and +2 the atoms that have moved or rebonded reach nearly or right across the cell, so that form may need its own periodic images. ", "HSE06": 2.72, "HISS": 2.47, "r²SCAN": 3.73}, {"member": "0.7 Å into the amorphous HfO₂ from interface 2, amorphous InGaZn₄O₇ over amorphous HfO₂ (at O209, which was bonded to three Hf)", "note": "In HSE06's charge +4 every held start rebonded, so that the defect left the site at which it was made, or spread into the glass. A level to a charge that stayed includes that rearrangement, which needn't be undone when the carrier returns. In HSE06 these atoms have left their sites in the clean stack, by up to 2.2 Å: in charge +5 and +3, N264, Zn45 and O226. The energies and levels of such a charge include that rearrangement. In HSE06's charge +2 the stack has rebonded well beyond the defect, and an atom over 5 Å away has moved by over 1 Å. Its energy and levels include that rearrangement. In HSE06's charge +3, +2 and +1 the atoms that have moved or rebonded reach nearly or right across the cell, so that form may need its own periodic images. ", "HSE06": 2.86, "HISS": 2.82, "r²SCAN": 3.79}, {"member": "0.2 Å into the amorphous InGaZn₄O₇ from interface 2, amorphous InGaZn₄O₇ over amorphous HfO₂ (at O188, which was bonded to two Hf and one Zn)", "note": "In charge +5, +4 and −1 the atoms ended in different forms in HSE06 and r²SCAN, so part of their difference is one of structure. In HSE06's charge +4 and +3 the stack has rebonded well beyond the defect, and an atom over 5 Å away has moved by over 1 Å. Its energy and levels include that rearrangement. A cell of twice the area moves HSE06's energy of charge +2 by -0.21 eV, so the values aren't converged to better than that. In a cell of twice the area, charge +4 and +3 relaxed to other bonds, which is part of its change there. In HSE06's charge +5 the atoms that have moved or rebonded reach nearly or right across the cell, so that form may need its own periodic images. ", "HSE06": 2.74, "HISS": 2.51, "r²SCAN": 3.72}, {"member": "0.8 Å into the amorphous InGaZn₄O₇ from interface 2, amorphous InGaZn₄O₇ over amorphous HfO₂ (at O257, which was bonded to two Zn, one Hf and one In)", "note": "In HSE06 these atoms have left their sites in the clean stack, by up to 3.3 Å: in charge +5 and +3, Zn45, Zn51, O197 and O237; in charge +4, Zn45, Zn51 and O237; in charge +2, Zn45 and O237; in charge +1, O108 and O237. The energies and levels of such a charge include that rearrangement. In charge +4 and +3 the atoms ended in different forms in HSE06 and r²SCAN, so part of their difference is one of structure. In HSE06's charge +5 the stack has rebonded well beyond the defect, and an atom over 5 Å away has moved by over 1 Å. Its energy and levels include that rearrangement. A cell of twice the area moves HSE06's energy of charge +4 by +0.36 eV, so the values aren't converged to better than that. In a cell of twice the area, charge +4 relaxed to other bonds, which is part of its change there. In HSE06's charge +3 the atoms that have moved or rebonded reach nearly or right across the cell, so that form may need its own periodic images. ", "HSE06": 2.46, "HISS": 2.14, "r²SCAN": 3.5}, {"member": "1.9 Å into the amorphous InGaZn₄O₇ from interface 2, amorphous InGaZn₄O₇ over amorphous HfO₂ (at O249, which was bonded to two Zn, one Ga and one In)", "note": "In HSE06 these atoms have left their sites in the clean stack, by up to 2.7 Å: in charge +5 and +4, Ga2 and O106; in charge +3, Ga2; in charge +2 and +1, O126; in charge 0 and −1, In17. The energies and levels of such a charge include that rearrangement. In HSE06's charge +5, +4, +3, 0 and −1 the stack has rebonded well beyond the defect, and an atom over 5 Å away has moved by over 1 Å. Its energy and levels include that rearrangement. In HSE06's charge +5, +4, +3, +2, +1, 0 and −1 the atoms that have moved or rebonded reach nearly or right across the cell, so that form may need its own periodic images. ", "HSE06": 3.32, "HISS": 3.1, "r²SCAN": 4.3}, {"member": "2.9 Å into the amorphous InGaZn₄O₇ from interface 2, amorphous InGaZn₄O₇ over amorphous HfO₂ (at O193, which was bonded to three Zn and one Ga)", "note": "In HSE06 these atoms have left their sites in the clean stack, by up to 2.5 Å: in charge +5 and +1, N264 and O197; in charge +4, +3 and +2, N264. The energies and levels of such a charge include that rearrangement. In charge +3 the atoms ended in different forms in HSE06 and r²SCAN, so part of their difference is one of structure. In HSE06's charge +5, +4, +3, +2 and +1 the stack has rebonded well beyond the defect, and an atom over 5 Å away has moved by over 1 Å. Its energy and levels include that rearrangement. In a cell of twice the area, charge +4 and +3 relaxed to other bonds, which is part of its change there. In HSE06's charge +2 and +1 the atoms that have moved or rebonded reach nearly or right across the cell, so that form may need its own periodic images. ", "HSE06": 2.49, "HISS": 2.31, "r²SCAN": 3.41}, {"member": "4.0 Å into the amorphous InGaZn₄O₇ from interface 2, amorphous InGaZn₄O₇ over amorphous HfO₂ (at O93, which was bonded to two Zn and one Ga)", "note": "In r²SCAN charge +5 lies 0.44 eV lower, by its relaxation alone, once the defect has moved to a site nearby, which isn't counted here. In HSE06 these atoms have left their sites in the clean stack, by up to 4.6 Å: in charge +5, N264, Zn43, O106, O143, O193 and O235; in charge +4 and +3, N264, Zn43, O143, O203 and O235. The energies and levels of such a charge include that rearrangement. In charge +4 and +3 the atoms ended in different forms in HSE06 and r²SCAN, so part of their difference is one of structure. In HSE06's charge +5, +4 and +3 the stack has rebonded well beyond the defect, and an atom over 5 Å away has moved by over 1 Å. Its energy and levels include that rearrangement. In HSE06's charge +5, +4, +3, +2 and −1 the atoms that have moved or rebonded reach nearly or right across the cell, so that form may need its own periodic images. In HSE06 the far atoms' potential fits the model of charge +3 poorly, so its correction is less sure. ", "HSE06": 2.69, "HISS": 2.42, "r²SCAN": 3.71}, {"member": "6.5 Å into the amorphous InGaZn₄O₇ from interface 2, amorphous InGaZn₄O₇ over amorphous HfO₂ (at O102, which was bonded to two Zn, one Ga and one In)", "note": "In HSE06 these atoms have left their sites in the clean stack, by up to 3.2 Å: in charge +5, N264, Zn49, O100, O117 and O137; in charge +4 and +3, Zn49, O100, O117 and O137; in charge +2 and +1, Zn49, O100 and O137. The energies and levels of such a charge include that rearrangement. In charge +4 the atoms ended in different forms in HSE06 and r²SCAN, so part of their difference is one of structure. In HSE06's charge +5, +4, +3, +2 and +1 the stack has rebonded well beyond the defect, and an atom over 5 Å away has moved by over 1 Å. Its energy and levels include that rearrangement. In HSE06's charge +5, +4, +3, +2 and +1 the atoms that have moved or rebonded reach nearly or right across the cell, so that form may need its own periodic images. In HSE06 the far atoms' potential fits the model of charge +5, +4 and +3 poorly, so its correction is less sure.", "HSE06": 3.19, "HISS": 2.54, "r²SCAN": 4.43}], "agreement": {"margin": 0.05, "all methods": {"on_each_member's_sign": {"agree": 10, "disagree": 0}, "on_each_pair's_order": {"agree": 34, "disagree": 5, "too_close_to_tell": 6}}, "HISS against HSE06": {"on_each_member's_sign": {"agree": 10, "disagree": 0}, "on_each_pair's_order": {"agree": 35, "disagree": 3, "too_close_to_tell": 7}, "mean_difference": -0.265, "mean_absolute_difference_as_percent_of_the_mean_size": 9.4, "mean_absolute_difference_in_changes_between_members_as_percent_of_their_mean_size": 47.5}, "r²SCAN against HSE06": {"on_each_member's_sign": {"agree": 10, "disagree": 0}, "on_each_pair's_order": {"agree": 39, "disagree": 1, "too_close_to_tell": 5}, "mean_difference": 1.02, "mean_absolute_difference_as_percent_of_the_mean_size": 36.2, "mean_absolute_difference_in_changes_between_members_as_percent_of_their_mean_size": 27.0}}}, {"quantity": "the formation energy of charge 0, in eV, with atoms exchanged with their elements", "methods_and_checks": ["Plane-wave PAW DFT, with waves that fade out about a cutoff of 510 eV and end at 561, the one k-point (¼, ¼, ¼) and 0.01 eV of Gaussian smearing. The meta-GGA r²SCAN and the screened hybrid HSE06 each relaxed all the atoms, at a fixed lattice. Each cell is a periodic stack of 200 to 350 atoms or so, and a charge's images are corrected for in a model of layered dielectrics. Each charge has the lowest form that a search found near that site with the charge kept at the defect. Where a level lies outside the stack's gap, one of its charges is only metastable, and may lie several eV over a form that gives its carrier to the bands. A layer's band edges are calculated apart, in the same functional on a k-mesh, and lined up by the potential at its inner atoms. They are the bulk material's, and lack a thin layer's confinement, though a monolayer's are those of the lone sheet. A crystal's have r²SCAN's shift from spin–orbit coupling, which nothing else has, and a glass's lie in the tails of its bands. Against 10 measured levels of dangling bonds at Si and SiC under SiO₂, HSE06 was 0.58 eV off on average (28% of the gap). That failed our check, as it did no better between like cases than predicting no change. On Si its +1/0 levels were on average 0.31 eV too low (28%), and its 0/−1 levels 0.13 eV too high (12%). On SiC those of a C adatom over a second-layer C, which may not be the measured centre, were 2.01 eV too high (62%). Against 46 measured levels of main-group defects in bulk crystals, placed in the middle of such stacks' channels, HSE06 gave a value for 43, and was 0.13 eV off on average (7% of the gap). That missed our marks, but beat predicting no change between like cases. Against 24 measured levels of transition metals placed likewise, HSE06 was 0.18 eV off on average (13% of the gap). That passed our check. Against 9 measured levels in insulators, which are less surely assigned, HSE06 gave a value for 7, and was 0.54 eV off on average (8% of the insulator's calculated gap), mostly too low. That missed our marks, but beat predicting no change between like cases. Against 36 measured valence offsets at insulators, HSE06 was 0.73 eV off on average (36% of their size), mostly too low. That missed our marks, but beat predicting no change between like cases. HSE06's isotropic hyperfine couplings were a median of 22% from 9 measured ones. That missed our marks, but beat predicting no change between like cases."], "members": [{"member": "5.5 Å into the amorphous HfO₂ from interface 2, amorphous InGaZn₄O₇ over amorphous HfO₂ (at O72, which was bonded to four Hf)", "note": "In HSE06 these atoms have left their sites in the clean stack, by up to 2.3 Å: in charge +5, O135, Hf146, Hf181, O212 and O237; in charge +4, O135, Hf146 and O212; in charge +3 and +2, Hf146, Hf181 and O212; in charge +1, Hf181 and O212. The energies and levels of such a charge include that rearrangement. In charge +5 and +4 the atoms ended in different forms in HSE06 and r²SCAN, so part of their difference is one of structure. In HSE06's charge +5, +4, +3 and +2 the stack has rebonded well beyond the defect, and an atom over 5 Å away has moved by over 1 Å. Its energy and levels include that rearrangement. In a cell of twice the area, charge +1 relaxed to other bonds, which is part of its change there. In HSE06's charge +5, +4, +3 and +2 the atoms that have moved or rebonded reach nearly or right across the cell, so that form may need its own periodic images. ", "HSE06": 5.66, "HISS": 5.82, "r²SCAN": 5.55}, {"member": "2.8 Å into the amorphous HfO₂ from interface 2, amorphous InGaZn₄O₇ over amorphous HfO₂ (at O206, which was bonded to three Hf and one Zn)", "note": "In HSE06 these atoms have left their sites in the clean stack, by up to 2.7 Å: in charge +5, Hf177 and O227; in charge +4 and +3, O114, O227 and O260. The energies and levels of such a charge include that rearrangement. In charge +5 the atoms ended in different forms in HSE06 and r²SCAN, so part of their difference is one of structure. In HSE06's charge +5 and +1 the stack has rebonded well beyond the defect, and an atom over 5 Å away has moved by over 1 Å. Its energy and levels include that rearrangement. A cell of twice the area moves HSE06's energy of charge +1 by +0.16 eV, so the values aren't converged to better than that. In HSE06's charge +4, +3, 0 and −1 the atoms that have moved or rebonded reach nearly or right across the cell, so that form may need its own periodic images. ", "HSE06": 5.12, "HISS": 5.4, "r²SCAN": 5.0}, {"member": "1.7 Å into the amorphous HfO₂ from interface 2, amorphous InGaZn₄O₇ over amorphous HfO₂ (at O108, which was bonded to three Hf)", "note": "In HSE06 these atoms have left their sites in the clean stack, by up to 3.8 Å: in charge +5 and +4, N264, O237 and O253; in charge +3, O237; in charge +2, N264 and O133; in charge −1, Zn45. The energies and levels of such a charge include that rearrangement. In HSE06's charge +5, +4, +3 and +2 the stack has rebonded well beyond the defect, and an atom over 5 Å away has moved by over 1 Å. Its energy and levels include that rearrangement. In HSE06's charge +5, +4, +3 and +2 the atoms that have moved or rebonded reach nearly or right across the cell, so that form may need its own periodic images. ", "HSE06": 5.28, "HISS": 5.41, "r²SCAN": 5.21}, {"member": "0.7 Å into the amorphous HfO₂ from interface 2, amorphous InGaZn₄O₇ over amorphous HfO₂ (at O209, which was bonded to three Hf)", "note": "In HSE06's charge +4 every held start rebonded, so that the defect left the site at which it was made, or spread into the glass. A level to a charge that stayed includes that rearrangement, which needn't be undone when the carrier returns. In HSE06 these atoms have left their sites in the clean stack, by up to 2.2 Å: in charge +5 and +3, N264, Zn45 and O226. The energies and levels of such a charge include that rearrangement. In HSE06's charge +2 the stack has rebonded well beyond the defect, and an atom over 5 Å away has moved by over 1 Å. Its energy and levels include that rearrangement. In HSE06's charge +3, +2 and +1 the atoms that have moved or rebonded reach nearly or right across the cell, so that form may need its own periodic images. ", "HSE06": 5.34, "HISS": 5.45, "r²SCAN": 5.24}, {"member": "0.2 Å into the amorphous InGaZn₄O₇ from interface 2, amorphous InGaZn₄O₇ over amorphous HfO₂ (at O188, which was bonded to two Hf and one Zn)", "note": "In charge +5, +4 and −1 the atoms ended in different forms in HSE06 and r²SCAN, so part of their difference is one of structure. In HSE06's charge +4 and +3 the stack has rebonded well beyond the defect, and an atom over 5 Å away has moved by over 1 Å. Its energy and levels include that rearrangement. A cell of twice the area moves HSE06's energy of charge +2 by -0.21 eV, so the values aren't converged to better than that. In a cell of twice the area, charge +4 and +3 relaxed to other bonds, which is part of its change there. In HSE06's charge +5 the atoms that have moved or rebonded reach nearly or right across the cell, so that form may need its own periodic images. ", "HSE06": 5.22, "HISS": 5.38, "r²SCAN": 5.13}, {"member": "0.8 Å into the amorphous InGaZn₄O₇ from interface 2, amorphous InGaZn₄O₇ over amorphous HfO₂ (at O257, which was bonded to two Zn, one Hf and one In)", "note": "In HSE06 these atoms have left their sites in the clean stack, by up to 3.3 Å: in charge +5 and +3, Zn45, Zn51, O197 and O237; in charge +4, Zn45, Zn51 and O237; in charge +2, Zn45 and O237; in charge +1, O108 and O237. The energies and levels of such a charge include that rearrangement. In charge +4 and +3 the atoms ended in different forms in HSE06 and r²SCAN, so part of their difference is one of structure. In HSE06's charge +5 the stack has rebonded well beyond the defect, and an atom over 5 Å away has moved by over 1 Å. Its energy and levels include that rearrangement. A cell of twice the area moves HSE06's energy of charge +4 by +0.36 eV, so the values aren't converged to better than that. In a cell of twice the area, charge +4 relaxed to other bonds, which is part of its change there. In HSE06's charge +3 the atoms that have moved or rebonded reach nearly or right across the cell, so that form may need its own periodic images. ", "HSE06": 4.81, "HISS": 4.91, "r²SCAN": 4.68}, {"member": "1.9 Å into the amorphous InGaZn₄O₇ from interface 2, amorphous InGaZn₄O₇ over amorphous HfO₂ (at O249, which was bonded to two Zn, one Ga and one In)", "note": "In HSE06 these atoms have left their sites in the clean stack, by up to 2.7 Å: in charge +5 and +4, Ga2 and O106; in charge +3, Ga2; in charge +2 and +1, O126; in charge 0 and −1, In17. The energies and levels of such a charge include that rearrangement. In HSE06's charge +5, +4, +3, 0 and −1 the stack has rebonded well beyond the defect, and an atom over 5 Å away has moved by over 1 Å. Its energy and levels include that rearrangement. In HSE06's charge +5, +4, +3, +2, +1, 0 and −1 the atoms that have moved or rebonded reach nearly or right across the cell, so that form may need its own periodic images. ", "HSE06": 4.33, "HISS": 4.5, "r²SCAN": 4.17}, {"member": "2.9 Å into the amorphous InGaZn₄O₇ from interface 2, amorphous InGaZn₄O₇ over amorphous HfO₂ (at O193, which was bonded to three Zn and one Ga)", "note": "In HSE06 these atoms have left their sites in the clean stack, by up to 2.5 Å: in charge +5 and +1, N264 and O197; in charge +4, +3 and +2, N264. The energies and levels of such a charge include that rearrangement. In charge +3 the atoms ended in different forms in HSE06 and r²SCAN, so part of their difference is one of structure. In HSE06's charge +5, +4, +3, +2 and +1 the stack has rebonded well beyond the defect, and an atom over 5 Å away has moved by over 1 Å. Its energy and levels include that rearrangement. In a cell of twice the area, charge +4 and +3 relaxed to other bonds, which is part of its change there. In HSE06's charge +2 and +1 the atoms that have moved or rebonded reach nearly or right across the cell, so that form may need its own periodic images. ", "HSE06": 4.81, "HISS": 4.96, "r²SCAN": 4.66}, {"member": "4.0 Å into the amorphous InGaZn₄O₇ from interface 2, amorphous InGaZn₄O₇ over amorphous HfO₂ (at O93, which was bonded to two Zn and one Ga)", "note": "In r²SCAN charge +5 lies 0.44 eV lower, by its relaxation alone, once the defect has moved to a site nearby, which isn't counted here. In HSE06 these atoms have left their sites in the clean stack, by up to 4.6 Å: in charge +5, N264, Zn43, O106, O143, O193 and O235; in charge +4 and +3, N264, Zn43, O143, O203 and O235. The energies and levels of such a charge include that rearrangement. In charge +4 and +3 the atoms ended in different forms in HSE06 and r²SCAN, so part of their difference is one of structure. In HSE06's charge +5, +4 and +3 the stack has rebonded well beyond the defect, and an atom over 5 Å away has moved by over 1 Å. Its energy and levels include that rearrangement. In HSE06's charge +5, +4, +3, +2 and −1 the atoms that have moved or rebonded reach nearly or right across the cell, so that form may need its own periodic images. In HSE06 the far atoms' potential fits the model of charge +3 poorly, so its correction is less sure. ", "HSE06": 4.55, "HISS": 4.62, "r²SCAN": 4.47}, {"member": "6.5 Å into the amorphous InGaZn₄O₇ from interface 2, amorphous InGaZn₄O₇ over amorphous HfO₂ (at O102, which was bonded to two Zn, one Ga and one In)", "note": "In HSE06 these atoms have left their sites in the clean stack, by up to 3.2 Å: in charge +5, N264, Zn49, O100, O117 and O137; in charge +4 and +3, Zn49, O100, O117 and O137; in charge +2 and +1, Zn49, O100 and O137. The energies and levels of such a charge include that rearrangement. In charge +4 the atoms ended in different forms in HSE06 and r²SCAN, so part of their difference is one of structure. In HSE06's charge +5, +4, +3, +2 and +1 the stack has rebonded well beyond the defect, and an atom over 5 Å away has moved by over 1 Å. Its energy and levels include that rearrangement. In HSE06's charge +5, +4, +3, +2 and +1 the atoms that have moved or rebonded reach nearly or right across the cell, so that form may need its own periodic images. In HSE06 the far atoms' potential fits the model of charge +5, +4 and +3 poorly, so its correction is less sure.", "HSE06": 4.8, "HISS": 4.86, "r²SCAN": 4.63}], "agreement": {"margin": 0.05, "all methods": {"on_each_member's_sign": {"agree": 10, "disagree": 0}, "on_each_pair's_order": {"agree": 37, "disagree": 0, "too_close_to_tell": 8}}, "HISS against HSE06": {"on_each_member's_sign": {"agree": 10, "disagree": 0}, "on_each_pair's_order": {"agree": 37, "disagree": 0, "too_close_to_tell": 8}, "mean_difference": 0.139, "mean_absolute_difference_as_percent_of_the_mean_size": 2.8, "mean_absolute_difference_in_changes_between_members_as_percent_of_their_mean_size": 14.7}, "r²SCAN against HSE06": {"on_each_member's_sign": {"agree": 10, "disagree": 0}, "on_each_pair's_order": {"agree": 41, "disagree": 0, "too_close_to_tell": 4}, "mean_difference": -0.118, "mean_absolute_difference_as_percent_of_the_mean_size": 2.4, "mean_absolute_difference_in_changes_between_members_as_percent_of_their_mean_size": 8.7}}}, {"quantity": "the formation energy of charge −1, in eV, with atoms exchanged with their elements and the Fermi level at the valence edge of amorphous InGaZn₄O₇", "methods_and_checks": ["Plane-wave PAW DFT, with waves that fade out about a cutoff of 510 eV and end at 561, the one k-point (¼, ¼, ¼) and 0.01 eV of Gaussian smearing. The meta-GGA r²SCAN and the screened hybrid HSE06 each relaxed all the atoms, at a fixed lattice. Each cell is a periodic stack of 200 to 350 atoms or so, and a charge's images are corrected for in a model of layered dielectrics. Each charge has the lowest form that a search found near that site with the charge kept at the defect. Where a level lies outside the stack's gap, one of its charges is only metastable, and may lie several eV over a form that gives its carrier to the bands. A layer's band edges are calculated apart, in the same functional on a k-mesh, and lined up by the potential at its inner atoms. They are the bulk material's, and lack a thin layer's confinement, though a monolayer's are those of the lone sheet. A crystal's have r²SCAN's shift from spin–orbit coupling, which nothing else has, and a glass's lie in the tails of its bands. Against 10 measured levels of dangling bonds at Si and SiC under SiO₂, HSE06 was 0.58 eV off on average (28% of the gap). That failed our check, as it did no better between like cases than predicting no change. On Si its +1/0 levels were on average 0.31 eV too low (28%), and its 0/−1 levels 0.13 eV too high (12%). On SiC those of a C adatom over a second-layer C, which may not be the measured centre, were 2.01 eV too high (62%). Against 46 measured levels of main-group defects in bulk crystals, placed in the middle of such stacks' channels, HSE06 gave a value for 43, and was 0.13 eV off on average (7% of the gap). That missed our marks, but beat predicting no change between like cases. Against 24 measured levels of transition metals placed likewise, HSE06 was 0.18 eV off on average (13% of the gap). That passed our check. Against 9 measured levels in insulators, which are less surely assigned, HSE06 gave a value for 7, and was 0.54 eV off on average (8% of the insulator's calculated gap), mostly too low. That missed our marks, but beat predicting no change between like cases. Against 36 measured valence offsets at insulators, HSE06 was 0.73 eV off on average (36% of their size), mostly too low. That missed our marks, but beat predicting no change between like cases. HSE06's isotropic hyperfine couplings were a median of 22% from 9 measured ones. That missed our marks, but beat predicting no change between like cases."], "members": [{"member": "5.5 Å into the amorphous HfO₂ from interface 2, amorphous InGaZn₄O₇ over amorphous HfO₂ (at O72, which was bonded to four Hf)", "note": "In HSE06 these atoms have left their sites in the clean stack, by up to 2.3 Å: in charge +5, O135, Hf146, Hf181, O212 and O237; in charge +4, O135, Hf146 and O212; in charge +3 and +2, Hf146, Hf181 and O212; in charge +1, Hf181 and O212. The energies and levels of such a charge include that rearrangement. In charge +5 and +4 the atoms ended in different forms in HSE06 and r²SCAN, so part of their difference is one of structure. In HSE06's charge +5, +4, +3 and +2 the stack has rebonded well beyond the defect, and an atom over 5 Å away has moved by over 1 Å. Its energy and levels include that rearrangement. In a cell of twice the area, charge +1 relaxed to other bonds, which is part of its change there. In HSE06's charge +5, +4, +3 and +2 the atoms that have moved or rebonded reach nearly or right across the cell, so that form may need its own periodic images. ", "HSE06": 7.24, "HISS": 7.97, "r²SCAN": 6.35}, {"member": "2.8 Å into the amorphous HfO₂ from interface 2, amorphous InGaZn₄O₇ over amorphous HfO₂ (at O206, which was bonded to three Hf and one Zn)", "note": "In HSE06 these atoms have left their sites in the clean stack, by up to 2.7 Å: in charge +5, Hf177 and O227; in charge +4 and +3, O114, O227 and O260. The energies and levels of such a charge include that rearrangement. In charge +5 the atoms ended in different forms in HSE06 and r²SCAN, so part of their difference is one of structure. In HSE06's charge +5 and +1 the stack has rebonded well beyond the defect, and an atom over 5 Å away has moved by over 1 Å. Its energy and levels include that rearrangement. A cell of twice the area moves HSE06's energy of charge +1 by +0.16 eV, so the values aren't converged to better than that. In HSE06's charge +4, +3, 0 and −1 the atoms that have moved or rebonded reach nearly or right across the cell, so that form may need its own periodic images. ", "HSE06": 6.91, "HISS": 7.68, "r²SCAN": 6.01}, {"member": "1.7 Å into the amorphous HfO₂ from interface 2, amorphous InGaZn₄O₇ over amorphous HfO₂ (at O108, which was bonded to three Hf)", "note": "In HSE06 these atoms have left their sites in the clean stack, by up to 3.8 Å: in charge +5 and +4, N264, O237 and O253; in charge +3, O237; in charge +2, N264 and O133; in charge −1, Zn45. The energies and levels of such a charge include that rearrangement. In HSE06's charge +5, +4, +3 and +2 the stack has rebonded well beyond the defect, and an atom over 5 Å away has moved by over 1 Å. Its energy and levels include that rearrangement. In HSE06's charge +5, +4, +3 and +2 the atoms that have moved or rebonded reach nearly or right across the cell, so that form may need its own periodic images. ", "HSE06": 7.17, "HISS": 7.85, "r²SCAN": 6.29}, {"member": "0.7 Å into the amorphous HfO₂ from interface 2, amorphous InGaZn₄O₇ over amorphous HfO₂ (at O209, which was bonded to three Hf)", "note": "In HSE06's charge +4 every held start rebonded, so that the defect left the site at which it was made, or spread into the glass. A level to a charge that stayed includes that rearrangement, which needn't be undone when the carrier returns. In HSE06 these atoms have left their sites in the clean stack, by up to 2.2 Å: in charge +5 and +3, N264, Zn45 and O226. The energies and levels of such a charge include that rearrangement. In HSE06's charge +2 the stack has rebonded well beyond the defect, and an atom over 5 Å away has moved by over 1 Å. Its energy and levels include that rearrangement. In HSE06's charge +3, +2 and +1 the atoms that have moved or rebonded reach nearly or right across the cell, so that form may need its own periodic images. ", "HSE06": 7.46, "HISS": 8.25, "r²SCAN": 6.53}, {"member": "0.2 Å into the amorphous InGaZn₄O₇ from interface 2, amorphous InGaZn₄O₇ over amorphous HfO₂ (at O188, which was bonded to two Hf and one Zn)", "note": "In charge +5, +4 and −1 the atoms ended in different forms in HSE06 and r²SCAN, so part of their difference is one of structure. In HSE06's charge +4 and +3 the stack has rebonded well beyond the defect, and an atom over 5 Å away has moved by over 1 Å. Its energy and levels include that rearrangement. A cell of twice the area moves HSE06's energy of charge +2 by -0.21 eV, so the values aren't converged to better than that. In a cell of twice the area, charge +4 and +3 relaxed to other bonds, which is part of its change there. In HSE06's charge +5 the atoms that have moved or rebonded reach nearly or right across the cell, so that form may need its own periodic images. ", "HSE06": 7.88, "HISS": 8.69, "r²SCAN": 6.94}, {"member": "0.8 Å into the amorphous InGaZn₄O₇ from interface 2, amorphous InGaZn₄O₇ over amorphous HfO₂ (at O257, which was bonded to two Zn, one Hf and one In)", "note": "In HSE06 these atoms have left their sites in the clean stack, by up to 3.3 Å: in charge +5 and +3, Zn45, Zn51, O197 and O237; in charge +4, Zn45, Zn51 and O237; in charge +2, Zn45 and O237; in charge +1, O108 and O237. The energies and levels of such a charge include that rearrangement. In charge +4 and +3 the atoms ended in different forms in HSE06 and r²SCAN, so part of their difference is one of structure. In HSE06's charge +5 the stack has rebonded well beyond the defect, and an atom over 5 Å away has moved by over 1 Å. Its energy and levels include that rearrangement. A cell of twice the area moves HSE06's energy of charge +4 by +0.36 eV, so the values aren't converged to better than that. In a cell of twice the area, charge +4 relaxed to other bonds, which is part of its change there. In HSE06's charge +3 the atoms that have moved or rebonded reach nearly or right across the cell, so that form may need its own periodic images. ", "HSE06": 6.36, "HISS": 7.01, "r²SCAN": 5.48}, {"member": "1.9 Å into the amorphous InGaZn₄O₇ from interface 2, amorphous InGaZn₄O₇ over amorphous HfO₂ (at O249, which was bonded to two Zn, one Ga and one In)", "note": "In HSE06 these atoms have left their sites in the clean stack, by up to 2.7 Å: in charge +5 and +4, Ga2 and O106; in charge +3, Ga2; in charge +2 and +1, O126; in charge 0 and −1, In17. The energies and levels of such a charge include that rearrangement. In HSE06's charge +5, +4, +3, 0 and −1 the stack has rebonded well beyond the defect, and an atom over 5 Å away has moved by over 1 Å. Its energy and levels include that rearrangement. In HSE06's charge +5, +4, +3, +2, +1, 0 and −1 the atoms that have moved or rebonded reach nearly or right across the cell, so that form may need its own periodic images. ", "HSE06": 5.77, "HISS": 6.58, "r²SCAN": 4.8}, {"member": "2.9 Å into the amorphous InGaZn₄O₇ from interface 2, amorphous InGaZn₄O₇ over amorphous HfO₂ (at O193, which was bonded to three Zn and one Ga)", "note": "In HSE06 these atoms have left their sites in the clean stack, by up to 2.5 Å: in charge +5 and +1, N264 and O197; in charge +4, +3 and +2, N264. The energies and levels of such a charge include that rearrangement. In charge +3 the atoms ended in different forms in HSE06 and r²SCAN, so part of their difference is one of structure. In HSE06's charge +5, +4, +3, +2 and +1 the stack has rebonded well beyond the defect, and an atom over 5 Å away has moved by over 1 Å. Its energy and levels include that rearrangement. In a cell of twice the area, charge +4 and +3 relaxed to other bonds, which is part of its change there. In HSE06's charge +2 and +1 the atoms that have moved or rebonded reach nearly or right across the cell, so that form may need its own periodic images. ", "HSE06": 6.6, "HISS": 7.27, "r²SCAN": 5.69}, {"member": "4.0 Å into the amorphous InGaZn₄O₇ from interface 2, amorphous InGaZn₄O₇ over amorphous HfO₂ (at O93, which was bonded to two Zn and one Ga)", "note": "In r²SCAN charge +5 lies 0.44 eV lower, by its relaxation alone, once the defect has moved to a site nearby, which isn't counted here. In HSE06 these atoms have left their sites in the clean stack, by up to 4.6 Å: in charge +5, N264, Zn43, O106, O143, O193 and O235; in charge +4 and +3, N264, Zn43, O143, O203 and O235. The energies and levels of such a charge include that rearrangement. In charge +4 and +3 the atoms ended in different forms in HSE06 and r²SCAN, so part of their difference is one of structure. In HSE06's charge +5, +4 and +3 the stack has rebonded well beyond the defect, and an atom over 5 Å away has moved by over 1 Å. Its energy and levels include that rearrangement. In HSE06's charge +5, +4, +3, +2 and −1 the atoms that have moved or rebonded reach nearly or right across the cell, so that form may need its own periodic images. In HSE06 the far atoms' potential fits the model of charge +3 poorly, so its correction is less sure. ", "HSE06": 6.68, "HISS": 7.36, "r²SCAN": 5.78}, {"member": "6.5 Å into the amorphous InGaZn₄O₇ from interface 2, amorphous InGaZn₄O₇ over amorphous HfO₂ (at O102, which was bonded to two Zn, one Ga and one In)", "note": "In HSE06 these atoms have left their sites in the clean stack, by up to 3.2 Å: in charge +5, N264, Zn49, O100, O117 and O137; in charge +4 and +3, Zn49, O100, O117 and O137; in charge +2 and +1, Zn49, O100 and O137. The energies and levels of such a charge include that rearrangement. In charge +4 the atoms ended in different forms in HSE06 and r²SCAN, so part of their difference is one of structure. In HSE06's charge +5, +4, +3, +2 and +1 the stack has rebonded well beyond the defect, and an atom over 5 Å away has moved by over 1 Å. Its energy and levels include that rearrangement. In HSE06's charge +5, +4, +3, +2 and +1 the atoms that have moved or rebonded reach nearly or right across the cell, so that form may need its own periodic images. In HSE06 the far atoms' potential fits the model of charge +5, +4 and +3 poorly, so its correction is less sure.", "HSE06": 6.22, "HISS": 6.93, "r²SCAN": 5.36}], "agreement": {"margin": 0.05, "all methods": {"on_each_member's_sign": {"agree": 10, "disagree": 0}, "on_each_pair's_order": {"agree": 45, "disagree": 0}}, "HISS against HSE06": {"on_each_member's_sign": {"agree": 10, "disagree": 0}, "on_each_pair's_order": {"agree": 45, "disagree": 0}, "mean_difference": 0.73, "mean_absolute_difference_as_percent_of_the_mean_size": 10.7, "mean_absolute_difference_in_changes_between_members_as_percent_of_their_mean_size": 9.6}, "r²SCAN against HSE06": {"on_each_member's_sign": {"agree": 10, "disagree": 0}, "on_each_pair's_order": {"agree": 45, "disagree": 0}, "mean_difference": -0.906, "mean_absolute_difference_as_percent_of_the_mean_size": 13.3, "mean_absolute_difference_in_changes_between_members_as_percent_of_their_mean_size": 5.1}}}, {"quantity": "the level +4/+1, in eV over the valence edge of amorphous InGaZn₄O₇", "methods_and_checks": ["Plane-wave PAW DFT, with waves that fade out about a cutoff of 510 eV and end at 561, the one k-point (¼, ¼, ¼) and 0.01 eV of Gaussian smearing. The meta-GGA r²SCAN and the screened hybrid HSE06 each relaxed all the atoms, at a fixed lattice. Each cell is a periodic stack of 200 to 350 atoms or so, and a charge's images are corrected for in a model of layered dielectrics. Each charge has the lowest form that a search found near that site with the charge kept at the defect. Where a level lies outside the stack's gap, one of its charges is only metastable, and may lie several eV over a form that gives its carrier to the bands. A layer's band edges are calculated apart, in the same functional on a k-mesh, and lined up by the potential at its inner atoms. They are the bulk material's, and lack a thin layer's confinement, though a monolayer's are those of the lone sheet. A crystal's have r²SCAN's shift from spin–orbit coupling, which nothing else has, and a glass's lie in the tails of its bands. Against 10 measured levels of dangling bonds at Si and SiC under SiO₂, HSE06 was 0.58 eV off on average (28% of the gap). That failed our check, as it did no better between like cases than predicting no change. On Si its +1/0 levels were on average 0.31 eV too low (28%), and its 0/−1 levels 0.13 eV too high (12%). On SiC those of a C adatom over a second-layer C, which may not be the measured centre, were 2.01 eV too high (62%). Against 46 measured levels of main-group defects in bulk crystals, placed in the middle of such stacks' channels, HSE06 gave a value for 43, and was 0.13 eV off on average (7% of the gap). That missed our marks, but beat predicting no change between like cases. Against 24 measured levels of transition metals placed likewise, HSE06 was 0.18 eV off on average (13% of the gap). That passed our check. Against 9 measured levels in insulators, which are less surely assigned, HSE06 gave a value for 7, and was 0.54 eV off on average (8% of the insulator's calculated gap), mostly too low. That missed our marks, but beat predicting no change between like cases. Against 36 measured valence offsets at insulators, HSE06 was 0.73 eV off on average (36% of their size), mostly too low. That missed our marks, but beat predicting no change between like cases. HSE06's isotropic hyperfine couplings were a median of 22% from 9 measured ones. That missed our marks, but beat predicting no change between like cases."], "members": [{"member": "2.8 Å into the amorphous HfO₂ from interface 2, amorphous InGaZn₄O₇ over amorphous HfO₂ (at O206, which was bonded to three Hf and one Zn)", "note": "In HSE06 these atoms have left their sites in the clean stack, by up to 2.7 Å: in charge +5, Hf177 and O227; in charge +4 and +3, O114, O227 and O260. The energies and levels of such a charge include that rearrangement. In charge +5 the atoms ended in different forms in HSE06 and r²SCAN, so part of their difference is one of structure. In HSE06's charge +5 and +1 the stack has rebonded well beyond the defect, and an atom over 5 Å away has moved by over 1 Å. Its energy and levels include that rearrangement. A cell of twice the area moves HSE06's energy of charge +1 by +0.16 eV, so the values aren't converged to better than that. In HSE06's charge +4, +3, 0 and −1 the atoms that have moved or rebonded reach nearly or right across the cell, so that form may need its own periodic images. ", "HSE06": 1.97, "HISS": 2.49, "TASK": 1.24, "r²SCAN": 1.04}, {"member": "1.7 Å into the amorphous HfO₂ from interface 2, amorphous InGaZn₄O₇ over amorphous HfO₂ (at O108, which was bonded to three Hf)", "note": "In HSE06 these atoms have left their sites in the clean stack, by up to 3.8 Å: in charge +5 and +4, N264, O237 and O253; in charge +3, O237; in charge +2, N264 and O133; in charge −1, Zn45. The energies and levels of such a charge include that rearrangement. In HSE06's charge +5, +4, +3 and +2 the stack has rebonded well beyond the defect, and an atom over 5 Å away has moved by over 1 Å. Its energy and levels include that rearrangement. In HSE06's charge +5, +4, +3 and +2 the atoms that have moved or rebonded reach nearly or right across the cell, so that form may need its own periodic images. ", "HSE06": 2.22, "HISS": 2.75, "TASK": 1.37, "r²SCAN": 1.26}, {"member": "0.7 Å into the amorphous HfO₂ from interface 2, amorphous InGaZn₄O₇ over amorphous HfO₂ (at O209, which was bonded to three Hf)", "note": "In HSE06's charge +4 every held start rebonded, so that the defect left the site at which it was made, or spread into the glass. A level to a charge that stayed includes that rearrangement, which needn't be undone when the carrier returns. In HSE06 these atoms have left their sites in the clean stack, by up to 2.2 Å: in charge +5 and +3, N264, Zn45 and O226. The energies and levels of such a charge include that rearrangement. In HSE06's charge +2 the stack has rebonded well beyond the defect, and an atom over 5 Å away has moved by over 1 Å. Its energy and levels include that rearrangement. In HSE06's charge +3, +2 and +1 the atoms that have moved or rebonded reach nearly or right across the cell, so that form may need its own periodic images. ", "HSE06": 2.11, "HISS": 2.67, "TASK": 1.2, "r²SCAN": 1.17}], "agreement": {"margin": 0.05, "HISS against HSE06": {"on_each_member's_sign": {"agree": 3, "disagree": 0}, "on_each_pair's_order": {"agree": 3, "disagree": 0}, "mean_difference": 0.537, "mean_absolute_difference_as_percent_of_the_mean_size": 25.6, "mean_absolute_difference_in_changes_between_members_as_percent_of_their_mean_size": 16.0}, "TASK against HSE06": {"on_each_member's_sign": {"agree": 3, "disagree": 0}, "on_each_pair's_order": {"agree": 2, "disagree": 0, "too_close_to_tell": 1}, "mean_difference": -0.83, "mean_absolute_difference_as_percent_of_the_mean_size": 39.5, "mean_absolute_difference_in_changes_between_members_as_percent_of_their_mean_size": 72.0}, "r²SCAN against HSE06": {"on_each_member's_sign": {"agree": 3, "disagree": 0}, "on_each_pair's_order": {"agree": 3, "disagree": 0}, "mean_difference": -0.943, "mean_absolute_difference_as_percent_of_the_mean_size": 44.9, "mean_absolute_difference_in_changes_between_members_as_percent_of_their_mean_size": 12.0}}}, {"quantity": "the level +3/+1, in eV over the valence edge of amorphous InGaZn₄O₇", "methods_and_checks": ["Plane-wave PAW DFT, with waves that fade out about a cutoff of 510 eV and end at 561, the one k-point (¼, ¼, ¼) and 0.01 eV of Gaussian smearing. The meta-GGA r²SCAN and the screened hybrid HSE06 each relaxed all the atoms, at a fixed lattice. Each cell is a periodic stack of 200 to 350 atoms or so, and a charge's images are corrected for in a model of layered dielectrics. Each charge has the lowest form that a search found near that site with the charge kept at the defect. Where a level lies outside the stack's gap, one of its charges is only metastable, and may lie several eV over a form that gives its carrier to the bands. A layer's band edges are calculated apart, in the same functional on a k-mesh, and lined up by the potential at its inner atoms. They are the bulk material's, and lack a thin layer's confinement, though a monolayer's are those of the lone sheet. A crystal's have r²SCAN's shift from spin–orbit coupling, which nothing else has, and a glass's lie in the tails of its bands. Against 10 measured levels of dangling bonds at Si and SiC under SiO₂, HSE06 was 0.58 eV off on average (28% of the gap). That failed our check, as it did no better between like cases than predicting no change. On Si its +1/0 levels were on average 0.31 eV too low (28%), and its 0/−1 levels 0.13 eV too high (12%). On SiC those of a C adatom over a second-layer C, which may not be the measured centre, were 2.01 eV too high (62%). Against 46 measured levels of main-group defects in bulk crystals, placed in the middle of such stacks' channels, HSE06 gave a value for 43, and was 0.13 eV off on average (7% of the gap). That missed our marks, but beat predicting no change between like cases. Against 24 measured levels of transition metals placed likewise, HSE06 was 0.18 eV off on average (13% of the gap). That passed our check. Against 9 measured levels in insulators, which are less surely assigned, HSE06 gave a value for 7, and was 0.54 eV off on average (8% of the insulator's calculated gap), mostly too low. That missed our marks, but beat predicting no change between like cases. Against 36 measured valence offsets at insulators, HSE06 was 0.73 eV off on average (36% of their size), mostly too low. That missed our marks, but beat predicting no change between like cases. HSE06's isotropic hyperfine couplings were a median of 22% from 9 measured ones. That missed our marks, but beat predicting no change between like cases."], "members": [{"member": "2.8 Å into the amorphous HfO₂ from interface 2, amorphous InGaZn₄O₇ over amorphous HfO₂ (at O206, which was bonded to three Hf and one Zn)", "note": "In HSE06 these atoms have left their sites in the clean stack, by up to 2.7 Å: in charge +5, Hf177 and O227; in charge +4 and +3, O114, O227 and O260. The energies and levels of such a charge include that rearrangement. In charge +5 the atoms ended in different forms in HSE06 and r²SCAN, so part of their difference is one of structure. In HSE06's charge +5 and +1 the stack has rebonded well beyond the defect, and an atom over 5 Å away has moved by over 1 Å. Its energy and levels include that rearrangement. A cell of twice the area moves HSE06's energy of charge +1 by +0.16 eV, so the values aren't converged to better than that. In HSE06's charge +4, +3, 0 and −1 the atoms that have moved or rebonded reach nearly or right across the cell, so that form may need its own periodic images. ", "HSE06": 1.98, "HISS": 2.51, "TASK": 1.17, "r²SCAN": 1.01}, {"member": "0.2 Å into the amorphous InGaZn₄O₇ from interface 2, amorphous InGaZn₄O₇ over amorphous HfO₂ (at O188, which was bonded to two Hf and one Zn)", "note": "In charge +5, +4 and −1 the atoms ended in different forms in HSE06 and r²SCAN, so part of their difference is one of structure. In HSE06's charge +4 and +3 the stack has rebonded well beyond the defect, and an atom over 5 Å away has moved by over 1 Å. Its energy and levels include that rearrangement. A cell of twice the area moves HSE06's energy of charge +2 by -0.21 eV, so the values aren't converged to better than that. In a cell of twice the area, charge +4 and +3 relaxed to other bonds, which is part of its change there. In HSE06's charge +5 the atoms that have moved or rebonded reach nearly or right across the cell, so that form may need its own periodic images. ", "HSE06": 2.27, "HISS": 2.82, "TASK": 1.26, "r²SCAN": 1.27}, {"member": "2.9 Å into the amorphous InGaZn₄O₇ from interface 2, amorphous InGaZn₄O₇ over amorphous HfO₂ (at O193, which was bonded to three Zn and one Ga)", "note": "In HSE06 these atoms have left their sites in the clean stack, by up to 2.5 Å: in charge +5 and +1, N264 and O197; in charge +4, +3 and +2, N264. The energies and levels of such a charge include that rearrangement. In charge +3 the atoms ended in different forms in HSE06 and r²SCAN, so part of their difference is one of structure. In HSE06's charge +5, +4, +3, +2 and +1 the stack has rebonded well beyond the defect, and an atom over 5 Å away has moved by over 1 Å. Its energy and levels include that rearrangement. In a cell of twice the area, charge +4 and +3 relaxed to other bonds, which is part of its change there. In HSE06's charge +2 and +1 the atoms that have moved or rebonded reach nearly or right across the cell, so that form may need its own periodic images. ", "HSE06": 2.17, "HISS": 2.76, "TASK": 1.08, "r²SCAN": 1.14}], "agreement": {"margin": 0.05, "HISS against HSE06": {"on_each_member's_sign": {"agree": 3, "disagree": 0}, "on_each_pair's_order": {"agree": 3, "disagree": 0}, "mean_difference": 0.557, "mean_absolute_difference_as_percent_of_the_mean_size": 26.0, "mean_absolute_difference_in_changes_between_members_as_percent_of_their_mean_size": 20.7}, "TASK against HSE06": {"on_each_member's_sign": {"agree": 3, "disagree": 0}, "on_each_pair's_order": {"agree": 2, "disagree": 1}, "mean_absolute_difference_as_percent_of_the_mean_size": 45.3, "mean_absolute_difference_in_changes_between_members_as_percent_of_their_mean_size": 96.6}, "r²SCAN against HSE06": {"on_each_member's_sign": {"agree": 3, "disagree": 0}, "on_each_pair's_order": {"agree": 3, "disagree": 0}, "mean_difference": -1.0, "mean_absolute_difference_as_percent_of_the_mean_size": 46.7, "mean_absolute_difference_in_changes_between_members_as_percent_of_their_mean_size": 20.7}}}, {"quantity": "the level +1/−1, in eV over the valence edge of amorphous InGaZn₄O₇", "methods_and_checks": ["Plane-wave PAW DFT, with waves that fade out about a cutoff of 510 eV and end at 561, the one k-point (¼, ¼, ¼) and 0.01 eV of Gaussian smearing. The meta-GGA r²SCAN and the screened hybrid HSE06 each relaxed all the atoms, at a fixed lattice. Each cell is a periodic stack of 200 to 350 atoms or so, and a charge's images are corrected for in a model of layered dielectrics. Each charge has the lowest form that a search found near that site with the charge kept at the defect. Where a level lies outside the stack's gap, one of its charges is only metastable, and may lie several eV over a form that gives its carrier to the bands. A layer's band edges are calculated apart, in the same functional on a k-mesh, and lined up by the potential at its inner atoms. They are the bulk material's, and lack a thin layer's confinement, though a monolayer's are those of the lone sheet. A crystal's have r²SCAN's shift from spin–orbit coupling, which nothing else has, and a glass's lie in the tails of its bands. Against 10 measured levels of dangling bonds at Si and SiC under SiO₂, HSE06 was 0.58 eV off on average (28% of the gap). That failed our check, as it did no better between like cases than predicting no change. On Si its +1/0 levels were on average 0.31 eV too low (28%), and its 0/−1 levels 0.13 eV too high (12%). On SiC those of a C adatom over a second-layer C, which may not be the measured centre, were 2.01 eV too high (62%). Against 46 measured levels of main-group defects in bulk crystals, placed in the middle of such stacks' channels, HSE06 gave a value for 43, and was 0.13 eV off on average (7% of the gap). That missed our marks, but beat predicting no change between like cases. Against 24 measured levels of transition metals placed likewise, HSE06 was 0.18 eV off on average (13% of the gap). That passed our check. Against 9 measured levels in insulators, which are less surely assigned, HSE06 gave a value for 7, and was 0.54 eV off on average (8% of the insulator's calculated gap), mostly too low. That missed our marks, but beat predicting no change between like cases. Against 36 measured valence offsets at insulators, HSE06 was 0.73 eV off on average (36% of their size), mostly too low. That missed our marks, but beat predicting no change between like cases. HSE06's isotropic hyperfine couplings were a median of 22% from 9 measured ones. That missed our marks, but beat predicting no change between like cases."], "members": [{"member": "2.8 Å into the amorphous HfO₂ from interface 2, amorphous InGaZn₄O₇ over amorphous HfO₂ (at O206, which was bonded to three Hf and one Zn)", "note": "In HSE06 these atoms have left their sites in the clean stack, by up to 2.7 Å: in charge +5, Hf177 and O227; in charge +4 and +3, O114, O227 and O260. The energies and levels of such a charge include that rearrangement. In charge +5 the atoms ended in different forms in HSE06 and r²SCAN, so part of their difference is one of structure. In HSE06's charge +5 and +1 the stack has rebonded well beyond the defect, and an atom over 5 Å away has moved by over 1 Å. Its energy and levels include that rearrangement. A cell of twice the area moves HSE06's energy of charge +1 by +0.16 eV, so the values aren't converged to better than that. In HSE06's charge +4, +3, 0 and −1 the atoms that have moved or rebonded reach nearly or right across the cell, so that form may need its own periodic images. ", "HSE06": 2.13, "HISS": 2.62, "TASK": 1.14, "r²SCAN": 1.17}, {"member": "1.7 Å into the amorphous HfO₂ from interface 2, amorphous InGaZn₄O₇ over amorphous HfO₂ (at O108, which was bonded to three Hf)", "note": "In HSE06 these atoms have left their sites in the clean stack, by up to 3.8 Å: in charge +5 and +4, N264, O237 and O253; in charge +3, O237; in charge +2, N264 and O133; in charge −1, Zn45. The energies and levels of such a charge include that rearrangement. In HSE06's charge +5, +4, +3 and +2 the stack has rebonded well beyond the defect, and an atom over 5 Å away has moved by over 1 Å. Its energy and levels include that rearrangement. In HSE06's charge +5, +4, +3 and +2 the atoms that have moved or rebonded reach nearly or right across the cell, so that form may need its own periodic images. ", "HSE06": 2.22, "HISS": 2.69, "TASK": 1.25, "r²SCAN": 1.28}, {"member": "0.7 Å into the amorphous HfO₂ from interface 2, amorphous InGaZn₄O₇ over amorphous HfO₂ (at O209, which was bonded to three Hf)", "note": "In HSE06's charge +4 every held start rebonded, so that the defect left the site at which it was made, or spread into the glass. A level to a charge that stayed includes that rearrangement, which needn't be undone when the carrier returns. In HSE06 these atoms have left their sites in the clean stack, by up to 2.2 Å: in charge +5 and +3, N264, Zn45 and O226. The energies and levels of such a charge include that rearrangement. In HSE06's charge +2 the stack has rebonded well beyond the defect, and an atom over 5 Å away has moved by over 1 Å. Its energy and levels include that rearrangement. In HSE06's charge +3, +2 and +1 the atoms that have moved or rebonded reach nearly or right across the cell, so that form may need its own periodic images. ", "HSE06": 2.3, "HISS": 2.72, "r²SCAN": 1.37}, {"member": "2.9 Å into the amorphous InGaZn₄O₇ from interface 2, amorphous InGaZn₄O₇ over amorphous HfO₂ (at O193, which was bonded to three Zn and one Ga)", "note": "In HSE06 these atoms have left their sites in the clean stack, by up to 2.5 Å: in charge +5 and +1, N264 and O197; in charge +4, +3 and +2, N264. The energies and levels of such a charge include that rearrangement. In charge +3 the atoms ended in different forms in HSE06 and r²SCAN, so part of their difference is one of structure. In HSE06's charge +5, +4, +3, +2 and +1 the stack has rebonded well beyond the defect, and an atom over 5 Å away has moved by over 1 Å. Its energy and levels include that rearrangement. In a cell of twice the area, charge +4 and +3 relaxed to other bonds, which is part of its change there. In HSE06's charge +2 and +1 the atoms that have moved or rebonded reach nearly or right across the cell, so that form may need its own periodic images. ", "HSE06": 2.05, "HISS": 2.48, "TASK": 1.31, "r²SCAN": 1.14}]}, {"quantity": "the level +4/−1, in eV over the valence edge of amorphous InGaZn₄O₇", "methods_and_checks": ["Plane-wave PAW DFT, with waves that fade out about a cutoff of 510 eV and end at 561, the one k-point (¼, ¼, ¼) and 0.01 eV of Gaussian smearing. The meta-GGA r²SCAN and the screened hybrid HSE06 each relaxed all the atoms, at a fixed lattice. Each cell is a periodic stack of 200 to 350 atoms or so, and a charge's images are corrected for in a model of layered dielectrics. Each charge has the lowest form that a search found near that site with the charge kept at the defect. Where a level lies outside the stack's gap, one of its charges is only metastable, and may lie several eV over a form that gives its carrier to the bands. A layer's band edges are calculated apart, in the same functional on a k-mesh, and lined up by the potential at its inner atoms. They are the bulk material's, and lack a thin layer's confinement, though a monolayer's are those of the lone sheet. A crystal's have r²SCAN's shift from spin–orbit coupling, which nothing else has, and a glass's lie in the tails of its bands. Against 10 measured levels of dangling bonds at Si and SiC under SiO₂, HSE06 was 0.58 eV off on average (28% of the gap). That failed our check, as it did no better between like cases than predicting no change. On Si its +1/0 levels were on average 0.31 eV too low (28%), and its 0/−1 levels 0.13 eV too high (12%). On SiC those of a C adatom over a second-layer C, which may not be the measured centre, were 2.01 eV too high (62%). Against 46 measured levels of main-group defects in bulk crystals, placed in the middle of such stacks' channels, HSE06 gave a value for 43, and was 0.13 eV off on average (7% of the gap). That missed our marks, but beat predicting no change between like cases. Against 24 measured levels of transition metals placed likewise, HSE06 was 0.18 eV off on average (13% of the gap). That passed our check. Against 9 measured levels in insulators, which are less surely assigned, HSE06 gave a value for 7, and was 0.54 eV off on average (8% of the insulator's calculated gap), mostly too low. That missed our marks, but beat predicting no change between like cases. Against 36 measured valence offsets at insulators, HSE06 was 0.73 eV off on average (36% of their size), mostly too low. That missed our marks, but beat predicting no change between like cases. HSE06's isotropic hyperfine couplings were a median of 22% from 9 measured ones. That missed our marks, but beat predicting no change between like cases."], "members": [{"member": "0.8 Å into the amorphous InGaZn₄O₇ from interface 2, amorphous InGaZn₄O₇ over amorphous HfO₂ (at O257, which was bonded to two Zn, one Hf and one In)", "note": "In HSE06 these atoms have left their sites in the clean stack, by up to 3.3 Å: in charge +5 and +3, Zn45, Zn51, O197 and O237; in charge +4, Zn45, Zn51 and O237; in charge +2, Zn45 and O237; in charge +1, O108 and O237. The energies and levels of such a charge include that rearrangement. In charge +4 and +3 the atoms ended in different forms in HSE06 and r²SCAN, so part of their difference is one of structure. In HSE06's charge +5 the stack has rebonded well beyond the defect, and an atom over 5 Å away has moved by over 1 Å. Its energy and levels include that rearrangement. A cell of twice the area moves HSE06's energy of charge +4 by +0.36 eV, so the values aren't converged to better than that. In a cell of twice the area, charge +4 relaxed to other bonds, which is part of its change there. In HSE06's charge +3 the atoms that have moved or rebonded reach nearly or right across the cell, so that form may need its own periodic images. ", "HSE06": 2.11, "HISS": 2.62, "TASK": 1.13, "r²SCAN": 1.08}, {"member": "1.9 Å into the amorphous InGaZn₄O₇ from interface 2, amorphous InGaZn₄O₇ over amorphous HfO₂ (at O249, which was bonded to two Zn, one Ga and one In)", "note": "In HSE06 these atoms have left their sites in the clean stack, by up to 2.7 Å: in charge +5 and +4, Ga2 and O106; in charge +3, Ga2; in charge +2 and +1, O126; in charge 0 and −1, In17. The energies and levels of such a charge include that rearrangement. In HSE06's charge +5, +4, +3, 0 and −1 the stack has rebonded well beyond the defect, and an atom over 5 Å away has moved by over 1 Å. Its energy and levels include that rearrangement. In HSE06's charge +5, +4, +3, +2, +1, 0 and −1 the atoms that have moved or rebonded reach nearly or right across the cell, so that form may need its own periodic images. ", "HSE06": 1.9, "HISS": 2.46, "TASK": 0.78, "r²SCAN": 0.9}], "agreement": {"margin": 0.05, "HISS against HSE06": {"on_each_member's_sign": {"agree": 2, "disagree": 0}, "on_each_pair's_order": {"agree": 1, "disagree": 0}, "mean_difference": 0.535, "mean_absolute_difference_as_percent_of_the_mean_size": 26.7, "mean_absolute_difference_in_changes_between_members_as_percent_of_their_mean_size": 23.8}, "TASK against HSE06": {"on_each_member's_sign": {"agree": 2, "disagree": 0}, "on_each_pair's_order": {"agree": 1, "disagree": 0}, "mean_absolute_difference_as_percent_of_the_mean_size": 52.4, "mean_absolute_difference_in_changes_between_members_as_percent_of_their_mean_size": 66.7}, "r²SCAN against HSE06": {"on_each_member's_sign": {"agree": 2, "disagree": 0}, "on_each_pair's_order": {"agree": 1, "disagree": 0}, "mean_difference": -1.01, "mean_absolute_difference_as_percent_of_the_mean_size": 50.6, "mean_absolute_difference_in_changes_between_members_as_percent_of_their_mean_size": 14.3}}}]}